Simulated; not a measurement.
{"material": "O in Rh at 500 K", "family": "solutes at the grain boundaries of liners, plugs and other chip metals", "design": {"metal": "Rh", "solute": "O", "kelvin": 500}, "subject": "A solute's segregation to high-angle grain boundaries of a metal", "method": "The DFT code: r²SCAN with PAW at 420 eV and Gaussian smearing of 0.2 eV, extrapolated to none, with spin where the host is Co, and a starting spin on solutes that may keep one. One solute lies in a crystal of 96 to 128 atoms, or at one of three high-angle boundaries in a periodic bicrystal of 80 to 112. The learned potential PET-OMat (or PET-MAD, for Ti, and for O and F in Co, Mo and W) picks up to four sites at each, and DFT relaxes them. The boundaries' widths, the harmonic vibrations and the thermal expansion come from such a potential. White and Coghlan's isotherm combines the sites. Each energy is corrected, from DFT's stress, for the strain that the cell would release if the grain could swell or the boundary widen. The boundary's stiffness is the potential's.", "check_against_measurements": {"summary": "No usable free energy of one solute was found measured in any of these metals, so the checks are on others. On fourteen pairs in Cu, Ni, Al, Pt and Nb, the change between two solutes was 0.28 eV off, against 0.46 for predicting no change, and on ten in Fe it was 0.55 against 0.35, mostly since P and S were 1.1 and 0.7 eV too strong, with nearly every large change in the right direction. The measured values were about 0.6 of ours, so the error grows with the strength. Four pairs in hcp metals were checked, which is too few for a verdict. Ca and Y in Mg (−0.37 and −0.25 eV) were near the −0.32 and −0.27 that we derived from single boundaries' profiles (Mouhib 2024, whose own value from the peak is about −0.16, and Robson 2016). Co and Cr in Zr were too strong by 1.2 and 0.5 eV, against tracer diffusion's −0.07 and 0 (Corvalán Moya 2007), and the cause is unchecked. In an as-grown Ru film, which needn't be at equilibrium, one impurity that segregates in our calculation wasn't enriched at the boundaries (Wang and co-workers). Nothing checks the deepest site or the added volume, and the clean boundaries' energies, which the reports print, failed a check against hot metals, by threefold in W and Mo.", "properties": {"free energy of segregation to the boundaries": {"bar": "unchecked", "least_change_taken_as_resolved": "0.7 eV"}}, "failed": {"a clean boundary's energy": "an error in a change of 0.60 in the logarithm, against a bar of 0.30 and 0.50 for predicting no change"}}, "limits": "Three ordered boundaries stand for a polycrystal's. The sites fill independently, so solutes neither attract nor repel one another, beyond their own images 5 to 10 Å away. Whether the solute would dissolve or precipitate isn't tested. A site is set aside if the boundary rebuilds around it and stays so without the solute. In the small cell one grain can slide about 1 Å towards a solute. Such sites are kept, and their number is rough. A solute with no preference comes out near −0.05 eV, since the sites that are counted can make several monolayers. The boundaries in Ti, hcp Co and Au include twins or other boundaries of low energy, since some that are more general rebuild in the potential. r²SCAN in the DFT code gives hcp Co a fault of −75 mJ/m², against a measured 27 (Korner 1983), and magnetises Pd, which is held nonmagnetic here. The causes are unchecked. A solute with spin starts from one state in each cell, and no lower one is sought. In test cells of non-magnetic metals, of which only Cu's had a grain boundary, other starts lowered none by more than 0.13 eV, except Co in Au (0.7 eV). At the twist boundaries of Ti and hcp Co, the k-mesh lacks some of the cell's symmetry along its long axis, which the DFT code may warn of. The effect wasn't measured.", "values": [{"property": "volume that one dissolved atom adds", "value": 11.909, "unit": "Å³"}, {"property": "free energy of segregation to the boundaries", "value": -1.173, "unit": "eV"}, {"property": "segregation energy at the deepest site that was calculated", "value": -1.496, "unit": "eV"}], "free_energy_of_segregation_eV_by_kelvin": {"400": -1.171, "500": -1.173, "600": -1.175, "700": -1.178, "800": -1.183, "900": -1.188}, "report": "Rh is fcc here, with a = 3.800 Å and a bulk modulus of 282 GPa.\nIn the grain, O (interstitial, 4 neighbours at 1.91 Å and the next at 3.17) changes the volume by +11.91 Å³, or +87% of one Rh atom's. The learned potential PET-OMat relaxed that cell, and r²SCAN relaxed it further.\nAnother site there (in place of one Rh, 3 neighbours at 1.97 Å and the next at 2.90) is 0.36 eV higher.\nAnother site there (interstitial, 6 neighbours at 2.05 Å and the next at 3.33) is 1.01 eV higher.\nThe energy to move one O from the grain to each site, without vibrations, so that a negative one attracts it. The learned potential PET-OMat picked and first relaxed these sites, and r²SCAN in the DFT code relaxed them further wherever its forces asked for that. A site's number names a place in that clean boundary, and is the same for every solute in this metal. Its count can take in other sites that are nearly alike.\n  Σ5(210) tilt, clean 1.48 J/m² at 0 K:\n    -1.50 eV, counted as 6.2 sites/nm² (interstitial, 5 neighbours at 1.99–2.33 Å and the next at 3.02)\n    -1.13 eV, counted as 6.2 sites/nm² (interstitial, 4 neighbours at 1.95–1.98 Å and the next at 2.81)\n    -1.07 eV, counted as 6.2 sites/nm² (interstitial, 4 neighbours at 1.98–2.11 Å and the next at 2.83)\n    -0.95 eV, counted as 6.2 sites/nm² (in place of one Rh, 1.1 Å from site 1, with like sites only 2.37 Å apart, 4 neighbours at 1.97–2.37 Å and the next at 2.91)\n  Σ9(221) tilt, clean 1.19 J/m² at 0 K:\n    -0.93 eV, counted as 9.2 sites/nm² (interstitial, with like sites only 2.69 Å apart, 5 neighbours at 2.03–2.08 Å and the next at 3.01)\n    -0.93 eV, counted as 9.2 sites/nm² (interstitial, with like sites only 2.69 Å apart, 5 neighbours at 2.04–2.15 Å and the next at 2.85)\n    -0.88 eV, counted as 9.2 sites/nm² (interstitial, with like sites only 2.69 Å apart, 4 neighbours at 2.02–2.13 Å and the next at 2.53)\n    -0.53 eV, counted as 9.2 sites/nm² (in place of one Rh, 1.1 Å from site 1, with like sites only 2.69 Å apart, 3 neighbours at 1.98–2.00 Å and the next at 2.84)\n  Σ5(100) twist, clean 1.22 J/m² at 0 K:\n    -1.30 eV, counted as 5.5 sites/nm² (interstitial, 4 neighbours at 1.94 Å and the next at 3.18)\n    -1.02 eV, counted as 22.2 sites/nm² (interstitial, with like sites only 2.14 Å apart, 4 neighbours at 1.97–1.98 Å and the next at 2.91)\n    -1.01 eV, counted as 11.1 sites/nm² (interstitial, with like sites only 1.98 Å apart, 4 neighbours at 1.92–2.01 Å and the next at 2.77)\n    -0.99 eV, counted as 5.5 sites/nm² (in place of one Rh, 1.3 Å from site 1, with like sites only 2.46 Å apart, 4 neighbours at 1.98–2.22 Å and the next at 2.84)\nTo the three boundaries together, at 500 K and a quarter of a monolayer, the free energy of segregation is -1.17 eV. It would be -1.15 without the vibrations and thermal expansion, which are the learned potential's, on the structures that it relaxed.", "cells": [{"cell": "clean grain", "k_mesh": [6, 6, 6], "energy_eV": -692849.3279165209, "stress_GPa": [[-0.2297, 0.0, -0.0], [0.0, -0.2297, 0.0], [-0.0, 0.0, -0.2297]], "total_site_moment_bohr_magnetons": 0.0, "start_made_by": "the ideal lattice", "start_angstrom": {"symbols": ["Rh", "Rh", "Rh", "Rh", "Rh", "Rh", "Rh", "Rh", "Rh", "Rh", "Rh", "Rh", "Rh", "Rh", "Rh", "Rh", "Rh", "Rh", "Rh", "Rh", "Rh", "Rh", "Rh", "Rh", "Rh", "Rh", "Rh", "Rh", "Rh", "Rh", "Rh", "Rh", "Rh", "Rh", "Rh", "Rh", "Rh", "Rh", "Rh", "Rh", "Rh", "Rh", "Rh", "Rh", "Rh", "Rh", "Rh", "Rh", "Rh", "Rh", "Rh", "Rh", "Rh", "Rh", "Rh", "Rh", "Rh", "Rh", "Rh", "Rh", "Rh", "Rh", "Rh", "Rh", "Rh", "Rh", "Rh", "Rh", "Rh", "Rh", "Rh", "Rh", "Rh", "Rh", "Rh", "Rh", "Rh", "Rh", "Rh", "Rh", "Rh", "Rh", "Rh", "Rh", "Rh", "Rh", "Rh", "Rh", "Rh", "Rh", "Rh", "Rh", "Rh", "Rh", "Rh", "Rh", "Rh", "Rh", "Rh", "Rh", "Rh", "Rh", "Rh", "Rh", "Rh", "Rh", "Rh", "Rh"], "cell": [[11.3991, 0.0, 0.0], [0.0, 11.3991, 0.0], [0.0, 0.0, 11.3991]], "positions": [[0.0, 0.0, 0.0], [0.0, 1.89985, 1.89985], [1.89985, 0.0, 1.89985], [1.89985, 1.89985, 0.0], [0.0, 0.0, 3.7997], [0.0, 1.89985, 5.69955], [1.89985, 0.0, 5.69955], [1.89985, 1.89985, 3.7997], [0.0, 0.0, 7.5994], [0.0, 1.89985, 9.49925], [1.89985, 0.0, 9.49925], [1.89985, 1.89985, 7.5994], [0.0, 3.7997, 0.0], [0.0, 5.69955, 1.89985], [1.89985, 3.7997, 1.89985], [1.89985, 5.69955, 0.0], [0.0, 3.7997, 3.7997], [0.0, 5.69955, 5.69955], [1.89985, 3.7997, 5.69955], [1.89985, 5.69955, 3.7997], [0.0, 3.7997, 7.5994], [0.0, 5.69955, 9.49925], [1.89985, 3.7997, 9.49925], [1.89985, 5.69955, 7.5994], [0.0, 7.5994, 0.0], [0.0, 9.49925, 1.89985], [1.89985, 7.5994, 1.89985], [1.89985, 9.49925, 0.0], [0.0, 7.5994, 3.7997], [0.0, 9.49925, 5.69955], [1.89985, 7.5994, 5.69955], [1.89985, 9.49925, 3.7997], [0.0, 7.5994, 7.5994], [0.0, 9.49925, 9.49925], [1.89985, 7.5994, 9.49925], [1.89985, 9.49925, 7.5994], [3.7997, 0.0, 0.0], [3.7997, 1.89985, 1.89985], [5.69955, 0.0, 1.89985], [5.69955, 1.89985, 0.0], [3.7997, 0.0, 3.7997], [3.7997, 1.89985, 5.69955], [5.69955, 0.0, 5.69955], [5.69955, 1.89985, 3.7997], [3.7997, 0.0, 7.5994], [3.7997, 1.89985, 9.49925], [5.69955, 0.0, 9.49925], [5.69955, 1.89985, 7.5994], [3.7997, 3.7997, 0.0], [3.7997, 5.69955, 1.89985], [5.69955, 3.7997, 1.89985], [5.69955, 5.69955, 0.0], [3.7997, 3.7997, 3.7997], [3.7997, 5.69955, 5.69955], [5.69955, 3.7997, 5.69955], [5.69955, 5.69955, 3.7997], [3.7997, 3.7997, 7.5994], [3.7997, 5.69955, 9.49925], [5.69955, 3.7997, 9.49925], [5.69955, 5.69955, 7.5994], [3.7997, 7.5994, 0.0], [3.7997, 9.49925, 1.89985], [5.69955, 7.5994, 1.89985], [5.69955, 9.49925, 0.0], [3.7997, 7.5994, 3.7997], [3.7997, 9.49925, 5.69955], [5.69955, 7.5994, 5.69955], [5.69955, 9.49925, 3.7997], [3.7997, 7.5994, 7.5994], [3.7997, 9.49925, 9.49925], [5.69955, 7.5994, 9.49925], [5.69955, 9.49925, 7.5994], [7.5994, 0.0, 0.0], [7.5994, 1.89985, 1.89985], [9.49925, 0.0, 1.89985], [9.49925, 1.89985, 0.0], [7.5994, 0.0, 3.7997], [7.5994, 1.89985, 5.69955], [9.49925, 0.0, 5.69955], [9.49925, 1.89985, 3.7997], [7.5994, 0.0, 7.5994], [7.5994, 1.89985, 9.49925], [9.49925, 0.0, 9.49925], [9.49925, 1.89985, 7.5994], [7.5994, 3.7997, 0.0], [7.5994, 5.69955, 1.89985], [9.49925, 3.7997, 1.89985], [9.49925, 5.69955, 0.0], [7.5994, 3.7997, 3.7997], [7.5994, 5.69955, 5.69955], [9.49925, 3.7997, 5.69955], [9.49925, 5.69955, 3.7997], [7.5994, 3.7997, 7.5994], [7.5994, 5.69955, 9.49925], [9.49925, 3.7997, 9.49925], [9.49925, 5.69955, 7.5994], [7.5994, 7.5994, 0.0], [7.5994, 9.49925, 1.89985], [9.49925, 7.5994, 1.89985], [9.49925, 9.49925, 0.0], [7.5994, 7.5994, 3.7997], [7.5994, 9.49925, 5.69955], [9.49925, 7.5994, 5.69955], [9.49925, 9.49925, 3.7997], [7.5994, 7.5994, 7.5994], [7.5994, 9.49925, 9.49925], [9.49925, 7.5994, 9.49925], [9.49925, 9.49925, 7.5994]]}, "relaxed_by_dft_angstrom": {"symbols": ["Rh", "Rh", "Rh", "Rh", "Rh", "Rh", "Rh", "Rh", "Rh", "Rh", "Rh", "Rh", "Rh", "Rh", "Rh", "Rh", "Rh", "Rh", "Rh", "Rh", "Rh", "Rh", "Rh", "Rh", "Rh", "Rh", "Rh", "Rh", "Rh", "Rh", "Rh", "Rh", "Rh", "Rh", "Rh", "Rh", "Rh", "Rh", "Rh", "Rh", "Rh", "Rh", "Rh", "Rh", "Rh", "Rh", "Rh", "Rh", "Rh", "Rh", "Rh", "Rh", "Rh", "Rh", "Rh", "Rh", "Rh", "Rh", "Rh", "Rh", "Rh", "Rh", "Rh", "Rh", "Rh", "Rh", "Rh", "Rh", "Rh", "Rh", "Rh", "Rh", "Rh", "Rh", "Rh", "Rh", "Rh", "Rh", "Rh", "Rh", "Rh", "Rh", "Rh", "Rh", "Rh", "Rh", "Rh", "Rh", "Rh", "Rh", "Rh", "Rh", "Rh", "Rh", "Rh", "Rh", "Rh", "Rh", "Rh", "Rh", "Rh", "Rh", "Rh", "Rh", "Rh", "Rh", "Rh", "Rh"], "cell": [[11.3991, 0.0, 0.0], [0.0, 11.3991, 0.0], [0.0, 0.0, 11.3991]], "positions": [[-0.0, -0.0, -0.0], [-0.0, 1.89985, 1.89985], [1.89985, -0.0, 1.89985], [1.89985, 1.89985, -0.0], [-0.0, -0.0, 3.7997], [-0.0, 1.89985, 5.69955], [1.89985, -0.0, 5.69955], [1.89985, 1.89985, 3.7997], [-0.0, -0.0, 7.5994], [-0.0, 1.89985, 9.49925], [1.89985, -0.0, 9.49925], [1.89985, 1.89985, 7.5994], [-0.0, 3.7997, -0.0], [-0.0, 5.69955, 1.89985], [1.89985, 3.7997, 1.89985], [1.89985, 5.69955, -0.0], [-0.0, 3.7997, 3.7997], [-0.0, 5.69955, 5.69955], [1.89985, 3.7997, 5.69955], [1.89985, 5.69955, 3.7997], [-0.0, 3.7997, 7.5994], [-0.0, 5.69955, 9.49925], [1.89985, 3.7997, 9.49925], [1.89985, 5.69955, 7.5994], [-0.0, 7.5994, -0.0], [-0.0, 9.49925, 1.89985], [1.89985, 7.5994, 1.89985], [1.89985, 9.49925, -0.0], [-0.0, 7.5994, 3.7997], [-0.0, 9.49925, 5.69955], [1.89985, 7.5994, 5.69955], [1.89985, 9.49925, 3.7997], [-0.0, 7.5994, 7.5994], [-0.0, 9.49925, 9.49925], [1.89985, 7.5994, 9.49925], [1.89985, 9.49925, 7.5994], [3.7997, -0.0, -0.0], [3.7997, 1.89985, 1.89985], [5.69955, -0.0, 1.89985], [5.69955, 1.89985, -0.0], [3.7997, -0.0, 3.7997], [3.7997, 1.89985, 5.69955], [5.69955, -0.0, 5.69955], [5.69955, 1.89985, 3.7997], [3.7997, -0.0, 7.5994], [3.7997, 1.89985, 9.49925], [5.69955, -0.0, 9.49925], [5.69955, 1.89985, 7.5994], [3.7997, 3.7997, -0.0], [3.7997, 5.69955, 1.89985], [5.69955, 3.7997, 1.89985], [5.69955, 5.69955, -0.0], [3.7997, 3.7997, 3.7997], [3.7997, 5.69955, 5.69955], [5.69955, 3.7997, 5.69955], [5.69955, 5.69955, 3.7997], [3.7997, 3.7997, 7.5994], [3.7997, 5.69955, 9.49925], [5.69955, 3.7997, 9.49925], [5.69955, 5.69955, 7.5994], [3.7997, 7.5994, -0.0], [3.7997, 9.49925, 1.89985], [5.69955, 7.5994, 1.89985], [5.69955, 9.49925, -0.0], [3.7997, 7.5994, 3.7997], [3.7997, 9.49925, 5.69955], [5.69955, 7.5994, 5.69955], [5.69955, 9.49925, 3.7997], [3.7997, 7.5994, 7.5994], [3.7997, 9.49925, 9.49925], [5.69955, 7.5994, 9.49925], [5.69955, 9.49925, 7.5994], [7.5994, -0.0, -0.0], [7.5994, 1.89985, 1.89985], [9.49925, -0.0, 1.89985], [9.49925, 1.89985, -0.0], [7.5994, -0.0, 3.7997], [7.5994, 1.89985, 5.69955], [9.49925, -0.0, 5.69955], [9.49925, 1.89985, 3.7997], [7.5994, -0.0, 7.5994], [7.5994, 1.89985, 9.49925], [9.49925, -0.0, 9.49925], [9.49925, 1.89985, 7.5994], [7.5994, 3.7997, -0.0], [7.5994, 5.69955, 1.89985], [9.49925, 3.7997, 1.89985], [9.49925, 5.69955, -0.0], [7.5994, 3.7997, 3.7997], [7.5994, 5.69955, 5.69955], [9.49925, 3.7997, 5.69955], [9.49925, 5.69955, 3.7997], [7.5994, 3.7997, 7.5994], [7.5994, 5.69955, 9.49925], [9.49925, 3.7997, 9.49925], [9.49925, 5.69955, 7.5994], [7.5994, 7.5994, -0.0], [7.5994, 9.49925, 1.89985], [9.49925, 7.5994, 1.89985], [9.49925, 9.49925, -0.0], [7.5994, 7.5994, 3.7997], [7.5994, 9.49925, 5.69955], [9.49925, 7.5994, 5.69955], [9.49925, 9.49925, 3.7997], [7.5994, 7.5994, 7.5994], [7.5994, 9.49925, 9.49925], [9.49925, 7.5994, 9.49925], [9.49925, 9.49925, 7.5994]]}}, {"cell": "grain with one O", "site": "interstitial, 4 neighbours at 1.91 Å and the next at 3.17", "energy_from_the_grain_eV": 0.0, "k_mesh": [6, 6, 6], "energy_eV": -693414.2720921849, "stress_GPa": [[-2.4978, -0.0, -0.0], [-0.0, -2.4978, 0.0], [-0.0, 0.0, -2.4978]], "total_site_moment_bohr_magnetons": 0.0, "start_made_by": "relaxation in the learned potential PET-OMat", "start_angstrom": {"symbols": ["Rh", "Rh", "Rh", "Rh", "Rh", "Rh", "Rh", "Rh", "Rh", "Rh", "Rh", "Rh", "Rh", "Rh", "Rh", "Rh", "Rh", "Rh", "Rh", "Rh", "Rh", "Rh", "Rh", "Rh", "Rh", "Rh", "Rh", "Rh", "Rh", "Rh", "Rh", "Rh", "Rh", "Rh", "Rh", "Rh", "Rh", "Rh", "Rh", "Rh", "Rh", "Rh", "Rh", "Rh", "Rh", "Rh", "Rh", "Rh", "Rh", "Rh", "Rh", "Rh", "Rh", "Rh", "Rh", "Rh", "Rh", "Rh", "Rh", "Rh", "Rh", "Rh", "Rh", "Rh", "Rh", "Rh", "Rh", "Rh", "Rh", "Rh", "Rh", "Rh", "Rh", "Rh", "Rh", "Rh", "Rh", "Rh", "Rh", "Rh", "Rh", "Rh", "Rh", "Rh", "Rh", "Rh", "Rh", "Rh", "Rh", "Rh", "Rh", "Rh", "Rh", "Rh", "Rh", "Rh", "Rh", "Rh", "Rh", "Rh", "Rh", "Rh", "Rh", "Rh", "Rh", "Rh", "Rh", "Rh", "O"], "cell": [[11.3991, 0.0, 0.0], [0.0, 11.3991, 0.0], [0.0, 0.0, 11.3991]], "positions": [[-0.147158, -0.145686, -0.143054], [-0.147158, 2.051198, 2.05383], [2.049726, -0.145686, 2.05383], [2.049726, 2.051198, -0.143054], [-0.004741, -0.003269, 3.819152], [0.000719, 1.903321, 5.709633], [1.901849, 0.002191, 5.709633], [1.907309, 1.908781, 3.819152], [0.000719, 0.002191, 7.600243], [-0.004741, 1.908781, 9.490724], [1.907309, -0.003269, 9.490724], [1.901849, 1.903321, 7.600243], [-0.004741, 3.81652, -0.000637], [0.000719, 5.707001, 1.905953], [1.907309, 3.81652, 1.911413], [1.901849, 5.707001, 0.004823], [-0.003984, 3.844056, 3.846688], [-0.000968, 5.707992, 5.710624], [1.902752, 3.807697, 5.708707], [1.902752, 5.706075, 3.810329], [-0.000183, 3.807697, 7.601169], [-0.000183, 5.706075, 9.499547], [1.906553, 3.844056, 9.463188], [1.903536, 5.707992, 7.599252], [0.000719, 7.597611, 0.004823], [-0.004741, 9.488092, 1.911413], [1.901849, 7.597611, 1.905953], [1.907309, 9.488092, -0.000637], [-0.000183, 7.598537, 3.810329], [-0.000183, 9.496915, 5.708707], [1.903536, 7.59662, 5.710624], [1.906553, 9.460556, 3.846688], [-0.000968, 7.59662, 7.599252], [-0.003984, 9.460556, 9.463188], [1.902752, 7.598537, 9.499547], [1.902752, 9.496915, 7.601169], [3.815048, -0.003269, -0.000637], [3.815048, 1.908781, 1.911413], [5.705529, 0.002191, 1.905953], [5.705529, 1.903321, 0.004823], [3.842584, -0.002513, 3.846688], [3.806226, 1.904224, 5.708707], [5.706521, 0.000504, 5.710624], [5.704603, 1.904224, 3.810329], [3.806226, 0.001288, 7.601169], [3.842584, 1.908025, 9.463188], [5.704603, 0.001288, 9.499547], [5.706521, 1.905008, 7.599252], [3.842584, 3.844056, 0.00012], [3.806226, 5.706075, 1.906856], [5.704603, 3.807697, 1.906856], [5.706521, 5.707992, 0.003136], [3.80072, 3.802192, 3.804824], [3.802993, 5.702883, 5.705515], [5.701411, 3.804465, 5.705515], [5.701411, 5.702883, 3.807097], [3.807432, 3.808903, 7.593028], [3.807432, 5.714216, 9.498341], [5.712744, 3.808903, 9.498341], [5.703194, 5.704665, 7.602579], [3.806226, 7.598537, 0.00392], [3.842584, 9.460556, 1.910657], [5.706521, 7.59662, 1.90764], [5.704603, 9.496915, 0.00392], [3.807432, 7.590396, 3.811535], [3.807432, 9.495709, 5.716848], [5.703194, 7.599946, 5.707298], [5.712744, 9.495709, 3.811535], [3.802993, 7.601729, 7.604361], [3.80072, 9.50242, 9.505052], [5.701411, 7.601729, 9.502779], [5.701411, 9.500147, 7.604361], [7.59614, 0.002191, 0.004823], [7.59614, 1.903321, 1.905953], [9.48662, -0.003269, 1.911413], [9.48662, 1.908781, -0.000637], [7.597065, 0.001288, 3.810329], [7.595148, 1.905008, 5.710624], [9.495443, 0.001288, 5.708707], [9.459084, 1.908025, 3.846688], [7.595148, 0.000504, 7.599252], [7.597065, 1.904224, 9.499547], [9.459084, -0.002513, 9.463188], [9.495443, 1.904224, 7.601169], [7.597065, 3.807697, 0.00392], [7.595148, 5.707992, 1.90764], [9.459084, 3.844056, 1.910657], [9.495443, 5.706075, 0.00392], [7.588924, 3.808903, 3.811535], [7.598475, 5.704665, 5.707298], [9.494237, 3.808903, 5.716848], [9.494237, 5.714216, 3.811535], [7.600257, 3.804465, 7.604361], [7.600257, 5.702883, 9.502779], [9.500948, 3.802192, 9.505052], [9.498675, 5.702883, 7.604361], [7.595148, 7.59662, 0.003136], [7.597065, 9.496915, 1.906856], [9.495443, 7.598537, 1.906856], [9.459084, 9.460556, 0.00012], [7.600257, 7.601729, 3.807097], [7.600257, 9.500147, 5.705515], [9.498675, 7.601729, 5.705515], [9.500948, 9.50242, 3.804824], [7.598475, 7.599946, 7.602579], [7.588924, 9.495709, 9.498341], [9.494237, 7.590396, 9.498341], [9.494237, 9.495709, 7.593028], [0.951284, 0.952756, 0.955388]]}, "relaxed_by_dft_angstrom": {"symbols": ["Rh", "Rh", "Rh", "Rh", "Rh", "Rh", "Rh", "Rh", "Rh", "Rh", "Rh", "Rh", "Rh", "Rh", "Rh", "Rh", "Rh", "Rh", "Rh", "Rh", "Rh", "Rh", "Rh", "Rh", "Rh", "Rh", "Rh", "Rh", "Rh", "Rh", "Rh", "Rh", "Rh", "Rh", "Rh", "Rh", "Rh", "Rh", "Rh", "Rh", "Rh", "Rh", "Rh", "Rh", "Rh", "Rh", "Rh", "Rh", "Rh", "Rh", "Rh", "Rh", "Rh", "Rh", "Rh", "Rh", "Rh", "Rh", "Rh", "Rh", "Rh", "Rh", "Rh", "Rh", "Rh", "Rh", "Rh", "Rh", "Rh", "Rh", "Rh", "Rh", "Rh", "Rh", "Rh", "Rh", "Rh", "Rh", "Rh", "Rh", "Rh", "Rh", "Rh", "Rh", "Rh", "Rh", "Rh", "Rh", "Rh", "Rh", "Rh", "Rh", "Rh", "Rh", "Rh", "Rh", "Rh", "Rh", "Rh", "Rh", "Rh", "Rh", "Rh", "Rh", "Rh", "Rh", "Rh", "Rh", "O"], "cell": [[11.3991, 0.0, 0.0], [0.0, 11.3991, 0.0], [0.0, 0.0, 11.3991]], "positions": [[-0.1508, -0.149328, -0.146696], [-0.1508, 2.05484, 2.057472], [2.053368, -0.149328, 2.057472], [2.053368, 2.05484, -0.146696], [-0.00487, -0.003398, 3.818229], [0.000573, 1.903467, 5.706298], [1.901996, 0.002045, 5.706298], [1.907439, 1.90891, 3.818229], [0.000573, 0.002045, 7.603579], [-0.00487, 1.90891, 9.491647], [1.907439, -0.003398, 9.491647], [1.901996, 1.903467, 7.603579], [-0.00487, 3.815597, -0.000766], [0.000573, 5.703665, 1.906099], [1.907439, 3.815597, 1.911542], [1.901996, 5.703665, 0.004677], [-0.006478, 3.845342, 3.847974], [-0.001416, 5.710111, 5.712743], [1.902562, 3.808324, 5.708707], [1.902562, 5.706075, 3.810956], [7e-06, 3.808324, 7.601169], [7e-06, 5.706075, 9.49892], [1.909046, 3.845342, 9.461902], [1.903985, 5.710111, 7.597133], [0.000573, 7.600947, 0.004677], [-0.00487, 9.489015, 1.911542], [1.901996, 7.600947, 1.906099], [1.907439, 9.489015, -0.000766], [7e-06, 7.598537, 3.810956], [7e-06, 9.496288, 5.708707], [1.903985, 7.594501, 5.712743], [1.909046, 9.45927, 3.847974], [-0.001416, 7.594501, 7.597133], [-0.006478, 9.45927, 9.461902], [1.902562, 7.598537, 9.49892], [1.902562, 9.496288, 7.601169], [3.814126, -0.003398, -0.000766], [3.814126, 1.90891, 1.911542], [5.702194, 0.002045, 1.906099], [5.702194, 1.903467, 0.004677], [3.84387, -0.005006, 3.847974], [3.806852, 1.904034, 5.708707], [5.70864, 5.5e-05, 5.712743], [5.704603, 1.904034, 3.810956], [3.806852, 0.001478, 7.601169], [3.84387, 1.910518, 9.461902], [5.704603, 0.001478, 9.49892], [5.70864, 1.905457, 7.597133], [3.84387, 3.845342, -0.002374], [3.806852, 5.706075, 1.906666], [5.704603, 3.808324, 1.906666], [5.70864, 5.710111, 0.002687], [3.801892, 3.803364, 3.805996], [3.804391, 5.703071, 5.705703], [5.701599, 3.805863, 5.705703], [5.701599, 5.703071, 3.808495], [3.806566, 3.808038, 7.592938], [3.806566, 5.714306, 9.499206], [5.712834, 3.808038, 9.499206], [5.702823, 5.704295, 7.602949], [3.806852, 7.598537, 0.00411], [3.84387, 9.45927, 1.91315], [5.70864, 7.594501, 1.908089], [5.704603, 9.496288, 0.00411], [3.806566, 7.590306, 3.81067], [3.806566, 9.496574, 5.716938], [5.702823, 7.600317, 5.706927], [5.712834, 9.496574, 3.81067], [3.804391, 7.601541, 7.604173], [3.801892, 9.501248, 9.503881], [5.701599, 7.601541, 9.501381], [5.701599, 9.498749, 7.604173], [7.599475, 0.002045, 0.004677], [7.599475, 1.903467, 1.906099], [9.487543, -0.003398, 1.911542], [9.487543, 1.90891, -0.000766], [7.597065, 0.001478, 3.810956], [7.593029, 1.905457, 5.712743], [9.494816, 0.001478, 5.708707], [9.457798, 1.910518, 3.847974], [7.593029, 5.5e-05, 7.597133], [7.597065, 1.904034, 9.49892], [9.457798, -0.005006, 9.461902], [9.494816, 1.904034, 7.601169], [7.597065, 3.808324, 0.00411], [7.593029, 5.710111, 1.908089], [9.457798, 3.845342, 1.91315], [9.494816, 5.706075, 0.00411], [7.588834, 3.808038, 3.81067], [7.598845, 5.704295, 5.706927], [9.495102, 3.808038, 5.716938], [9.495102, 5.714306, 3.81067], [7.600069, 3.805863, 7.604173], [7.600069, 5.703071, 9.501381], [9.499777, 3.803364, 9.503881], [9.497277, 5.703071, 7.604173], [7.593029, 7.594501, 0.002687], [7.597065, 9.496288, 1.906666], [9.494816, 7.598537, 1.906666], [9.457798, 9.45927, -0.002374], [7.600069, 7.601541, 3.808495], [7.600069, 9.498749, 5.705703], [9.497277, 7.601541, 5.705703], [9.499777, 9.501248, 3.805996], [7.598845, 7.600317, 7.602949], [7.588834, 9.496574, 9.499206], [9.495102, 7.590306, 9.499206], [9.495102, 9.496574, 7.592938], [0.951284, 0.952756, 0.955388]]}}, {"cell": "grain with one O", "site": "in place of one Rh, 3 neighbours at 1.97 Å and the next at 2.90", "energy_from_the_grain_eV": 0.358, "k_mesh": [6, 6, 6], "energy_eV": -686998.7269387136, "stress_GPa": [[-0.3018, -0.0742, -0.0742], [-0.0742, -0.3018, 0.0742], [-0.0742, 0.0742, -0.3018]], "total_site_moment_bohr_magnetons": 0.0, "start_made_by": "relaxation in the learned potential PET-OMat", "start_angstrom": {"symbols": ["O", "Rh", "Rh", "Rh", "Rh", "Rh", "Rh", "Rh", "Rh", "Rh", "Rh", "Rh", "Rh", "Rh", "Rh", "Rh", "Rh", "Rh", "Rh", "Rh", "Rh", "Rh", "Rh", "Rh", "Rh", "Rh", "Rh", "Rh", "Rh", "Rh", "Rh", "Rh", "Rh", "Rh", "Rh", "Rh", "Rh", "Rh", "Rh", "Rh", "Rh", "Rh", "Rh", "Rh", "Rh", "Rh", "Rh", "Rh", "Rh", "Rh", "Rh", "Rh", "Rh", "Rh", "Rh", "Rh", "Rh", "Rh", "Rh", "Rh", "Rh", "Rh", "Rh", "Rh", "Rh", "Rh", "Rh", "Rh", "Rh", "Rh", "Rh", "Rh", "Rh", "Rh", "Rh", "Rh", "Rh", "Rh", "Rh", "Rh", "Rh", "Rh", "Rh", "Rh", "Rh", "Rh", "Rh", "Rh", "Rh", "Rh", "Rh", "Rh", "Rh", "Rh", "Rh", "Rh", "Rh", "Rh", "Rh", "Rh", "Rh", "Rh", "Rh", "Rh", "Rh", "Rh", "Rh", "Rh"], "cell": [[11.3991, 0.0, 0.0], [0.0, 11.3991, 0.0], [0.0, 0.0, 11.3991]], "positions": [[0.58549, -0.581845, -0.578573], [-0.00277, 1.890513, 1.893785], [1.900924, 0.024, 1.935654], [1.900924, 1.932382, 0.027272], [-0.00591, 0.009555, 3.793904], [-0.004248, 1.911112, 5.707286], [1.894066, 0.008649, 5.710795], [1.897006, 1.906542, 3.808826], [-0.020355, 0.024001, 7.605377], [-0.020354, 1.932382, 9.505093], [1.902905, 0.068479, 9.503112], [1.8984, 1.907794, 7.606207], [-0.00591, 3.790632, 0.012827], [-0.004248, 5.704014, 1.914384], [1.897006, 3.805554, 1.909814], [1.894066, 5.707523, 0.011921], [-0.001838, 3.79876, 3.802032], [-0.000614, 5.689737, 5.693009], [1.900258, 3.806603, 5.715473], [1.900258, 5.712201, 3.809875], [-0.00427, 3.808961, 7.608081], [-0.005004, 5.707523, 9.511951], [1.897119, 3.809872, 9.508898], [1.89176, 5.711342, 7.60934], [-0.020355, 7.602105, 0.027272], [-0.020354, 9.501821, 1.935654], [1.8984, 7.602935, 1.911066], [1.902905, 9.49984, 0.071751], [-0.00427, 7.604809, 3.812233], [-0.005004, 9.508679, 5.710795], [1.89176, 7.606068, 5.714613], [1.897119, 9.505626, 3.813143], [-0.005563, 7.614291, 7.617563], [-0.064834, 9.49984, 9.503112], [1.901849, 7.595201, 9.504168], [1.901849, 9.500896, 7.598473], [3.800641, 0.024001, 0.027272], [3.79898, 1.914127, 1.917399], [5.698731, 0.007893, 1.914384], [5.698731, 1.911112, 0.011165], [3.797937, 0.007916, 3.812233], [3.800422, 1.90684, 5.71072], [5.713008, 0.004259, 5.693009], [5.698486, 1.910656, 3.812438], [3.788454, 0.009209, 7.617563], [3.79981, 1.907794, 9.507617], [5.695222, 0.008649, 9.511951], [5.695297, 1.90684, 7.605595], [3.797937, 3.808961, 0.011188], [3.800422, 5.707448, 1.910112], [5.698486, 3.809166, 1.913928], [5.713008, 5.689737, 0.007531], [3.794853, 3.809068, 3.81234], [3.794518, 5.707917, 5.711189], [5.69548, 3.810037, 5.710537], [5.69548, 5.707265, 3.813309], [3.797094, 3.809377, 7.608923], [3.796677, 5.711342, 9.514257], [5.690545, 3.806603, 9.505759], [5.694829, 5.707917, 7.6115], [3.788454, 7.614291, 0.012481], [3.79981, 9.504345, 1.911066], [5.695297, 7.602323, 1.910112], [5.695222, 9.508679, 0.011921], [3.797094, 7.605651, 3.812649], [3.796677, 9.510985, 5.714613], [5.694829, 7.608228, 5.711189], [5.690545, 9.502487, 3.809875], [3.795723, 7.607022, 7.610294], [3.807545, 9.500896, 9.504168], [5.691404, 7.606068, 9.514257], [5.691404, 9.510985, 7.60934], [7.612114, 0.009555, 0.012827], [7.601474, 1.905361, 1.908633], [9.512232, 0.006415, 1.893785], [9.512232, 1.890513, 0.009687], [7.603985, 0.005483, 3.802032], [7.593579, 1.910656, 5.707531], [9.491633, 0.007893, 5.707286], [9.497384, 1.905361, 3.804543], [7.593784, 0.007916, 7.608081], [7.597192, 1.906542, 9.509012], [9.470363, 0.024, 9.505093], [9.488619, 1.914127, 7.607038], [7.603985, 3.79876, 0.008755], [7.593579, 5.704259, 1.913928], [9.497384, 3.801271, 1.908633], [9.491633, 5.704014, 0.011165], [7.5976, 3.805145, 3.808417], [7.592709, 5.707265, 5.710537], [9.49209, 3.809166, 5.707531], [9.49209, 5.704259, 3.812438], [7.593678, 3.809068, 7.611165], [7.596142, 5.712201, 9.505759], [9.496204, 3.805554, 9.509012], [9.495905, 5.707448, 7.605595], [7.593784, 7.604809, 0.011188], [7.597192, 9.50574, 1.909814], [9.488619, 7.603766, 1.917399], [9.470363, 9.501821, 0.027272], [7.593678, 7.607893, 3.81234], [7.596142, 9.502487, 5.715473], [9.495905, 7.602323, 5.71072], [9.496204, 9.50574, 3.808826], [7.593368, 7.605651, 7.608923], [7.592874, 9.505626, 9.508898], [9.494951, 7.602935, 9.507617], [9.494951, 9.504345, 7.606207]]}, "relaxed_by_dft_angstrom": {"symbols": ["O", "Rh", "Rh", "Rh", "Rh", "Rh", "Rh", "Rh", "Rh", "Rh", "Rh", "Rh", "Rh", "Rh", "Rh", "Rh", "Rh", "Rh", "Rh", "Rh", "Rh", "Rh", "Rh", "Rh", "Rh", "Rh", "Rh", "Rh", "Rh", "Rh", "Rh", "Rh", "Rh", "Rh", "Rh", "Rh", "Rh", "Rh", "Rh", "Rh", "Rh", "Rh", "Rh", "Rh", "Rh", "Rh", "Rh", "Rh", "Rh", "Rh", "Rh", "Rh", "Rh", "Rh", "Rh", "Rh", "Rh", "Rh", "Rh", "Rh", "Rh", "Rh", "Rh", "Rh", "Rh", "Rh", "Rh", "Rh", "Rh", "Rh", "Rh", "Rh", "Rh", "Rh", "Rh", "Rh", "Rh", "Rh", "Rh", "Rh", "Rh", "Rh", "Rh", "Rh", "Rh", "Rh", "Rh", "Rh", "Rh", "Rh", "Rh", "Rh", "Rh", "Rh", "Rh", "Rh", "Rh", "Rh", "Rh", "Rh", "Rh", "Rh", "Rh", "Rh", "Rh", "Rh", "Rh", "Rh"], "cell": [[11.3991, 0.0, 0.0], [0.0, 11.3991, 0.0], [0.0, 0.0, 11.3991]], "positions": [[0.594885, -0.59124, -0.587968], [-0.006055, 1.884859, 1.888131], [1.893628, 0.026083, 1.928698], [1.893628, 1.925426, 0.029355], [-0.007477, 0.011123, 3.794896], [-0.004967, 1.910989, 5.70725], [1.893535, 0.009525, 5.710588], [1.896955, 1.906459, 3.807082], [-0.021906, 0.025551, 7.606171], [-0.022438, 1.925426, 9.512389], [1.909173, 0.073742, 9.496844], [1.898387, 1.91155, 7.605408], [-0.007477, 3.791624, 0.014395], [-0.004967, 5.703978, 1.914261], [1.896955, 3.80381, 1.909731], [1.893535, 5.707316, 0.012797], [-0.001133, 3.801236, 3.804508], [-0.001591, 5.68951, 5.692782], [1.901, 3.806757, 5.713338], [1.901, 5.710066, 3.810029], [-0.003839, 3.811372, 7.604716], [-0.00588, 5.707316, 9.512482], [1.896652, 3.806572, 9.509365], [1.890963, 5.712688, 7.611051], [-0.021906, 7.602899, 0.028823], [-0.022438, 9.509117, 1.928698], [1.898387, 7.602136, 1.914822], [1.909173, 9.493572, 0.077014], [-0.003839, 7.601445, 3.814644], [-0.00588, 9.50921, 5.710588], [1.890963, 7.607779, 5.71596], [1.896652, 9.506093, 3.809844], [-0.006246, 7.609577, 7.612849], [-0.070097, 9.493572, 9.496844], [1.902013, 7.596021, 9.504004], [1.902013, 9.500732, 7.599292], [3.799846, 0.025551, 0.028823], [3.800623, 1.913727, 1.916999], [5.698767, 0.008613, 1.914261], [5.698767, 1.910989, 0.011885], [3.801301, 0.007484, 3.814644], [3.800064, 1.907396, 5.710768], [5.713235, 0.005236, 5.692782], [5.698492, 1.912502, 3.813262], [3.793169, 0.009891, 7.612849], [3.80061, 1.91155, 9.50763], [5.695429, 0.009525, 9.512482], [5.695249, 1.907396, 7.605954], [3.801301, 3.811372, 0.010756], [3.800064, 5.707496, 1.910667], [5.698492, 3.80999, 1.915774], [5.713235, 5.68951, 0.008508], [3.793567, 3.808772, 3.812044], [3.795131, 5.708182, 5.711454], [5.694643, 3.809968, 5.711374], [5.694643, 5.708102, 3.81324], [3.795568, 3.812116, 7.610449], [3.794966, 5.712688, 9.515054], [5.692679, 3.806757, 9.505018], [5.694563, 5.708182, 7.610886], [3.793169, 7.609577, 0.013163], [3.80061, 9.504358, 1.914822], [5.695249, 7.602682, 1.910667], [5.695429, 9.50921, 0.012797], [3.795568, 7.607177, 3.815388], [3.794966, 9.511782, 5.71596], [5.694563, 7.607614, 5.711454], [5.692679, 9.501746, 3.810029], [3.796122, 7.606624, 7.609896], [3.806725, 9.500732, 9.504004], [5.690057, 7.607779, 9.515054], [5.690057, 9.511782, 7.611051], [7.611121, 0.011123, 0.014395], [7.601623, 1.905691, 1.908962], [9.517886, 0.0097, 1.888131], [9.517886, 1.884859, 0.012972], [7.601509, 0.004779, 3.804508], [7.592755, 1.912502, 5.707525], [9.491756, 0.008613, 5.70725], [9.497055, 1.905691, 3.804395], [7.591374, 0.007484, 7.604716], [7.598935, 1.906459, 9.509062], [9.477319, 0.026083, 9.512389], [9.489018, 1.913727, 7.605394], [7.601509, 3.801236, 0.008051], [7.592755, 5.704253, 1.915774], [9.497055, 3.801123, 1.908962], [9.491756, 5.703978, 0.011885], [7.598267, 3.804478, 3.80775], [7.592777, 5.708102, 5.711374], [9.490243, 3.80999, 5.707525], [9.490243, 5.704253, 3.813262], [7.593973, 3.808772, 7.61245], [7.595989, 5.710066, 9.505018], [9.496286, 3.80381, 9.509062], [9.49535, 5.707496, 7.605954], [7.591374, 7.601445, 0.010756], [7.598935, 9.50579, 1.909731], [9.489018, 7.602122, 1.916999], [9.477319, 9.509117, 0.029355], [7.593973, 7.609178, 3.812044], [7.595989, 9.501746, 5.713338], [9.49535, 7.602682, 5.710768], [9.496286, 9.50579, 3.807082], [7.590629, 7.607177, 7.610449], [7.596173, 9.506093, 9.509365], [9.491195, 7.602136, 9.50763], [9.491195, 9.504358, 7.605408]]}}, {"cell": "grain with one O", "site": "interstitial, 6 neighbours at 2.05 Å and the next at 3.33", "energy_from_the_grain_eV": 1.011, "k_mesh": [6, 6, 6], "energy_eV": -693413.2795633223, "stress_GPa": [[-2.2283, 0.0, -0.0], [0.0, -2.2283, -0.0], [-0.0, -0.0, -2.2283]], "total_site_moment_bohr_magnetons": 0.0, "start_made_by": "relaxation in the learned potential PET-OMat", "start_angstrom": {"symbols": ["Rh", "Rh", "Rh", "Rh", "Rh", "Rh", "Rh", "Rh", "Rh", "Rh", "Rh", "Rh", "Rh", "Rh", "Rh", "Rh", "Rh", "Rh", "Rh", "Rh", "Rh", "Rh", "Rh", "Rh", "Rh", "Rh", "Rh", "Rh", "Rh", "Rh", "Rh", "Rh", "Rh", "Rh", "Rh", "Rh", "Rh", "Rh", "Rh", "Rh", "Rh", "Rh", "Rh", "Rh", "Rh", "Rh", "Rh", "Rh", "Rh", "Rh", "Rh", "Rh", "Rh", "Rh", "Rh", "Rh", "Rh", "Rh", "Rh", "Rh", "Rh", "Rh", "Rh", "Rh", "Rh", "Rh", "Rh", "Rh", "Rh", "Rh", "Rh", "Rh", "Rh", "Rh", "Rh", "Rh", "Rh", "Rh", "Rh", "Rh", "Rh", "Rh", "Rh", "Rh", "Rh", "Rh", "Rh", "Rh", "Rh", "Rh", "Rh", "Rh", "Rh", "Rh", "Rh", "Rh", "Rh", "Rh", "Rh", "Rh", "Rh", "Rh", "Rh", "Rh", "Rh", "Rh", "Rh", "Rh", "O"], "cell": [[11.3991, 0.0, 0.0], [0.0, 11.3991, 0.0], [0.0, 0.0, 11.3991]], "positions": [[-0.155592, 0.002831, 0.005463], [-0.01479, 1.91883, 1.921462], [1.901209, 0.002831, 2.062264], [1.901209, 2.059632, 0.005463], [-0.014321, 0.002831, 3.821803], [-0.005678, 1.909718, 5.705013], [1.901209, 0.002831, 5.705013], [1.901209, 1.918361, 3.821803], [-0.014321, 0.002831, 7.588224], [-0.01479, 1.91883, 9.488564], [1.901209, 0.002831, 9.347762], [1.901209, 1.918361, 7.588224], [-0.014321, 3.81917, 0.005463], [-0.005678, 5.702381, 1.91235], [1.901209, 3.81917, 1.920993], [1.901209, 5.702381, 0.005463], [-0.000318, 3.80991, 3.812542], [0.002986, 5.702381, 5.705013], [1.901209, 3.799516, 5.705013], [1.901209, 5.702381, 3.802149], [-0.000318, 3.80991, 7.597484], [-0.005678, 5.702381, 9.497676], [1.901209, 3.81917, 9.489033], [1.901209, 5.702381, 7.607878], [-0.014321, 7.585591, 0.005463], [-0.01479, 9.485932, 1.921462], [1.901209, 7.585591, 1.920993], [1.901209, 9.34513, 0.005463], [-0.000318, 7.594852, 3.812542], [-0.005678, 9.495044, 5.705013], [1.901209, 7.605245, 5.705013], [1.901209, 9.486401, 3.821803], [-0.000318, 7.594852, 7.597484], [-0.01479, 9.485932, 9.488564], [1.901209, 7.585591, 9.489033], [1.901209, 9.486401, 7.588224], [3.95801, 0.002831, 0.005463], [3.817208, 1.91883, 1.921462], [5.717548, 0.002831, 1.920993], [5.717548, 1.918361, 0.005463], [3.816739, 0.002831, 3.821803], [3.808096, 1.909718, 5.705013], [5.697894, 0.002831, 5.705013], [5.708288, 1.904357, 3.812542], [3.816739, 0.002831, 7.588224], [3.817208, 1.91883, 9.488564], [5.717548, 0.002831, 9.489033], [5.708288, 1.904357, 7.597484], [3.816739, 3.81917, 0.005463], [3.808096, 5.702381, 1.91235], [5.708288, 3.80991, 1.90699], [5.697894, 5.702381, 0.005463], [3.802736, 3.80991, 3.812542], [3.799433, 5.702381, 5.705013], [5.702778, 3.8044, 5.705013], [5.702778, 5.702381, 3.807032], [3.802736, 3.80991, 7.597484], [3.808096, 5.702381, 9.497676], [5.708288, 3.80991, 9.503037], [5.702778, 5.702381, 7.602994], [3.816739, 7.585591, 0.005463], [3.817208, 9.485932, 1.921462], [5.708288, 7.594852, 1.90699], [5.717548, 9.486401, 0.005463], [3.802736, 7.594852, 3.812542], [3.808096, 9.495044, 5.705013], [5.702778, 7.600362, 5.705013], [5.708288, 9.500404, 3.812542], [3.802736, 7.594852, 7.597484], [3.817208, 9.485932, 9.488564], [5.708288, 7.594852, 9.503037], [5.708288, 9.500404, 7.597484], [7.600759, 0.002831, 0.005463], [7.600759, 1.909718, 1.91235], [9.48397, 0.002831, 1.920993], [9.48397, 1.918361, 0.005463], [7.600759, 0.002831, 3.802149], [7.600759, 1.901054, 5.705013], [9.503624, 0.002831, 5.705013], [9.49323, 1.904357, 3.812542], [7.600759, 0.002831, 7.607878], [7.600759, 1.909718, 9.497676], [9.48397, 0.002831, 9.489033], [9.49323, 1.904357, 7.597484], [7.600759, 3.799516, 0.005463], [7.600759, 5.702381, 1.903687], [9.49323, 3.80991, 1.90699], [9.503624, 5.702381, 0.005463], [7.600759, 3.8044, 3.807032], [7.600759, 5.702381, 5.705013], [9.49874, 3.8044, 5.705013], [9.49874, 5.702381, 3.807032], [7.600759, 3.8044, 7.602994], [7.600759, 5.702381, 9.50634], [9.49323, 3.80991, 9.503037], [9.49874, 5.702381, 7.602994], [7.600759, 7.605245, 0.005463], [7.600759, 9.495044, 1.91235], [9.49323, 7.594852, 1.90699], [9.48397, 9.486401, 0.005463], [7.600759, 7.600362, 3.807032], [7.600759, 9.503707, 5.705013], [9.49874, 7.600362, 5.705013], [9.49323, 9.500404, 3.812542], [7.600759, 7.600362, 7.602994], [7.600759, 9.495044, 9.497676], [9.49323, 7.594852, 9.503037], [9.49323, 9.500404, 7.597484], [1.901209, 0.002831, 0.005463]]}, "relaxed_by_dft_angstrom": {"symbols": ["Rh", "Rh", "Rh", "Rh", "Rh", "Rh", "Rh", "Rh", "Rh", "Rh", "Rh", "Rh", "Rh", "Rh", "Rh", "Rh", "Rh", "Rh", "Rh", "Rh", "Rh", "Rh", "Rh", "Rh", "Rh", "Rh", "Rh", "Rh", "Rh", "Rh", "Rh", "Rh", "Rh", "Rh", "Rh", "Rh", "Rh", "Rh", "Rh", "Rh", "Rh", "Rh", "Rh", "Rh", "Rh", "Rh", "Rh", "Rh", "Rh", "Rh", "Rh", "Rh", "Rh", "Rh", "Rh", "Rh", "Rh", "Rh", "Rh", "Rh", "Rh", "Rh", "Rh", "Rh", "Rh", "Rh", "Rh", "Rh", "Rh", "Rh", "Rh", "Rh", "Rh", "Rh", "Rh", "Rh", "Rh", "Rh", "Rh", "Rh", "Rh", "Rh", "Rh", "Rh", "Rh", "Rh", "Rh", "Rh", "Rh", "Rh", "Rh", "Rh", "Rh", "Rh", "Rh", "Rh", "Rh", "Rh", "Rh", "Rh", "Rh", "Rh", "Rh", "Rh", "Rh", "Rh", "Rh", "Rh", "O"], "cell": [[11.3991, 0.0, 0.0], [0.0, 11.3991, 0.0], [0.0, 0.0, 11.3991]], "positions": [[-0.149819, 0.002831, 0.005463], [-0.018921, 1.922961, 1.925594], [1.901209, 0.002831, 2.056491], [1.901209, 2.053858, 0.005463], [-0.014317, 0.002831, 3.823157], [-0.005998, 1.910037, 5.705013], [1.901209, 0.002831, 5.705013], [1.901209, 1.918357, 3.823157], [-0.014317, 0.002831, 7.586869], [-0.018921, 1.922961, 9.484433], [1.901209, 0.002831, 9.353536], [1.901209, 1.918357, 7.586869], [-0.014317, 3.820525, 0.005463], [-0.005998, 5.702381, 1.91267], [1.901209, 3.820525, 1.92099], [1.901209, 5.702381, 0.005463], [-0.001127, 3.810005, 3.812638], [0.00377, 5.702381, 5.705013], [1.901209, 3.798592, 5.705013], [1.901209, 5.702381, 3.801225], [-0.001127, 3.810005, 7.597389], [-0.005998, 5.702381, 9.497357], [1.901209, 3.820525, 9.489037], [1.901209, 5.702381, 7.608802], [-0.014317, 7.584237, 0.005463], [-0.018921, 9.4818, 1.925594], [1.901209, 7.584237, 1.92099], [1.901209, 9.350903, 0.005463], [-0.001127, 7.594756, 3.812638], [-0.005998, 9.494724, 5.705013], [1.901209, 7.606169, 5.705013], [1.901209, 9.486404, 3.823157], [-0.001127, 7.594756, 7.597389], [-0.018921, 9.4818, 9.484433], [1.901209, 7.584237, 9.489037], [1.901209, 9.486404, 7.586869], [3.952237, 0.002831, 0.005463], [3.82134, 1.922961, 1.925594], [5.718903, 0.002831, 1.92099], [5.718903, 1.918357, 0.005463], [3.816735, 0.002831, 3.823157], [3.808416, 1.910037, 5.705013], [5.69697, 0.002831, 5.705013], [5.708384, 1.905167, 3.812638], [3.816735, 0.002831, 7.586869], [3.82134, 1.922961, 9.484433], [5.718903, 0.002831, 9.489037], [5.708384, 1.905167, 7.597389], [3.816735, 3.820525, 0.005463], [3.808416, 5.702381, 1.91267], [5.708384, 3.810005, 1.907799], [5.69697, 5.702381, 0.005463], [3.803545, 3.810005, 3.812638], [3.798648, 5.702381, 5.705013], [5.703704, 3.805326, 5.705013], [5.703704, 5.702381, 3.807958], [3.803545, 3.810005, 7.597389], [3.808416, 5.702381, 9.497357], [5.708384, 3.810005, 9.502227], [5.703704, 5.702381, 7.602068], [3.816735, 7.584237, 0.005463], [3.82134, 9.4818, 1.925594], [5.708384, 7.594756, 1.907799], [5.718903, 9.486404, 0.005463], [3.803545, 7.594756, 3.812638], [3.808416, 9.494724, 5.705013], [5.703704, 7.599436, 5.705013], [5.708384, 9.499595, 3.812638], [3.803545, 7.594756, 7.597389], [3.82134, 9.4818, 9.484433], [5.708384, 7.594756, 9.502227], [5.708384, 9.499595, 7.597389], [7.600759, 0.002831, 0.005463], [7.600759, 1.910037, 1.91267], [9.482615, 0.002831, 1.92099], [9.482615, 1.918357, 0.005463], [7.600759, 0.002831, 3.801225], [7.600759, 1.90027, 5.705013], [9.504548, 0.002831, 5.705013], [9.493135, 1.905167, 3.812638], [7.600759, 0.002831, 7.608802], [7.600759, 1.910037, 9.497357], [9.482615, 0.002831, 9.489037], [9.493135, 1.905167, 7.597389], [7.600759, 3.798592, 0.005463], [7.600759, 5.702381, 1.902902], [9.493135, 3.810005, 1.907799], [9.504548, 5.702381, 0.005463], [7.600759, 3.805326, 3.807958], [7.600759, 5.702381, 5.705013], [9.497814, 3.805326, 5.705013], [9.497814, 5.702381, 3.807958], [7.600759, 3.805326, 7.602068], [7.600759, 5.702381, 9.507124], [9.493135, 3.810005, 9.502227], [9.497814, 5.702381, 7.602068], [7.600759, 7.606169, 0.005463], [7.600759, 9.494724, 1.91267], [9.493135, 7.594756, 1.907799], [9.482615, 9.486404, 0.005463], [7.600759, 7.599436, 3.807958], [7.600759, 9.504492, 5.705013], [9.497814, 7.599436, 5.705013], [9.493135, 9.499595, 3.812638], [7.600759, 7.599436, 7.602068], [7.600759, 9.494724, 9.497357], [9.493135, 7.594756, 9.502227], [9.493135, 9.499595, 7.597389], [1.901209, 0.002831, 0.005463]]}}, {"cell": "clean Σ5(210) tilt boundary", "k_mesh": [4, 4, 2], "energy_eV": -564531.9694971903, "stress_GPa": [[2.7026, -0.0021, 0.0071], [-0.0021, 3.1722, 0.1587], [0.0071, 0.1587, -0.5658]], "total_site_moment_bohr_magnetons": 0.0, "start_made_by": "relaxation in the learned potential PET-OMat", "start_angstrom": {"symbols": ["Rh", "Rh", "Rh", "Rh", "Rh", "Rh", "Rh", "Rh", "Rh", "Rh", "Rh", "Rh", "Rh", "Rh", "Rh", "Rh", "Rh", "Rh", "Rh", "Rh", "Rh", "Rh", "Rh", "Rh", "Rh", "Rh", "Rh", "Rh", "Rh", "Rh", "Rh", "Rh", "Rh", "Rh", "Rh", "Rh", "Rh", "Rh", "Rh", "Rh", "Rh", "Rh", "Rh", "Rh", "Rh", "Rh", "Rh", "Rh", "Rh", "Rh", "Rh", "Rh", "Rh", "Rh", "Rh", "Rh", "Rh", "Rh", "Rh", "Rh", "Rh", "Rh", "Rh", "Rh", "Rh", "Rh", "Rh", "Rh", "Rh", "Rh", "Rh", "Rh", "Rh", "Rh", "Rh", "Rh", "Rh", "Rh", "Rh", "Rh", "Rh", "Rh", "Rh", "Rh", "Rh", "Rh", "Rh", "Rh"], "cell": [[7.5994, 0.0, 0.0], [0.0, 8.496387, -0.0], [1.89985, 0.849639, 19.427952]], "positions": [[7.596911, 0.836506, 15.005157], [1.896369, 2.531126, 16.192965], [7.596736, 4.255372, 16.850908], [7.596202, 1.684321, 17.705224], [1.896916, 3.423591, 18.623136], [9.496201, 0.852896, 19.439225], [1.896686, 1.680757, 0.827361], [3.796801, 3.420027, 1.745274], [3.796267, 0.848975, 2.59959], [1.897233, 2.573221, 3.257532], [1.896242, 8.516035, 4.44534], [1.897138, 2.530826, 13.818688], [3.796963, 4.25387, 13.189652], [7.596602, 1.695828, 12.287103], [1.897002, 3.428411, 11.379844], [1.896753, 0.853775, 10.612865], [7.596351, 2.552174, 9.725249], [1.896849, 4.250572, 8.837632], [1.896601, 1.675936, 8.070653], [3.7964, 3.408519, 7.163394], [7.59604, 0.850477, 6.260846], [1.896464, 2.573521, 5.631809], [1.897361, 5.0847, 15.005157], [3.796219, 6.77932, 16.192965], [1.897186, 8.503566, 16.850908], [1.896652, 5.932514, 17.705224], [3.796766, 7.671784, 18.623136], [3.796651, 5.10109, 19.439225], [3.796536, 5.928951, 0.827361], [5.696651, 7.668221, 1.745274], [5.696117, 5.097169, 2.59959], [3.797083, 6.821415, 3.257532], [3.796092, 4.267841, 4.44534], [3.796988, 6.77902, 13.818688], [5.696813, 8.502064, 13.189652], [1.897052, 5.944022, 12.287103], [3.796852, 7.676605, 11.379844], [3.796603, 5.101969, 10.612865], [1.896801, 6.800368, 9.725249], [3.796699, 8.498766, 8.837632], [3.796451, 5.92413, 8.070653], [5.69625, 7.656713, 7.163394], [1.89649, 5.098671, 6.260846], [3.796314, 6.821715, 5.631809], [3.797211, 0.836506, 15.005157], [5.696069, 2.531126, 16.192965], [3.797036, 4.255372, 16.850908], [3.796502, 1.684321, 17.705224], [5.696616, 3.423591, 18.623136], [5.696501, 0.852896, 19.439225], [5.696386, 1.680757, 0.827361], [7.596501, 3.420027, 1.745274], [7.595967, 0.848975, 2.59959], [5.696933, 2.573221, 3.257532], [5.695942, 8.516035, 4.44534], [5.696838, 2.530826, 13.818688], [7.596663, 4.25387, 13.189652], [3.796902, 1.695828, 12.287103], [5.696702, 3.428411, 11.379844], [5.696453, 0.853775, 10.612865], [3.796651, 2.552174, 9.725249], [5.696549, 4.250572, 8.837632], [5.696301, 1.675936, 8.070653], [7.5961, 3.408519, 7.163394], [3.79634, 0.850477, 6.260846], [5.696164, 2.573521, 5.631809], [5.697061, 5.0847, 15.005157], [7.595919, 6.77932, 16.192965], [5.696886, 8.503566, 16.850908], [5.696352, 5.932514, 17.705224], [7.596466, 7.671784, 18.623136], [7.596351, 5.10109, 19.439225], [7.596236, 5.928951, 0.827361], [1.896951, 7.668221, 1.745274], [1.896417, 5.097169, 2.59959], [7.596783, 6.821415, 3.257532], [7.595792, 4.267841, 4.44534], [7.596688, 6.77902, 13.818688], [1.897113, 8.502064, 13.189652], [5.696752, 5.944022, 12.287103], [7.596552, 7.676605, 11.379844], [7.596303, 5.101969, 10.612865], [5.696501, 6.800368, 9.725249], [7.596399, 8.498766, 8.837632], [7.596151, 5.92413, 8.070653], [1.89655, 7.656713, 7.163394], [5.69619, 5.098671, 6.260846], [7.596014, 6.821715, 5.631809]]}, "relaxed_by_dft_angstrom": {"symbols": ["Rh", "Rh", "Rh", "Rh", "Rh", "Rh", "Rh", "Rh", "Rh", "Rh", "Rh", "Rh", "Rh", "Rh", "Rh", "Rh", "Rh", "Rh", "Rh", "Rh", "Rh", "Rh", "Rh", "Rh", "Rh", "Rh", "Rh", "Rh", "Rh", "Rh", "Rh", "Rh", "Rh", "Rh", "Rh", "Rh", "Rh", "Rh", "Rh", "Rh", "Rh", "Rh", "Rh", "Rh", "Rh", "Rh", "Rh", "Rh", "Rh", "Rh", "Rh", "Rh", "Rh", "Rh", "Rh", "Rh", "Rh", "Rh", "Rh", "Rh", "Rh", "Rh", "Rh", "Rh", "Rh", "Rh", "Rh", "Rh", "Rh", "Rh", "Rh", "Rh", "Rh", "Rh", "Rh", "Rh", "Rh", "Rh", "Rh", "Rh", "Rh", "Rh", "Rh", "Rh", "Rh", "Rh", "Rh", "Rh"], "cell": [[7.5994, 0.0, 0.0], [0.0, 8.496387, 0.0], [1.89985, 0.849639, 19.427952]], "positions": [[7.595962, 0.841296, 15.005958], [1.896758, 2.525566, 16.189626], [7.596158, 4.248913, 16.848943], [7.596286, 1.689015, 17.716174], [1.896842, 3.413995, 18.619415], [9.496201, 0.852897, 19.439225], [1.896761, 1.690352, 0.831082], [3.796716, 3.415333, 1.734323], [3.796845, 0.855435, 2.601555], [1.896845, 2.578782, 3.260871], [1.89719, 8.511245, 4.444539], [1.896626, 2.529513, 13.820144], [3.796508, 4.249525, 13.188499], [7.596105, 1.703137, 12.272318], [1.896562, 3.425291, 11.381947], [1.896592, 0.853884, 10.609467], [7.596351, 2.552174, 9.725249], [1.89701, 4.250464, 8.84103], [1.89704, 1.679057, 8.068551], [3.796898, 3.40121, 7.178179], [7.596494, 0.854823, 6.261998], [1.896976, 2.574835, 5.630353], [1.896412, 5.08949, 15.005958], [3.796608, 6.773759, 16.189626], [1.896608, 8.497106, 16.848943], [1.896736, 5.937208, 17.716174], [3.796692, 7.662189, 18.619415], [3.796651, 5.10109, 19.439225], [3.796611, 5.938546, 0.831082], [5.696566, 7.663527, 1.734323], [5.696695, 5.103628, 2.601555], [3.796695, 6.826975, 3.260871], [3.79704, 4.263051, 4.444539], [3.796476, 6.777706, 13.820144], [5.696358, 8.497718, 13.188499], [1.896555, 5.951331, 12.272318], [3.796412, 7.673484, 11.381947], [3.796442, 5.102077, 10.609467], [1.896801, 6.800367, 9.725249], [3.79686, 8.498657, 8.84103], [3.79689, 5.92725, 8.068551], [5.696748, 7.649404, 7.178179], [1.896944, 5.103017, 6.261998], [3.796826, 6.823028, 5.630353], [3.796262, 0.841296, 15.005958], [5.696458, 2.525566, 16.189626], [3.796458, 4.248913, 16.848943], [3.796586, 1.689015, 17.716174], [5.696542, 3.413995, 18.619415], [5.696501, 0.852897, 19.439225], [5.696461, 1.690352, 0.831082], [7.596416, 3.415333, 1.734323], [7.596545, 0.855435, 2.601555], [5.696545, 2.578782, 3.260871], [5.69689, 8.511245, 4.444539], [5.696326, 2.529513, 13.820144], [7.596208, 4.249525, 13.188499], [3.796405, 1.703137, 12.272318], [5.696262, 3.425291, 11.381947], [5.696292, 0.853884, 10.609467], [3.796651, 2.552174, 9.725249], [5.69671, 4.250464, 8.84103], [5.69674, 1.679057, 8.068551], [7.596598, 3.40121, 7.178179], [3.796794, 0.854823, 6.261998], [5.696676, 2.574835, 5.630353], [5.696112, 5.08949, 15.005958], [7.596308, 6.773759, 16.189626], [5.696308, 8.497106, 16.848943], [5.696436, 5.937208, 17.716174], [7.596392, 7.662189, 18.619415], [7.596351, 5.10109, 19.439225], [7.596311, 5.938546, 0.831082], [1.896866, 7.663527, 1.734323], [1.896995, 5.103628, 2.601555], [7.596395, 6.826975, 3.260871], [7.59674, 4.263051, 4.444539], [7.596176, 6.777706, 13.820144], [1.896658, 8.497718, 13.188499], [5.696255, 5.951331, 12.272318], [7.596112, 7.673484, 11.381947], [7.596142, 5.102077, 10.609467], [5.696501, 6.800367, 9.725249], [7.59656, 8.498657, 8.84103], [7.59659, 5.92725, 8.068551], [1.897048, 7.649404, 7.178179], [5.696644, 5.103017, 6.261998], [7.596526, 6.823028, 5.630353]]}}, {"cell": "Σ5(210) tilt boundary with one O", "site": "interstitial, 5 neighbours at 1.99–2.33 Å and the next at 3.02", "energy_from_the_grain_eV": -1.496, "k_mesh": [4, 4, 2], "energy_eV": -565098.4784624398, "stress_GPa": [[1.3526, 0.1335, -0.1133], [0.1335, 1.6389, 0.1182], [-0.1133, 0.1182, -1.7992]], "total_site_moment_bohr_magnetons": 0.0, "start_made_by": "relaxation in the learned potential PET-OMat", "start_angstrom": {"symbols": ["Rh", "Rh", "Rh", "Rh", "Rh", "Rh", "Rh", "Rh", "Rh", "Rh", "Rh", "Rh", "Rh", "Rh", "Rh", "Rh", "Rh", "Rh", "Rh", "Rh", "Rh", "Rh", "Rh", "Rh", "Rh", "Rh", "Rh", "Rh", "Rh", "Rh", "Rh", "Rh", "Rh", "Rh", "Rh", "Rh", "Rh", "Rh", "Rh", "Rh", "Rh", "Rh", "Rh", "Rh", "Rh", "Rh", "Rh", "Rh", "Rh", "Rh", "Rh", "Rh", "Rh", "Rh", "Rh", "Rh", "Rh", "Rh", "Rh", "Rh", "Rh", "Rh", "Rh", "Rh", "Rh", "Rh", "Rh", "Rh", "Rh", "Rh", "Rh", "Rh", "Rh", "Rh", "Rh", "Rh", "Rh", "Rh", "Rh", "Rh", "Rh", "Rh", "Rh", "Rh", "Rh", "Rh", "Rh", "Rh", "O"], "cell": [[7.5994, 0.0, 0.0], [0.0, 8.496387, 0.0], [1.89985, 0.849639, 19.427952]], "positions": [[7.446821, 1.165121, 15.009583], [1.922113, 2.567532, 16.199463], [7.616573, 4.258885, 16.889907], [7.607697, 1.719572, 17.742146], [1.912936, 3.43662, 18.643989], [9.511854, 0.874803, 19.451677], [1.909308, 1.713148, 0.857176], [3.81226, 3.440388, 1.7528], [3.812899, 0.877137, 2.620104], [1.914369, 2.610277, 3.271312], [1.907745, 8.500875, 4.449573], [1.910376, 2.50346, 13.816491], [3.789686, 4.226015, 13.18006], [7.592394, 1.674087, 12.258632], [1.89845, 3.382922, 11.368087], [1.891182, 0.807735, 10.6185], [7.599931, 2.514011, 9.713979], [1.895644, 4.211117, 8.831531], [1.897302, 1.642309, 8.062182], [3.79952, 3.366648, 7.175791], [7.597337, 0.822573, 6.263827], [1.898934, 2.53168, 5.631745], [1.910813, 5.035912, 14.996598], [3.845186, 6.792238, 16.196589], [1.993162, 8.534142, 16.906288], [1.922239, 5.955246, 17.734569], [3.81637, 7.680563, 18.642812], [3.80625, 5.121713, 19.464986], [3.811982, 5.960036, 0.845738], [5.715816, 7.686622, 1.747245], [5.713363, 5.125229, 2.621009], [3.81462, 6.854344, 3.266269], [3.805643, 4.259967, 4.447503], [3.823918, 6.727774, 13.822077], [5.704912, 8.47044, 13.17186], [1.907402, 5.904934, 12.26182], [3.794444, 7.631493, 11.380146], [3.79335, 5.058926, 10.595331], [1.899325, 6.762698, 9.720951], [3.795, 8.461479, 8.8412], [3.798412, 5.890702, 8.066238], [5.699204, 7.614652, 7.179574], [1.899688, 5.071027, 6.262125], [3.798909, 6.784836, 5.631998], [3.872557, 0.881059, 15.008664], [5.680859, 2.589611, 16.21645], [3.806923, 4.283158, 16.870856], [3.814269, 1.731714, 17.757757], [5.70675, 3.435465, 18.648132], [5.717792, 0.878345, 19.46416], [5.716073, 1.714361, 0.854228], [7.610288, 3.43671, 1.755375], [7.611326, 0.879615, 2.636496], [5.712063, 2.606491, 3.270559], [5.70337, 8.501424, 4.447167], [5.658211, 2.531719, 13.791939], [7.598685, 4.185492, 13.154966], [3.793207, 1.673723, 12.249458], [5.689437, 3.379895, 11.361401], [5.70044, 0.812225, 10.600916], [3.792985, 2.512104, 9.71442], [5.697611, 4.214081, 8.832372], [5.69889, 1.640248, 8.067319], [7.598289, 3.367216, 7.173763], [3.800947, 0.822382, 6.266203], [5.697084, 2.535655, 5.632441], [5.702924, 5.092096, 15.006691], [7.568105, 6.746585, 16.198995], [5.708545, 8.529785, 16.891338], [5.722097, 5.955988, 17.747429], [7.609536, 7.682695, 18.639997], [7.617657, 5.125814, 19.460422], [7.613633, 5.962571, 0.845435], [1.910665, 7.686811, 1.751198], [1.913589, 5.127295, 2.617689], [7.611869, 6.853141, 3.267641], [7.605095, 4.257383, 4.447031], [7.548983, 6.654859, 13.776042], [1.949316, 8.454839, 13.183961], [5.691245, 5.904953, 12.238699], [7.595545, 7.631123, 11.375749], [7.600557, 5.059424, 10.595788], [5.694774, 6.763839, 9.72063], [7.600052, 8.460124, 8.840673], [7.599285, 5.889933, 8.065779], [1.899108, 7.615494, 7.177353], [5.699625, 5.072571, 6.260666], [7.597365, 6.785799, 5.631994], [1.136627, 8.121699, 15.091493]]}, "relaxed_by_dft_angstrom": {"symbols": ["Rh", "Rh", "Rh", "Rh", "Rh", "Rh", "Rh", "Rh", "Rh", "Rh", "Rh", "Rh", "Rh", "Rh", "Rh", "Rh", "Rh", "Rh", "Rh", "Rh", "Rh", "Rh", "Rh", "Rh", "Rh", "Rh", "Rh", "Rh", "Rh", "Rh", "Rh", "Rh", "Rh", "Rh", "Rh", "Rh", "Rh", "Rh", "Rh", "Rh", "Rh", "Rh", "Rh", "Rh", "Rh", "Rh", "Rh", "Rh", "Rh", "Rh", "Rh", "Rh", "Rh", "Rh", "Rh", "Rh", "Rh", "Rh", "Rh", "Rh", "Rh", "Rh", "Rh", "Rh", "Rh", "Rh", "Rh", "Rh", "Rh", "Rh", "Rh", "Rh", "Rh", "Rh", "Rh", "Rh", "Rh", "Rh", "Rh", "Rh", "Rh", "Rh", "Rh", "Rh", "Rh", "Rh", "Rh", "Rh", "O"], "cell": [[7.5994, 0.0, 0.0], [0.0, 8.496387, 0.0], [1.89985, 0.849639, 19.427952]], "positions": [[7.444877, 1.164657, 15.011113], [1.931462, 2.583486, 16.199137], [7.617019, 4.261049, 16.884676], [7.610384, 1.722845, 17.736315], [1.911476, 3.443128, 18.644857], [9.518255, 0.878724, 19.450058], [1.91005, 1.721041, 0.857297], [3.814278, 3.447781, 1.748598], [3.815151, 0.885329, 2.618601], [1.919592, 2.621973, 3.271184], [1.909321, 8.502731, 4.445076], [1.914791, 2.508769, 13.817602], [3.787547, 4.224649, 13.176137], [7.590496, 1.666179, 12.268895], [1.894483, 3.375177, 11.366615], [1.890484, 0.798827, 10.622758], [7.598733, 2.506081, 9.713241], [1.893672, 4.203243, 8.829595], [1.894756, 1.633908, 8.063259], [3.797501, 3.360844, 7.174128], [7.596413, 0.81459, 6.259295], [1.896621, 2.520764, 5.629327], [1.91277, 5.039618, 14.993251], [3.849041, 6.797403, 16.192987], [2.006609, 8.542454, 16.912858], [1.920925, 5.960995, 17.732398], [3.820462, 7.686162, 18.645991], [3.806295, 5.128198, 19.467106], [3.8149, 5.965511, 0.846065], [5.718322, 7.69465, 1.748168], [5.714711, 5.131711, 2.624668], [3.81887, 6.865284, 3.264725], [3.806682, 4.26195, 4.445878], [3.81827, 6.722405, 13.825115], [5.695471, 8.463433, 13.164818], [1.902191, 5.899074, 12.264671], [3.791267, 7.623332, 11.378614], [3.790532, 5.052921, 10.595321], [1.897259, 6.756207, 9.719209], [3.792043, 8.455149, 8.840074], [3.798093, 5.881818, 8.067952], [5.697407, 7.609717, 7.178556], [1.898522, 5.062457, 6.260138], [3.796401, 6.775788, 5.63075], [3.87581, 0.889293, 15.008172], [5.680237, 2.594174, 16.219501], [3.808589, 4.292162, 16.873089], [3.822586, 1.737464, 17.75816], [5.709462, 3.446199, 18.645602], [5.721432, 0.887136, 19.466261], [5.719405, 1.718397, 0.854847], [7.611958, 3.445061, 1.757524], [7.60959, 0.890087, 2.641203], [5.714306, 2.617076, 3.270282], [5.703744, 8.505555, 4.444261], [5.651042, 2.528198, 13.791526], [7.595486, 4.176921, 13.161997], [3.796303, 1.670248, 12.254132], [5.687999, 3.376931, 11.362786], [5.699197, 0.807359, 10.602568], [3.79027, 2.504635, 9.714375], [5.695852, 4.204773, 8.83337], [5.697351, 1.632811, 8.069882], [7.596649, 3.361912, 7.171108], [3.799572, 0.814586, 6.265646], [5.693347, 2.527751, 5.63197], [5.710344, 5.084855, 15.001647], [7.564431, 6.753203, 16.191312], [5.706976, 8.5291, 16.898666], [5.73024, 5.960621, 17.747861], [7.612617, 7.694486, 18.637824], [7.623094, 5.132353, 19.458689], [7.615649, 5.968663, 0.846151], [1.910449, 7.697773, 1.754121], [1.915974, 5.134968, 2.618352], [7.615356, 6.865638, 3.267592], [7.605705, 4.259057, 4.444177], [7.541251, 6.646927, 13.770216], [1.945803, 8.446585, 13.187159], [5.694181, 5.89651, 12.240446], [7.592742, 7.62787, 11.376519], [7.599449, 5.052362, 10.597348], [5.691929, 6.756248, 9.718916], [7.597158, 8.452722, 8.83922], [7.596818, 5.881032, 8.066145], [1.897022, 7.609972, 7.176128], [5.696577, 5.06581, 6.25719], [7.593637, 6.775705, 5.631082], [1.127596, 8.136203, 15.107117]]}}, {"cell": "Σ5(210) tilt boundary with one O", "site": "interstitial, 4 neighbours at 1.95–1.98 Å and the next at 2.81", "energy_from_the_grain_eV": -1.126, "k_mesh": [4, 4, 2], "energy_eV": -565098.0831079398, "stress_GPa": [[0.5537, -0.2181, 0.4952], [-0.2181, 0.827, 0.3075], [0.4952, 0.3075, -2.5803]], "total_site_moment_bohr_magnetons": 0.0, "start_made_by": "relaxation in the learned potential PET-OMat", "start_angstrom": {"symbols": ["Rh", "Rh", "Rh", "Rh", "Rh", "Rh", "Rh", "Rh", "Rh", "Rh", "Rh", "Rh", "Rh", "Rh", "Rh", "Rh", "Rh", "Rh", "Rh", "Rh", "Rh", "Rh", "Rh", "Rh", "Rh", "Rh", "Rh", "Rh", "Rh", "Rh", "Rh", "Rh", "Rh", "Rh", "Rh", "Rh", "Rh", "Rh", "Rh", "Rh", "Rh", "Rh", "Rh", "Rh", "Rh", "Rh", "Rh", "Rh", "Rh", "Rh", "Rh", "Rh", "Rh", "Rh", "Rh", "Rh", "Rh", "Rh", "Rh", "Rh", "Rh", "Rh", "Rh", "Rh", "Rh", "Rh", "Rh", "Rh", "Rh", "Rh", "Rh", "Rh", "Rh", "Rh", "Rh", "Rh", "Rh", "Rh", "Rh", "Rh", "Rh", "Rh", "Rh", "Rh", "Rh", "Rh", "Rh", "Rh", "O"], "cell": [[7.5994, 0.0, 0.0], [0.0, 8.496387, 0.0], [1.89985, 0.849639, 19.427952]], "positions": [[7.596923, 0.857212, 15.009758], [1.932133, 2.62151, 16.185426], [7.629071, 4.33304, 16.845447], [7.63185, 1.785248, 17.727096], [1.938369, 3.504106, 18.606141], [9.534264, 0.95074, 19.436256], [1.935197, 1.785474, 0.827798], [3.834393, 3.515041, 1.710594], [3.84997, 0.951078, 2.6111], [1.946522, 2.677021, 3.244804], [1.895726, 8.541765, 4.422705], [1.879321, 2.453014, 13.832488], [3.780396, 4.192386, 13.214896], [7.576618, 1.634511, 12.309167], [1.874403, 3.354115, 11.4223], [1.869686, 0.777912, 10.645195], [7.571102, 2.472444, 9.77894], [1.885429, 4.187465, 8.905038], [1.87334, 1.594589, 8.115169], [3.779295, 3.323861, 7.214132], [7.575704, 0.79156, 6.279924], [1.894401, 2.490784, 5.635794], [1.898604, 5.104717, 15.003986], [3.832816, 6.879036, 16.18721], [1.926499, 8.583729, 16.853853], [1.933105, 6.027167, 17.711135], [3.834898, 7.762461, 18.617897], [3.84464, 5.202896, 19.405525], [3.853025, 6.049079, 0.79963], [5.732365, 7.759441, 1.728684], [5.725476, 5.217341, 2.549374], [3.820746, 6.91505, 3.247301], [3.759925, 4.290357, 4.413155], [3.778127, 6.702037, 13.831875], [5.678852, 8.440352, 13.21169], [1.877226, 5.887799, 12.296841], [3.773067, 7.60361, 11.415849], [3.769637, 5.032138, 10.638505], [1.862281, 6.733939, 9.765605], [3.760226, 8.422879, 8.886786], [3.755141, 5.868173, 8.114149], [5.652518, 7.613449, 7.202219], [1.87058, 5.036038, 6.296084], [3.69568, 6.75968, 5.633935], [3.799569, 0.855865, 15.004943], [5.736172, 2.622526, 16.189282], [3.829106, 4.332758, 16.839208], [3.831503, 1.777837, 17.717127], [5.731008, 3.506075, 18.615931], [5.73877, 0.9526, 19.435731], [5.736228, 1.792761, 0.832292], [7.658697, 3.509472, 1.682538], [7.618353, 0.953657, 2.609143], [5.74658, 2.739635, 3.214101], [5.689827, 8.354244, 4.445281], [5.67428, 2.456464, 13.832614], [7.581219, 4.190892, 13.218757], [3.776712, 1.638788, 12.29687], [5.672461, 3.357786, 11.418221], [5.669456, 0.782293, 10.640898], [3.776071, 2.481175, 9.755382], [5.661834, 4.180234, 8.885472], [5.662342, 1.626374, 8.104875], [7.665495, 3.272444, 7.325174], [3.674189, 0.745539, 6.334431], [5.461179, 2.206477, 5.505542], [5.699418, 5.102573, 14.999376], [7.636586, 6.876909, 16.184553], [5.7297, 8.583676, 16.852179], [5.733253, 6.026601, 17.704248], [7.642016, 7.762534, 18.610041], [7.637149, 5.197208, 19.412961], [7.63696, 6.040324, 0.817336], [1.939721, 7.769059, 1.722603], [1.962354, 5.201242, 2.530789], [7.650931, 6.93944, 3.243726], [7.778566, 4.418602, 4.210022], [7.57831, 6.703914, 13.830413], [1.881449, 8.438234, 13.217566], [5.679893, 5.886679, 12.298886], [7.565313, 7.607095, 11.414896], [7.572366, 5.030518, 10.638744], [5.671946, 6.730038, 9.757211], [7.550638, 8.430144, 8.8725], [7.562842, 5.857698, 8.100931], [1.827878, 7.552892, 7.238914], [5.542448, 5.185387, 6.335149], [7.563616, 6.75276, 5.642056], [6.675375, 3.748861, 5.682218]]}, "relaxed_by_dft_angstrom": {"symbols": ["Rh", "Rh", "Rh", "Rh", "Rh", "Rh", "Rh", "Rh", "Rh", "Rh", "Rh", "Rh", "Rh", "Rh", "Rh", "Rh", "Rh", "Rh", "Rh", "Rh", "Rh", "Rh", "Rh", "Rh", "Rh", "Rh", "Rh", "Rh", "Rh", "Rh", "Rh", "Rh", "Rh", "Rh", "Rh", "Rh", "Rh", "Rh", "Rh", "Rh", "Rh", "Rh", "Rh", "Rh", "Rh", "Rh", "Rh", "Rh", "Rh", "Rh", "Rh", "Rh", "Rh", "Rh", "Rh", "Rh", "Rh", "Rh", "Rh", "Rh", "Rh", "Rh", "Rh", "Rh", "Rh", "Rh", "Rh", "Rh", "Rh", "Rh", "Rh", "Rh", "Rh", "Rh", "Rh", "Rh", "Rh", "Rh", "Rh", "Rh", "Rh", "Rh", "Rh", "Rh", "Rh", "Rh", "Rh", "Rh", "O"], "cell": [[7.5994, 0.0, 0.0], [0.0, 8.496387, 0.0], [1.89985, 0.849639, 19.427952]], "positions": [[7.591917, 0.858439, 14.999315], [1.946192, 2.648401, 16.183022], [7.637376, 4.352703, 16.84516], [7.640568, 1.804008, 17.726832], [1.947943, 3.52623, 18.606294], [9.543746, 0.968947, 19.434909], [1.943023, 1.802147, 0.829634], [3.846839, 3.532289, 1.716795], [3.859687, 0.961428, 2.620227], [1.95667, 2.692279, 3.242646], [1.905606, 8.543034, 4.419417], [1.869114, 2.429479, 13.833201], [3.77456, 4.177164, 13.220012], [7.567916, 1.618288, 12.315387], [1.869181, 3.336972, 11.427276], [1.860712, 0.762928, 10.650462], [7.567293, 2.46207, 9.776952], [1.882678, 4.171342, 8.913685], [1.863859, 1.577392, 8.116776], [3.769025, 3.308973, 7.209688], [7.571971, 0.772885, 6.276104], [1.883083, 2.479661, 5.631419], [1.895522, 5.107057, 14.998664], [3.847538, 6.905025, 16.183998], [1.933532, 8.604379, 16.855414], [1.944067, 6.045479, 17.709407], [3.845641, 7.785038, 18.616643], [3.854578, 5.22083, 19.405312], [3.865616, 6.067946, 0.792009], [5.743053, 7.771202, 1.735681], [5.731821, 5.228016, 2.555675], [3.829301, 6.923369, 3.243548], [3.758501, 4.310212, 4.398406], [3.766274, 6.681672, 13.831489], [5.670865, 8.421806, 13.215342], [1.86784, 5.872599, 12.301921], [3.765971, 7.58531, 11.416209], [3.761083, 5.017521, 10.644571], [1.848099, 6.72134, 9.765601], [3.752722, 8.409132, 8.888103], [3.742455, 5.854865, 8.116158], [5.642698, 7.611868, 7.200877], [1.869715, 5.02291, 6.292131], [3.682518, 6.761232, 5.633112], [3.796663, 0.857494, 14.999667], [5.750081, 2.648985, 16.186592], [3.836675, 4.351454, 16.839395], [3.84209, 1.794041, 17.716958], [5.740759, 3.524888, 18.617693], [5.746818, 0.970775, 19.440672], [5.74549, 1.805232, 0.83032], [7.666377, 3.53045, 1.686511], [7.621134, 0.971943, 2.615515], [5.756662, 2.748079, 3.216204], [5.698036, 8.344686, 4.44428], [5.6631, 2.434789, 13.833007], [7.574716, 4.174017, 13.224189], [3.769426, 1.621536, 12.301255], [5.665003, 3.339107, 11.420171], [5.660743, 0.765871, 10.648261], [3.768098, 2.465511, 9.754494], [5.652801, 4.167471, 8.884221], [5.662716, 1.612005, 8.115374], [7.658278, 3.265058, 7.310586], [3.667563, 0.737043, 6.335826], [5.46407, 2.186178, 5.495532], [5.693006, 5.105541, 14.995099], [7.653725, 6.904467, 16.181804], [5.739649, 8.602251, 16.850494], [5.743301, 6.043396, 17.701677], [7.653464, 7.7849, 18.608912], [7.647923, 5.216782, 19.412342], [7.645689, 6.058053, 0.817612], [1.943744, 7.78638, 1.728597], [1.97313, 5.216019, 2.524021], [7.669711, 6.951468, 3.245945], [7.785534, 4.424727, 4.198198], [7.56591, 6.681993, 13.831918], [1.874352, 8.420951, 13.221518], [5.672367, 5.870075, 12.30173], [7.55795, 7.590727, 11.419316], [7.563317, 5.013285, 10.642379], [5.662615, 6.716812, 9.752067], [7.544262, 8.417456, 8.876915], [7.55114, 5.837076, 8.101605], [1.816729, 7.54257, 7.232122], [5.521045, 5.174138, 6.336634], [7.551977, 6.725796, 5.640235], [6.673122, 3.747187, 5.679241]]}}, {"cell": "Σ5(210) tilt boundary with one O", "site": "interstitial, 4 neighbours at 1.98–2.11 Å and the next at 2.83", "energy_from_the_grain_eV": -1.065, "k_mesh": [4, 4, 2], "energy_eV": -565098.0275426537, "stress_GPa": [[1.7607, 0.0004, 0.0086], [0.0004, 1.784, 0.1961], [0.0086, 0.1961, -2.4417]], "total_site_moment_bohr_magnetons": 0.0, "start_made_by": "relaxation in the learned potential PET-OMat", "start_angstrom": {"symbols": ["Rh", "Rh", "Rh", "Rh", "Rh", "Rh", "Rh", "Rh", "Rh", "Rh", "Rh", "Rh", "Rh", "Rh", "Rh", "Rh", "Rh", "Rh", "Rh", "Rh", "Rh", "Rh", "Rh", "Rh", "Rh", "Rh", "Rh", "Rh", "Rh", "Rh", "Rh", "Rh", "Rh", "Rh", "Rh", "Rh", "Rh", "Rh", "Rh", "Rh", "Rh", "Rh", "Rh", "Rh", "Rh", "Rh", "Rh", "Rh", "Rh", "Rh", "Rh", "Rh", "Rh", "Rh", "Rh", "Rh", "Rh", "Rh", "Rh", "Rh", "Rh", "Rh", "Rh", "Rh", "Rh", "Rh", "Rh", "Rh", "Rh", "Rh", "Rh", "Rh", "Rh", "Rh", "Rh", "Rh", "Rh", "Rh", "Rh", "Rh", "Rh", "Rh", "Rh", "Rh", "Rh", "Rh", "Rh", "Rh", "O"], "cell": [[7.5994, 0.0, 0.0], [0.0, 8.496387, 0.0], [1.89985, 0.849639, 19.427952]], "positions": [[7.595607, 0.849172, 15.009828], [1.859492, 2.525254, 16.201931], [7.596291, 4.274794, 16.889757], [7.597394, 1.71327, 17.76053], [1.893667, 3.440645, 18.647355], [9.495618, 0.880227, 19.46086], [1.897636, 1.714386, 0.847472], [3.796394, 3.44498, 1.758885], [3.79569, 0.885152, 2.622092], [1.897675, 2.607059, 3.270718], [1.896004, 8.52621, 4.450121], [1.862994, 2.485242, 13.812746], [3.795888, 4.21314, 13.039933], [7.595775, 1.693852, 12.238824], [1.893697, 3.417028, 11.370992], [1.893596, 0.843939, 10.59759], [7.595407, 2.548292, 9.718793], [1.898464, 4.244417, 8.833891], [1.899139, 1.672261, 8.063173], [3.796629, 3.396996, 7.175505], [7.596292, 0.85364, 6.263148], [1.895209, 2.570014, 5.633751], [1.91903, 5.177337, 15.012599], [3.797115, 6.848611, 16.210509], [1.886852, 8.518217, 16.873712], [1.887837, 5.98539, 17.764297], [3.797397, 7.69229, 18.652498], [3.797802, 5.133044, 19.48268], [3.795279, 5.968122, 0.859763], [5.698071, 7.696356, 1.751285], [5.697374, 5.133345, 2.624898], [3.801067, 6.865716, 3.271182], [3.799478, 4.269709, 4.455254], [3.79679, 6.816962, 13.805504], [5.708753, 8.484278, 13.175582], [1.887716, 5.964645, 12.236905], [3.795738, 7.666598, 11.359007], [3.795891, 5.098721, 10.58458], [1.898288, 6.795332, 9.709945], [3.79605, 8.493929, 8.830089], [3.796011, 5.925288, 8.045689], [5.697388, 7.646304, 7.174059], [1.895021, 5.101213, 6.262131], [3.796218, 6.816348, 5.627835], [3.795968, 0.822382, 15.002261], [5.734687, 2.525634, 16.202546], [3.797269, 4.253285, 17.019254], [3.797419, 1.693032, 17.722384], [5.701359, 3.440732, 18.647321], [5.699021, 0.88017, 19.46083], [5.697414, 1.720757, 0.849165], [7.599127, 3.44536, 1.75872], [7.599957, 0.884298, 2.622568], [5.697848, 2.608823, 3.270611], [5.697451, 8.527364, 4.446893], [5.72893, 2.48643, 13.813265], [7.595314, 4.24004, 13.171239], [3.796556, 1.666463, 12.274368], [5.697719, 3.416917, 11.371127], [5.698032, 0.843842, 10.597283], [3.79574, 2.541765, 9.720157], [5.694007, 4.244361, 8.83407], [5.693016, 1.67204, 8.06325], [7.596172, 3.396442, 7.178607], [3.795833, 0.853392, 6.260451], [5.696899, 2.568329, 5.634788], [5.672525, 5.177959, 15.011666], [7.596858, 6.789612, 16.200986], [5.707463, 8.5182, 16.873888], [5.707284, 5.985862, 17.764214], [7.597269, 7.681612, 18.637971], [7.597443, 5.129388, 19.473522], [7.599576, 5.968429, 0.860093], [1.897637, 7.692714, 1.757003], [1.898431, 5.138859, 2.654787], [7.594041, 6.863199, 3.27288], [7.593656, 4.271288, 4.452572], [7.59588, 6.756843, 13.814886], [1.884, 8.483775, 13.17559], [5.704902, 5.964663, 12.236983], [7.595466, 7.658482, 11.375577], [7.59551, 5.092017, 10.591976], [5.693399, 6.795351, 9.709674], [7.595938, 8.496043, 8.834244], [7.596002, 5.921638, 8.063162], [1.895726, 7.64611, 7.173944], [5.697402, 5.101009, 6.262053], [7.595555, 6.816908, 5.6334], [3.792531, 4.241333, 15.02832]]}, "relaxed_by_dft_angstrom": {"symbols": ["Rh", "Rh", "Rh", "Rh", "Rh", "Rh", "Rh", "Rh", "Rh", "Rh", "Rh", "Rh", "Rh", "Rh", "Rh", "Rh", "Rh", "Rh", "Rh", "Rh", "Rh", "Rh", "Rh", "Rh", "Rh", "Rh", "Rh", "Rh", "Rh", "Rh", "Rh", "Rh", "Rh", "Rh", "Rh", "Rh", "Rh", "Rh", "Rh", "Rh", "Rh", "Rh", "Rh", "Rh", "Rh", "Rh", "Rh", "Rh", "Rh", "Rh", "Rh", "Rh", "Rh", "Rh", "Rh", "Rh", "Rh", "Rh", "Rh", "Rh", "Rh", "Rh", "Rh", "Rh", "Rh", "Rh", "Rh", "Rh", "Rh", "Rh", "Rh", "Rh", "Rh", "Rh", "Rh", "Rh", "Rh", "Rh", "Rh", "Rh", "Rh", "Rh", "Rh", "Rh", "Rh", "Rh", "Rh", "Rh", "O"], "cell": [[7.5994, 0.0, 0.0], [0.0, 8.496387, 0.0], [1.89985, 0.849639, 19.427952]], "positions": [[7.596374, 0.845342, 15.008914], [1.860795, 2.527495, 16.196657], [7.596869, 4.267988, 16.901806], [7.596557, 1.716567, 17.760479], [1.887976, 3.436189, 18.648673], [9.495239, 0.875444, 19.462271], [1.897172, 1.711401, 0.847369], [3.79217, 3.445239, 1.760345], [3.795712, 0.884595, 2.623612], [1.896907, 2.608228, 3.271842], [1.896381, 8.523429, 4.449801], [1.864367, 2.48666, 13.817848], [3.796866, 4.205978, 13.046585], [7.596056, 1.696554, 12.241452], [1.889353, 3.409953, 11.369004], [1.893326, 0.837872, 10.5971], [7.59631, 2.544206, 9.716611], [1.901251, 4.241071, 8.831048], [1.898228, 1.666695, 8.062735], [3.796798, 3.394628, 7.174108], [7.5964, 0.850781, 6.259284], [1.895647, 2.564101, 5.634091], [1.924235, 5.25544, 15.013907], [3.797053, 6.856665, 16.217679], [1.886183, 8.519591, 16.871574], [1.887832, 5.981797, 17.763108], [3.79687, 7.688884, 18.654136], [3.797124, 5.124502, 19.475023], [3.793405, 5.964109, 0.862924], [5.697637, 7.693994, 1.748706], [5.695801, 5.132879, 2.623941], [3.800421, 6.870989, 3.272152], [3.800367, 4.267803, 4.453126], [3.796135, 6.832603, 13.804092], [5.708694, 8.485362, 13.175475], [1.888926, 5.959672, 12.243783], [3.796268, 7.660903, 11.355782], [3.79601, 5.089363, 10.592329], [1.898896, 6.790819, 9.706876], [3.796315, 8.489668, 8.829933], [3.795922, 5.921929, 8.047921], [5.696674, 7.645508, 7.17023], [1.895595, 5.096126, 6.257266], [3.797067, 6.808017, 5.625603], [3.796374, 0.821923, 15.003176], [5.732484, 2.527976, 16.196773], [3.796439, 4.244995, 17.01583], [3.796936, 1.689278, 17.728208], [5.706138, 3.435987, 18.648282], [5.698197, 0.87515, 19.462293], [5.696843, 1.71756, 0.851517], [7.601754, 3.4457, 1.760691], [7.598542, 0.882492, 2.625245], [5.697836, 2.608931, 3.270406], [5.697438, 8.525554, 4.448492], [5.728347, 2.486667, 13.818026], [7.596101, 4.237295, 13.159833], [3.79647, 1.663392, 12.270324], [5.703173, 3.409904, 11.369057], [5.699081, 0.837756, 10.596576], [3.796225, 2.538218, 9.719589], [5.691662, 4.241365, 8.831674], [5.69487, 1.667231, 8.063794], [7.596035, 3.39405, 7.17797], [3.796373, 0.848203, 6.254725], [5.697294, 2.563441, 5.634482], [5.668543, 5.25584, 15.014767], [7.596843, 6.788922, 16.205794], [5.707658, 8.519627, 16.871316], [5.706178, 5.98155, 17.762557], [7.596705, 7.681557, 18.635111], [7.59656, 5.130532, 19.479493], [7.600302, 5.964608, 0.863464], [1.896499, 7.692314, 1.75431], [1.898902, 5.140852, 2.657301], [7.593962, 6.864527, 3.274922], [7.59304, 4.271828, 4.449094], [7.595586, 6.761914, 13.812623], [1.883875, 8.485227, 13.175123], [5.703365, 5.959829, 12.243495], [7.595804, 7.656906, 11.37769], [7.595948, 5.092624, 10.590781], [5.693653, 6.790743, 9.706611], [7.596415, 8.489787, 8.833725], [7.596571, 5.916653, 8.064163], [1.896005, 7.644132, 7.170301], [5.697185, 5.096294, 6.259349], [7.595168, 6.813735, 5.634354], [3.796391, 4.280773, 15.027944]]}}, {"cell": "Σ5(210) tilt boundary with one O", "site": "in place of one Rh, 1.1 Å from site 1, with like sites only 2.37 Å apart, 4 neighbours at 1.97–2.37 Å and the next at 2.91", "energy_from_the_grain_eV": -0.946, "k_mesh": [4, 4, 2], "energy_eV": -558682.6286716075, "stress_GPa": [[3.0077, -0.1608, -0.1946], [-0.1608, 3.4425, -0.3511], [-0.1946, -0.3511, 1.5024]], "total_site_moment_bohr_magnetons": 0.0, "start_made_by": "relaxation in the learned potential PET-OMat", "start_angstrom": {"symbols": ["Rh", "Rh", "Rh", "Rh", "Rh", "Rh", "Rh", "Rh", "Rh", "Rh", "Rh", "Rh", "Rh", "Rh", "Rh", "Rh", "Rh", "Rh", "Rh", "Rh", "Rh", "Rh", "Rh", "Rh", "Rh", "Rh", "Rh", "Rh", "Rh", "Rh", "Rh", "Rh", "Rh", "Rh", "Rh", "Rh", "Rh", "Rh", "Rh", "Rh", "Rh", "Rh", "Rh", "Rh", "Rh", "Rh", "Rh", "Rh", "Rh", "Rh", "Rh", "Rh", "Rh", "Rh", "Rh", "O", "Rh", "Rh", "Rh", "Rh", "Rh", "Rh", "Rh", "Rh", "Rh", "Rh", "Rh", "Rh", "Rh", "Rh", "Rh", "Rh", "Rh", "Rh", "Rh", "Rh", "Rh", "Rh", "Rh", "Rh", "Rh", "Rh", "Rh", "Rh", "Rh", "Rh", "Rh", "Rh"], "cell": [[7.5994, 0.0, 0.0], [0.0, 8.496387, 0.0], [1.89985, 0.849639, 19.427952]], "positions": [[7.609405, 0.832528, 14.993808], [1.916924, 2.635858, 16.177787], [7.627219, 4.333145, 16.825478], [7.583724, 1.783222, 17.655153], [1.919884, 3.49931, 18.615484], [9.528551, 0.943706, 19.420518], [1.927574, 1.77622, 0.808097], [3.821151, 3.478289, 1.693754], [3.819523, 0.925776, 2.586567], [1.926846, 2.661221, 3.247876], [1.910014, 8.520419, 4.432564], [1.838191, 2.439947, 13.808898], [3.856448, 4.123149, 13.327326], [7.53659, 1.63919, 12.331027], [1.885597, 3.355548, 11.402064], [1.899621, 0.788646, 10.635953], [7.595229, 2.486375, 9.75472], [1.900606, 4.180435, 8.862168], [1.898691, 1.618873, 8.082492], [3.800194, 3.337501, 7.194146], [7.6003, 0.798461, 6.281861], [1.900773, 2.507185, 5.626067], [1.900792, 5.109011, 15.009159], [3.814212, 6.890185, 16.185805], [1.919204, 8.586425, 16.846392], [1.918703, 6.025339, 17.714025], [3.820979, 7.756013, 18.612381], [3.823451, 5.181696, 19.424369], [3.819748, 6.021003, 0.829357], [5.724807, 7.742998, 1.723139], [5.715597, 5.172264, 2.594857], [3.818578, 6.915347, 3.256304], [3.813868, 4.269552, 4.426897], [3.791314, 6.702919, 13.821327], [5.715795, 8.408758, 13.181834], [1.91453, 5.852085, 12.303482], [3.788708, 7.600119, 11.409618], [3.799524, 5.016925, 10.650725], [1.900908, 6.724748, 9.740401], [3.78685, 8.435131, 8.870214], [3.799387, 5.860764, 8.086869], [5.698763, 7.591936, 7.195513], [1.90221, 5.047852, 6.273389], [3.801834, 6.750533, 5.632326], [3.746412, 0.841102, 14.946204], [5.789663, 2.683696, 15.901315], [3.812574, 4.336509, 16.851161], [3.844452, 1.788144, 17.667494], [5.7246, 3.47187, 18.525486], [5.720706, 0.941164, 19.411469], [5.714797, 1.772786, 0.805582], [7.617519, 3.490814, 1.731429], [7.620012, 0.931213, 2.593549], [5.712382, 2.658585, 3.24976], [5.712496, 8.521608, 4.433069], [4.684689, 2.509478, 14.28241], [7.581629, 4.17312, 13.223978], [3.821149, 1.63754, 12.292881], [5.710438, 3.347585, 11.437665], [5.70164, 0.784849, 10.646969], [3.801842, 2.483438, 9.759042], [5.69672, 4.178259, 8.877358], [5.700783, 1.613963, 8.092573], [7.602076, 3.340655, 7.187897], [3.801324, 0.798928, 6.276671], [5.69901, 2.504394, 5.629014], [5.723003, 5.243842, 15.041339], [7.623566, 6.876412, 16.184075], [5.723195, 8.588011, 16.830012], [5.716731, 6.026427, 17.717393], [7.619839, 7.757026, 18.610238], [7.617612, 5.182602, 19.421945], [7.616011, 6.022753, 0.827766], [1.917474, 7.742057, 1.725264], [1.922198, 5.172218, 2.591842], [7.61954, 6.912666, 3.256871], [7.60798, 4.266358, 4.438073], [7.610313, 6.702633, 13.817087], [1.872392, 8.421426, 13.192418], [5.698885, 5.872002, 12.29086], [7.59771, 7.599277, 11.402657], [7.598523, 5.022581, 10.638683], [5.694304, 6.727079, 9.742781], [7.60735, 8.433875, 8.869532], [7.598744, 5.862161, 8.089485], [1.900461, 7.587564, 7.189437], [5.700394, 5.041259, 6.302835], [7.597552, 6.750899, 5.631276]]}, "relaxed_by_dft_angstrom": {"symbols": ["Rh", "Rh", "Rh", "Rh", "Rh", "Rh", "Rh", "Rh", "Rh", "Rh", "Rh", "Rh", "Rh", "Rh", "Rh", "Rh", "Rh", "Rh", "Rh", "Rh", "Rh", "Rh", "Rh", "Rh", "Rh", "Rh", "Rh", "Rh", "Rh", "Rh", "Rh", "Rh", "Rh", "Rh", "Rh", "Rh", "Rh", "Rh", "Rh", "Rh", "Rh", "Rh", "Rh", "Rh", "Rh", "Rh", "Rh", "Rh", "Rh", "Rh", "Rh", "Rh", "Rh", "Rh", "Rh", "O", "Rh", "Rh", "Rh", "Rh", "Rh", "Rh", "Rh", "Rh", "Rh", "Rh", "Rh", "Rh", "Rh", "Rh", "Rh", "Rh", "Rh", "Rh", "Rh", "Rh", "Rh", "Rh", "Rh", "Rh", "Rh", "Rh", "Rh", "Rh", "Rh", "Rh", "Rh", "Rh"], "cell": [[7.5994, 0.0, 0.0], [0.0, 8.496387, 0.0], [1.89985, 0.849639, 19.427952]], "positions": [[7.604214, 0.83264, 14.99488], [1.92173, 2.65005, 16.177086], [7.635165, 4.348067, 16.836695], [7.587081, 1.785736, 17.65126], [1.92376, 3.506967, 18.613701], [9.524504, 0.950914, 19.423294], [1.929656, 1.781557, 0.807459], [3.8216, 3.488827, 1.698355], [3.820698, 0.930294, 2.585744], [1.927161, 2.665367, 3.24791], [1.91018, 8.525478, 4.431055], [1.834384, 2.426624, 13.807672], [3.862106, 4.099134, 13.335694], [7.524828, 1.632656, 12.343605], [1.883911, 3.346415, 11.399537], [1.896159, 0.779509, 10.63484], [7.590107, 2.47926, 9.755756], [1.896721, 4.172269, 8.863238], [1.89752, 1.611712, 8.083245], [3.798369, 3.335669, 7.189653], [7.597422, 0.791355, 6.279381], [1.899956, 2.500976, 5.62346], [1.90105, 5.10275, 15.00024], [3.820808, 6.905318, 16.183104], [1.922993, 8.594324, 16.844233], [1.92327, 6.035231, 17.715075], [3.818948, 7.769835, 18.60982], [3.822603, 5.190436, 19.425391], [3.818668, 6.027502, 0.828208], [5.725731, 7.752784, 1.72462], [5.715852, 5.177458, 2.595334], [3.820868, 6.921541, 3.256486], [3.81368, 4.275254, 4.428333], [3.787622, 6.683964, 13.820092], [5.711785, 8.406937, 13.187347], [1.914154, 5.844215, 12.304871], [3.791117, 7.588445, 11.412057], [3.801565, 5.007459, 10.649196], [1.899269, 6.71507, 9.741282], [3.783742, 8.428967, 8.872387], [3.796692, 5.855432, 8.086796], [5.696666, 7.588343, 7.198331], [1.901101, 5.040443, 6.273405], [3.799919, 6.745745, 5.630791], [3.738474, 0.843369, 14.941662], [5.793729, 2.706081, 15.930557], [3.811948, 4.343244, 16.844024], [3.844537, 1.796812, 17.668569], [5.727424, 3.489844, 18.532038], [5.72127, 0.950236, 19.409933], [5.7156, 1.780288, 0.803206], [7.618831, 3.497524, 1.732317], [7.620994, 0.937035, 2.591596], [5.712282, 2.663294, 3.249209], [5.711485, 8.530669, 4.42464], [4.704409, 2.498326, 14.298459], [7.580727, 4.161414, 13.219732], [3.807736, 1.625426, 12.280886], [5.706265, 3.341589, 11.43481], [5.702528, 0.778811, 10.648999], [3.803302, 2.482042, 9.755605], [5.696227, 4.173446, 8.866886], [5.701454, 1.605512, 8.091257], [7.601363, 3.338159, 7.184737], [3.80315, 0.792928, 6.276985], [5.698636, 2.500789, 5.626852], [5.729738, 5.250152, 15.046028], [7.629649, 6.882601, 16.183347], [5.726155, 8.59509, 16.829387], [5.716903, 6.031028, 17.716676], [7.620613, 7.768129, 18.60953], [7.618716, 5.193414, 19.423548], [7.61654, 6.027545, 0.828754], [1.917749, 7.750328, 1.726853], [1.923226, 5.177029, 2.594374], [7.619906, 6.920492, 3.257848], [7.608964, 4.269844, 4.433426], [7.610173, 6.696561, 13.813264], [1.872968, 8.41352, 13.190507], [5.699984, 5.856184, 12.296125], [7.591943, 7.593487, 11.40398], [7.594771, 5.015336, 10.639455], [5.692665, 6.720094, 9.740529], [7.611474, 8.427399, 8.871767], [7.598934, 5.855746, 8.091491], [1.898235, 7.586182, 7.182673], [5.700291, 5.038268, 6.29497], [7.596203, 6.743243, 5.628625]]}}, {"cell": "clean Σ9(221) tilt boundary", "k_mesh": [4, 4, 2], "energy_eV": -615856.3910071611, "stress_GPa": [[0.2942, -0.0, -0.0], [-0.0, -0.4854, -0.0], [-0.0, -0.0, -0.7075]], "total_site_moment_bohr_magnetons": 0.0, "start_made_by": "relaxation in the learned potential PET-OMat", "start_angstrom": {"symbols": ["Rh", "Rh", "Rh", "Rh", "Rh", "Rh", "Rh", "Rh", "Rh", "Rh", "Rh", "Rh", "Rh", "Rh", "Rh", "Rh", "Rh", "Rh", "Rh", "Rh", "Rh", "Rh", "Rh", "Rh", "Rh", "Rh", "Rh", "Rh", "Rh", "Rh", "Rh", "Rh", "Rh", "Rh", "Rh", "Rh", "Rh", "Rh", "Rh", "Rh", "Rh", "Rh", "Rh", "Rh", "Rh", "Rh", "Rh", "Rh", "Rh", "Rh", "Rh", "Rh", "Rh", "Rh", "Rh", "Rh", "Rh", "Rh", "Rh", "Rh", "Rh", "Rh", "Rh", "Rh", "Rh", "Rh", "Rh", "Rh", "Rh", "Rh", "Rh", "Rh", "Rh", "Rh", "Rh", "Rh", "Rh", "Rh", "Rh", "Rh", "Rh", "Rh", "Rh", "Rh", "Rh", "Rh", "Rh", "Rh", "Rh", "Rh", "Rh", "Rh", "Rh", "Rh", "Rh", "Rh"], "cell": [[8.060381, -0.0, -0.0], [-0.0, 8.060381, -0.0], [0.0, 0.0, 20.782022]], "positions": [[3.3586, 7.579174, 16.051456], [4.701997, 1.852554, 16.621307], [3.3586, 4.03587, 17.299337], [4.701997, 6.291034, 17.965432], [3.3586, 0.482644, 18.555604], [4.701997, 2.700612, 19.188815], [3.3586, 4.92499, 19.835748], [4.701997, 7.198304, 20.455529], [0.671807, 1.362302, 0.320441], [2.015203, 3.58027, 0.953652], [0.671807, 5.832261, 1.543824], [2.015203, 0.027043, 2.209919], [0.671807, 2.21036, 2.887949], [2.015203, 4.54412, 3.4578], [0.671807, 6.694467, 4.010562], [2.015203, 2.664277, 5.107683], [2.015203, 5.428828, 15.498694], [3.3586, 1.398637, 14.401573], [2.015203, 3.548984, 13.848811], [3.3586, 5.882744, 13.27896], [2.015203, 8.066061, 12.600929], [3.3586, 2.260843, 11.934835], [2.015203, 4.512834, 11.344663], [3.3586, 6.730802, 10.711452], [2.015203, 0.8948, 10.064519], [3.3586, 3.168114, 9.444737], [2.015203, 5.392493, 8.797804], [3.3586, 7.61046, 8.164593], [2.015203, 1.80207, 7.574421], [3.3586, 4.057234, 6.908327], [2.015203, 6.240551, 6.230296], [3.3586, 0.51393, 5.660445], [6.045394, 7.579174, 16.051456], [7.388791, 1.852554, 16.621307], [6.045394, 4.03587, 17.299337], [7.388791, 6.291034, 17.965432], [6.045394, 0.482644, 18.555604], [7.388791, 2.700612, 19.188815], [6.045394, 4.92499, 19.835748], [7.388791, 7.198304, 20.455529], [3.3586, 1.362302, 0.320441], [4.701997, 3.58027, 0.953652], [3.3586, 5.832261, 1.543824], [4.701997, 0.027043, 2.209919], [3.3586, 2.21036, 2.887949], [4.701997, 4.54412, 3.4578], [3.3586, 6.694467, 4.010562], [4.701997, 2.664277, 5.107683], [4.701997, 5.428828, 15.498694], [6.045394, 1.398637, 14.401573], [4.701997, 3.548984, 13.848811], [6.045394, 5.882744, 13.27896], [4.701997, 8.066061, 12.600929], [6.045394, 2.260843, 11.934835], [4.701997, 4.512834, 11.344663], [6.045394, 6.730802, 10.711452], [4.701997, 0.8948, 10.064519], [6.045394, 3.168114, 9.444737], [4.701997, 5.392493, 8.797804], [6.045394, 7.61046, 8.164593], [4.701997, 1.80207, 7.574421], [6.045394, 4.057234, 6.908327], [4.701997, 6.240551, 6.230296], [6.045394, 0.51393, 5.660445], [0.671807, 7.579174, 16.051456], [2.015203, 1.852554, 16.621307], [0.671807, 4.03587, 17.299337], [2.015203, 6.291034, 17.965432], [0.671807, 0.482644, 18.555604], [2.015203, 2.700612, 19.188815], [0.671807, 4.92499, 19.835748], [2.015203, 7.198304, 20.455529], [6.045394, 1.362302, 0.320441], [7.388791, 3.58027, 0.953652], [6.045394, 5.832261, 1.543824], [7.388791, 0.027043, 2.209919], [6.045394, 2.21036, 2.887949], [7.388791, 4.54412, 3.4578], [6.045394, 6.694467, 4.010562], [7.388791, 2.664277, 5.107683], [7.388791, 5.428828, 15.498694], [0.671807, 1.398637, 14.401573], [7.388791, 3.548984, 13.848811], [0.671807, 5.882744, 13.27896], [7.388791, 8.066061, 12.600929], [0.671807, 2.260843, 11.934835], [7.388791, 4.512834, 11.344663], [0.671807, 6.730802, 10.711452], [7.388791, 0.8948, 10.064519], [0.671807, 3.168114, 9.444737], [7.388791, 5.392493, 8.797804], [0.671807, 7.61046, 8.164593], [7.388791, 1.80207, 7.574421], [0.671807, 4.057234, 6.908327], [7.388791, 6.240551, 6.230296], [0.671807, 0.51393, 5.660445]]}, "relaxed_by_dft_angstrom": {"symbols": ["Rh", "Rh", "Rh", "Rh", "Rh", "Rh", "Rh", "Rh", "Rh", "Rh", "Rh", "Rh", "Rh", "Rh", "Rh", "Rh", "Rh", "Rh", "Rh", "Rh", "Rh", "Rh", "Rh", "Rh", "Rh", "Rh", "Rh", "Rh", "Rh", "Rh", "Rh", "Rh", "Rh", "Rh", "Rh", "Rh", "Rh", "Rh", "Rh", "Rh", "Rh", "Rh", "Rh", "Rh", "Rh", "Rh", "Rh", "Rh", "Rh", "Rh", "Rh", "Rh", "Rh", "Rh", "Rh", "Rh", "Rh", "Rh", "Rh", "Rh", "Rh", "Rh", "Rh", "Rh", "Rh", "Rh", "Rh", "Rh", "Rh", "Rh", "Rh", "Rh", "Rh", "Rh", "Rh", "Rh", "Rh", "Rh", "Rh", "Rh", "Rh", "Rh", "Rh", "Rh", "Rh", "Rh", "Rh", "Rh", "Rh", "Rh", "Rh", "Rh", "Rh", "Rh", "Rh", "Rh"], "cell": [[8.060381, 0.0, 0.0], [0.0, 8.060381, 0.0], [0.0, 0.0, 20.782022]], "positions": [[3.3586, 7.581341, 16.048625], [4.701997, 1.863163, 16.630248], [3.3586, 4.046292, 17.308897], [4.701997, 6.29341, 17.966564], [3.3586, 0.483321, 18.555436], [4.701997, 2.701338, 19.191984], [3.3586, 4.923671, 19.841101], [4.701997, 7.199623, 20.450177], [0.671807, 1.361575, 0.317271], [2.015203, 3.579593, 0.95382], [0.671807, 5.829884, 1.542692], [2.015203, 0.016621, 2.200359], [0.671807, 2.199751, 2.879008], [2.015203, 4.541954, 3.460631], [0.671807, 6.699629, 4.013869], [2.015203, 2.669439, 5.104376], [2.015203, 5.423666, 15.495387], [3.3586, 1.393475, 14.40488], [2.015203, 3.551151, 13.851642], [3.3586, 5.893353, 13.270019], [2.015203, 8.076483, 12.59137], [3.3586, 2.26322, 11.933703], [2.015203, 4.513511, 11.344831], [3.3586, 6.731529, 10.708282], [2.015203, 0.893481, 10.059166], [3.3586, 3.169433, 9.45009], [2.015203, 5.391766, 8.800973], [3.3586, 7.609784, 8.164425], [2.015203, 1.799694, 7.575553], [3.3586, 4.046812, 6.917886], [2.015203, 6.229941, 6.239237], [3.3586, 0.511763, 5.657614], [6.045394, 7.581341, 16.048625], [7.388791, 1.863163, 16.630248], [6.045394, 4.046292, 17.308897], [7.388791, 6.29341, 17.966564], [6.045394, 0.483321, 18.555436], [7.388791, 2.701338, 19.191984], [6.045394, 4.923671, 19.841101], [7.388791, 7.199623, 20.450177], [3.3586, 1.361575, 0.317271], [4.701997, 3.579593, 0.95382], [3.3586, 5.829884, 1.542692], [4.701997, 0.016621, 2.200359], [3.3586, 2.199751, 2.879008], [4.701997, 4.541954, 3.460631], [3.3586, 6.699629, 4.013869], [4.701997, 2.669439, 5.104376], [4.701997, 5.423666, 15.495387], [6.045394, 1.393475, 14.40488], [4.701997, 3.551151, 13.851642], [6.045394, 5.893353, 13.270019], [4.701997, 8.076483, 12.59137], [6.045394, 2.26322, 11.933703], [4.701997, 4.513511, 11.344831], [6.045394, 6.731529, 10.708282], [4.701997, 0.893481, 10.059166], [6.045394, 3.169433, 9.45009], [4.701997, 5.391766, 8.800973], [6.045394, 7.609784, 8.164425], [4.701997, 1.799694, 7.575553], [6.045394, 4.046812, 6.917886], [4.701997, 6.229941, 6.239237], [6.045394, 0.511763, 5.657614], [0.671807, 7.581341, 16.048625], [2.015203, 1.863163, 16.630248], [0.671807, 4.046292, 17.308897], [2.015203, 6.29341, 17.966564], [0.671807, 0.483321, 18.555436], [2.015203, 2.701338, 19.191984], [0.671807, 4.923671, 19.841101], [2.015203, 7.199623, 20.450177], [6.045394, 1.361575, 0.317271], [7.388791, 3.579593, 0.95382], [6.045394, 5.829884, 1.542692], [7.388791, 0.016621, 2.200359], [6.045394, 2.199751, 2.879008], [7.388791, 4.541954, 3.460631], [6.045394, 6.699629, 4.013869], [7.388791, 2.669439, 5.104376], [7.388791, 5.423666, 15.495387], [0.671807, 1.393475, 14.40488], [7.388791, 3.551151, 13.851642], [0.671807, 5.893353, 13.270019], [7.388791, 8.076483, 12.59137], [0.671807, 2.26322, 11.933703], [7.388791, 4.513511, 11.344831], [0.671807, 6.731529, 10.708282], [7.388791, 0.893481, 10.059166], [0.671807, 3.169433, 9.45009], [7.388791, 5.391766, 8.800973], [0.671807, 7.609784, 8.164425], [7.388791, 1.799694, 7.575553], [0.671807, 4.046812, 6.917886], [7.388791, 6.229941, 6.239237], [0.671807, 0.511763, 5.657614]]}}, {"cell": "Σ9(221) tilt boundary with one O", "site": "interstitial, with like sites only 2.69 Å apart, 5 neighbours at 2.03–2.08 Å and the next at 3.01", "energy_from_the_grain_eV": -0.928, "k_mesh": [4, 4, 2], "energy_eV": -616422.3173759137, "stress_GPa": [[-0.7761, -0.0, -0.0], [-0.0, -2.08, 0.1112], [-0.0, 0.1112, -2.3642]], "total_site_moment_bohr_magnetons": 0.0, "start_made_by": "relaxation in the learned potential PET-OMat", "start_angstrom": {"symbols": ["Rh", "Rh", "Rh", "Rh", "Rh", "Rh", "Rh", "Rh", "Rh", "Rh", "Rh", "Rh", "Rh", "Rh", "Rh", "Rh", "Rh", "Rh", "Rh", "Rh", "Rh", "Rh", "Rh", "Rh", "Rh", "Rh", "Rh", "Rh", "Rh", "Rh", "Rh", "Rh", "Rh", "Rh", "Rh", "Rh", "Rh", "Rh", "Rh", "Rh", "Rh", "Rh", "Rh", "Rh", "Rh", "Rh", "Rh", "Rh", "Rh", "Rh", "Rh", "Rh", "Rh", "Rh", "Rh", "Rh", "Rh", "Rh", "Rh", "Rh", "Rh", "Rh", "Rh", "Rh", "Rh", "Rh", "Rh", "Rh", "Rh", "Rh", "Rh", "Rh", "Rh", "Rh", "Rh", "Rh", "Rh", "Rh", "Rh", "Rh", "Rh", "Rh", "Rh", "Rh", "Rh", "Rh", "Rh", "Rh", "Rh", "Rh", "Rh", "Rh", "Rh", "Rh", "Rh", "Rh", "O"], "cell": [[8.060381, 0.0, 0.0], [0.0, 8.060381, 0.0], [0.0, 0.0, 20.782022]], "positions": [[3.355899, 7.593849, 16.051381], [4.699841, 1.882033, 16.625565], [3.355899, 4.062746, 17.30358], [4.699514, 6.310686, 17.962115], [3.355899, 0.502408, 18.546239], [4.698337, 2.718513, 19.181174], [3.355899, 4.942003, 19.828788], [4.699035, 7.215319, 20.440099], [0.669604, 1.382099, 0.29662], [2.014784, 3.602336, 0.936921], [0.671224, 5.851775, 1.525243], [2.01269, 0.032407, 2.187173], [0.69092, 2.221718, 2.824206], [2.018871, 4.554307, 3.454256], [0.674703, 6.745014, 4.001046], [2.026924, 2.634395, 5.089245], [2.013465, 5.441651, 15.496604], [3.355899, 1.394483, 14.412894], [2.012192, 3.551832, 13.874368], [3.355899, 5.88828, 13.27472], [2.013739, 8.071353, 12.607188], [3.355899, 2.2649, 11.958748], [2.012017, 4.507514, 11.363174], [3.355899, 6.718425, 10.713445], [2.016553, 0.893801, 10.089677], [3.355899, 3.162396, 9.477192], [2.011542, 5.37658, 8.8145], [3.355899, 7.6115, 8.196343], [2.016438, 1.79946, 7.60296], [3.355899, 4.028078, 6.91925], [2.030889, 6.228506, 6.244991], [3.355899, 0.482776, 5.701085], [6.042696, 7.592247, 16.050385], [7.386089, 1.882479, 16.620977], [6.042332, 4.063729, 17.303505], [7.386089, 6.310039, 17.963474], [6.041785, 0.49923, 18.547072], [7.386089, 2.713949, 19.170201], [6.042693, 4.938485, 19.829924], [7.386089, 7.217414, 20.439991], [3.355899, 1.376012, 0.306396], [4.697013, 3.602336, 0.936921], [3.355899, 5.850145, 1.529446], [4.699108, 0.032407, 2.187173], [3.355899, 2.225645, 2.850475], [4.692926, 4.554307, 3.454256], [3.355899, 6.718286, 4.005408], [4.684874, 2.634395, 5.089245], [4.698333, 5.441651, 15.496604], [6.042397, 1.391454, 14.410961], [4.699606, 3.551832, 13.874368], [6.042564, 5.888456, 13.279109], [4.698059, 8.071353, 12.607188], [6.04207, 2.260147, 11.957094], [4.69978, 4.507514, 11.363174], [6.037765, 6.726659, 10.72931], [4.695245, 0.893801, 10.089677], [6.042622, 3.162597, 9.470338], [4.700256, 5.37658, 8.8145], [6.0324, 7.605281, 8.207009], [4.69536, 1.79946, 7.60296], [5.995423, 4.018239, 6.956071], [4.680909, 6.228506, 6.244991], [6.013167, 0.484208, 5.714194], [0.669102, 7.592247, 16.050385], [2.011956, 1.882033, 16.625565], [0.669466, 4.063729, 17.303505], [2.012284, 6.310686, 17.962115], [0.670013, 0.49923, 18.547072], [2.013461, 2.718513, 19.181174], [0.669105, 4.938485, 19.829924], [2.012763, 7.215319, 20.440099], [6.042194, 1.382099, 0.29662], [7.386089, 3.601452, 0.935537], [6.040574, 5.851775, 1.525243], [7.386089, 0.036436, 2.183921], [6.020877, 2.221718, 2.824206], [7.386089, 4.554581, 3.396377], [6.037095, 6.745014, 4.001046], [7.386089, 2.488803, 5.012339], [7.386089, 5.440632, 15.498102], [0.669401, 1.391454, 14.410961], [7.386089, 3.551375, 13.875289], [0.669234, 5.888456, 13.279109], [7.386089, 8.071691, 12.604132], [0.669727, 2.260147, 11.957094], [7.386089, 4.504201, 11.36488], [0.674033, 6.726659, 10.72931], [7.386089, 0.893682, 10.086993], [0.669176, 3.162597, 9.470338], [7.386089, 5.388991, 8.853691], [0.679397, 7.605281, 8.207009], [7.386089, 1.771506, 7.612853], [0.716375, 4.018239, 6.956071], [7.386089, 6.353019, 6.300842], [0.698631, 0.484208, 5.714194], [7.386089, 4.489517, 5.472254]]}, "relaxed_by_dft_angstrom": {"symbols": ["Rh", "Rh", "Rh", "Rh", "Rh", "Rh", "Rh", "Rh", "Rh", "Rh", "Rh", "Rh", "Rh", "Rh", "Rh", "Rh", "Rh", "Rh", "Rh", "Rh", "Rh", "Rh", "Rh", "Rh", "Rh", "Rh", "Rh", "Rh", "Rh", "Rh", "Rh", "Rh", "Rh", "Rh", "Rh", "Rh", "Rh", "Rh", "Rh", "Rh", "Rh", "Rh", "Rh", "Rh", "Rh", "Rh", "Rh", "Rh", "Rh", "Rh", "Rh", "Rh", "Rh", "Rh", "Rh", "Rh", "Rh", "Rh", "Rh", "Rh", "Rh", "Rh", "Rh", "Rh", "Rh", "Rh", "Rh", "Rh", "Rh", "Rh", "Rh", "Rh", "Rh", "Rh", "Rh", "Rh", "Rh", "Rh", "Rh", "Rh", "Rh", "Rh", "Rh", "Rh", "Rh", "Rh", "Rh", "Rh", "Rh", "Rh", "Rh", "Rh", "Rh", "Rh", "Rh", "Rh", "O"], "cell": [[8.060381, 0.0, 0.0], [0.0, 8.060381, 0.0], [0.0, 0.0, 20.782022]], "positions": [[3.355899, 7.593433, 16.050651], [4.699272, 1.881028, 16.624143], [3.355899, 4.060264, 17.303113], [4.699701, 6.310895, 17.960937], [3.355899, 0.500241, 18.54633], [4.698538, 2.717146, 19.180706], [3.355899, 4.94104, 19.82629], [4.700143, 7.214814, 20.438636], [0.669247, 1.381819, 0.298786], [2.012719, 3.602597, 0.934897], [0.671644, 5.856285, 1.521487], [2.01241, 0.034441, 2.185736], [0.687692, 2.224664, 2.830617], [2.023155, 4.549346, 3.446385], [0.681965, 6.745863, 3.995638], [2.031614, 2.63123, 5.089479], [2.01291, 5.440194, 15.496972], [3.355899, 1.396647, 14.41281], [2.012024, 3.55342, 13.871287], [3.355899, 5.887458, 13.276557], [2.013894, 8.069017, 12.611686], [3.355899, 2.265851, 11.96036], [2.01297, 4.506567, 11.362138], [3.355899, 6.717124, 10.714246], [2.014865, 0.89855, 10.094991], [3.355899, 3.160862, 9.473298], [2.014051, 5.375448, 8.815808], [3.355899, 7.621038, 8.206491], [2.014401, 1.798503, 7.602354], [3.355899, 4.029563, 6.919176], [2.033411, 6.234981, 6.249125], [3.355899, 0.474538, 5.698688], [6.042132, 7.591095, 16.048186], [7.386089, 1.883824, 16.617841], [6.041657, 4.06262, 17.301823], [7.386089, 6.311032, 17.962695], [6.04145, 0.4984, 18.546737], [7.386089, 2.710694, 19.168857], [6.043194, 4.936813, 19.826255], [7.386089, 7.217247, 20.438851], [3.355899, 1.373561, 0.309344], [4.699079, 3.602597, 0.934897], [3.355899, 5.852631, 1.523111], [4.699388, 0.034441, 2.185736], [3.355899, 2.229865, 2.842883], [4.688642, 4.549346, 3.446385], [3.355899, 6.708733, 4.002691], [4.680183, 2.63123, 5.089479], [4.698888, 5.440194, 15.496972], [6.041754, 1.393563, 14.412182], [4.699773, 3.55342, 13.871287], [6.042873, 5.887145, 13.279638], [4.697904, 8.069017, 12.611686], [6.040695, 2.261141, 11.959045], [4.698827, 4.506567, 11.362138], [6.038023, 6.727927, 10.731327], [4.696932, 0.89855, 10.094991], [6.043319, 3.160754, 9.469732], [4.697746, 5.375448, 8.815808], [6.031875, 7.605152, 8.214313], [4.697396, 1.798503, 7.602354], [5.996121, 4.025255, 6.94305], [4.678387, 6.234981, 6.249125], [6.012221, 0.482346, 5.7152], [0.669666, 7.591095, 16.048186], [2.012526, 1.881028, 16.624143], [0.670141, 4.06262, 17.301823], [2.012097, 6.310895, 17.960937], [0.670348, 0.4984, 18.546737], [2.013259, 2.717146, 19.180706], [0.668604, 4.936813, 19.826255], [2.011655, 7.214814, 20.438636], [6.042551, 1.381819, 0.298786], [7.386089, 3.602258, 0.937569], [6.040153, 5.856285, 1.521487], [7.386089, 0.0333, 2.187238], [6.024106, 2.224664, 2.830617], [7.386089, 4.550314, 3.392148], [6.029833, 6.745863, 3.995638], [7.386089, 2.488267, 5.024798], [7.386089, 5.440715, 15.498191], [0.670043, 1.393563, 14.412182], [7.386089, 3.552207, 13.875143], [0.668925, 5.887145, 13.279638], [7.386089, 8.068168, 12.609704], [0.671103, 2.261141, 11.959045], [7.386089, 4.503026, 11.366158], [0.673775, 6.727927, 10.731327], [7.386089, 0.893606, 10.090786], [0.668478, 3.160754, 9.469732], [7.386089, 5.38444, 8.860395], [0.679923, 7.605152, 8.214313], [7.386089, 1.764805, 7.618783], [0.715677, 4.025255, 6.94305], [7.386089, 6.356455, 6.306029], [0.699576, 0.482346, 5.7152], [7.386089, 4.504515, 5.471615]]}}, {"cell": "Σ9(221) tilt boundary with one O", "site": "interstitial, with like sites only 2.69 Å apart, 5 neighbours at 2.04–2.15 Å and the next at 2.85", "energy_from_the_grain_eV": -0.927, "k_mesh": [4, 4, 2], "energy_eV": -616422.3109856813, "stress_GPa": [[-0.5894, -0.0, -0.0], [-0.0, -2.0067, 0.0795], [-0.0, 0.0795, -2.5131]], "total_site_moment_bohr_magnetons": 0.0, "start_made_by": "relaxation in the learned potential PET-OMat", "start_angstrom": {"symbols": ["Rh", "Rh", "Rh", "Rh", "Rh", "Rh", "Rh", "Rh", "Rh", "Rh", "Rh", "Rh", "Rh", "Rh", "Rh", "Rh", "Rh", "Rh", "Rh", "Rh", "Rh", "Rh", "Rh", "Rh", "Rh", "Rh", "Rh", "Rh", "Rh", "Rh", "Rh", "Rh", "Rh", "Rh", "Rh", "Rh", "Rh", "Rh", "Rh", "Rh", "Rh", "Rh", "Rh", "Rh", "Rh", "Rh", "Rh", "Rh", "Rh", "Rh", "Rh", "Rh", "Rh", "Rh", "Rh", "Rh", "Rh", "Rh", "Rh", "Rh", "Rh", "Rh", "Rh", "Rh", "Rh", "Rh", "Rh", "Rh", "Rh", "Rh", "Rh", "Rh", "Rh", "Rh", "Rh", "Rh", "Rh", "Rh", "Rh", "Rh", "Rh", "Rh", "Rh", "Rh", "Rh", "Rh", "Rh", "Rh", "Rh", "Rh", "Rh", "Rh", "Rh", "Rh", "Rh", "Rh", "O"], "cell": [[8.060381, 0.0, 0.0], [0.0, 8.060381, 0.0], [0.0, 0.0, 20.782022]], "positions": [[3.335915, 7.569485, 16.136313], [4.702471, 1.880489, 16.700168], [3.352047, 4.046195, 17.334763], [4.702471, 6.266741, 18.020488], [3.356505, 0.481161, 18.600471], [4.702471, 2.700096, 19.226596], [3.35199, 4.920704, 19.866519], [4.702471, 7.195866, 20.479918], [0.67228, 1.359089, 0.339942], [2.016775, 3.574489, 0.979272], [0.67228, 5.825113, 1.558614], [2.015719, 0.013685, 2.214667], [0.67228, 2.191909, 2.89496], [2.014936, 4.543451, 3.477774], [0.67228, 6.697024, 4.02133], [2.015816, 2.669989, 5.106595], [2.021241, 5.413003, 15.4982], [3.295466, 1.480455, 14.448494], [2.009383, 3.582854, 13.81282], [3.340278, 5.842629, 13.216509], [2.00799, 8.095948, 12.578609], [3.354206, 2.28157, 11.906724], [2.007863, 4.519467, 11.316786], [3.350035, 6.742824, 10.682072], [2.013106, 0.902626, 10.045571], [3.359367, 3.169409, 9.429727], [2.015384, 5.402265, 8.792129], [3.35936, 7.619551, 8.152286], [2.015579, 1.801667, 7.564152], [3.35713, 4.052866, 6.911523], [2.015415, 6.235201, 6.238614], [3.358401, 0.515758, 5.646359], [6.069027, 7.569485, 16.136313], [7.401847, 1.864694, 16.685084], [6.052895, 4.046195, 17.334763], [7.385419, 6.295502, 17.982452], [6.048437, 0.481161, 18.600471], [7.390896, 2.702543, 19.220474], [6.052952, 4.920704, 19.866519], [7.392355, 7.194009, 20.472263], [3.35801, 1.360038, 0.341518], [4.702471, 3.57744, 0.973256], [3.358147, 5.824391, 1.560544], [4.702471, 0.014381, 2.217298], [3.358294, 2.196216, 2.892722], [4.702471, 4.543548, 3.474411], [3.358646, 6.696152, 4.020649], [4.702471, 2.673124, 5.104144], [4.702471, 5.364845, 15.517201], [6.109476, 1.480455, 14.448494], [4.702471, 3.589696, 13.790091], [6.064664, 5.842629, 13.216509], [4.702471, 8.054993, 12.502114], [6.050736, 2.28157, 11.906724], [4.702471, 4.519936, 11.30556], [6.054907, 6.742824, 10.682072], [4.702471, 0.898255, 10.052033], [6.045575, 3.169409, 9.429727], [4.702471, 5.398082, 8.782882], [6.045582, 7.619551, 8.152286], [4.702471, 1.807932, 7.552366], [6.047812, 4.052866, 6.911523], [4.702471, 6.23654, 6.236744], [6.046541, 0.515758, 5.646359], [0.67228, 7.577543, 16.056221], [2.003095, 1.864694, 16.685084], [0.67228, 4.05036, 17.333285], [2.019523, 6.295502, 17.982452], [0.67228, 0.483013, 18.581362], [2.014046, 2.702543, 19.220474], [0.67228, 4.917277, 19.868936], [2.012587, 7.194009, 20.472263], [6.046932, 1.360038, 0.341518], [7.388167, 3.574489, 0.979272], [6.046795, 5.824391, 1.560544], [7.389223, 0.013685, 2.214667], [6.046648, 2.196216, 2.892722], [7.390006, 4.543451, 3.477774], [6.046296, 6.696152, 4.020649], [7.389126, 2.669989, 5.106595], [7.383701, 5.413003, 15.4982], [0.67228, 1.427083, 14.418825], [7.395559, 3.582854, 13.81282], [0.67228, 5.947523, 13.288101], [7.396952, 8.095948, 12.578609], [0.67228, 2.270283, 11.916635], [7.397079, 4.519467, 11.316786], [0.67228, 6.741613, 10.702218], [7.391836, 0.902626, 10.045571], [0.67228, 3.176238, 9.432013], [7.389558, 5.402265, 8.792129], [0.67228, 7.617898, 8.154138], [7.389363, 1.801667, 7.564152], [0.67228, 4.051519, 6.906692], [7.389527, 6.235201, 6.238614], [0.67228, 0.515374, 5.649778], [4.702471, 8.031506, 14.537603]]}, "relaxed_by_dft_angstrom": {"symbols": ["Rh", "Rh", "Rh", "Rh", "Rh", "Rh", "Rh", "Rh", "Rh", "Rh", "Rh", "Rh", "Rh", "Rh", "Rh", "Rh", "Rh", "Rh", "Rh", "Rh", "Rh", "Rh", "Rh", "Rh", "Rh", "Rh", "Rh", "Rh", "Rh", "Rh", "Rh", "Rh", "Rh", "Rh", "Rh", "Rh", "Rh", "Rh", "Rh", "Rh", "Rh", "Rh", "Rh", "Rh", "Rh", "Rh", "Rh", "Rh", "Rh", "Rh", "Rh", "Rh", "Rh", "Rh", "Rh", "Rh", "Rh", "Rh", "Rh", "Rh", "Rh", "Rh", "Rh", "Rh", "Rh", "Rh", "Rh", "Rh", "Rh", "Rh", "Rh", "Rh", "Rh", "Rh", "Rh", "Rh", "Rh", "Rh", "Rh", "Rh", "Rh", "Rh", "Rh", "Rh", "Rh", "Rh", "Rh", "Rh", "Rh", "Rh", "Rh", "Rh", "Rh", "Rh", "Rh", "Rh", "O"], "cell": [[8.060381, 0.0, 0.0], [0.0, 8.060381, 0.0], [0.0, 0.0, 20.782022]], "positions": [[3.33408, 7.567491, 16.133119], [4.702471, 1.869128, 16.70684], [3.355916, 4.041603, 17.328683], [4.702471, 6.268422, 18.022243], [3.357139, 0.482204, 18.604085], [4.702471, 2.700499, 19.228861], [3.35036, 4.9222, 19.864549], [4.702471, 7.196191, 20.481167], [0.67228, 1.360369, 0.339848], [2.015602, 3.575046, 0.981055], [0.67228, 5.825265, 1.558005], [2.015658, 0.013486, 2.214457], [0.67228, 2.191319, 2.895215], [2.015217, 4.542248, 3.477344], [0.67228, 6.696109, 4.021395], [2.015527, 2.669921, 5.107748], [2.020073, 5.415551, 15.500273], [3.292959, 1.488914, 14.44594], [2.007529, 3.587793, 13.810512], [3.340352, 5.842186, 13.219694], [2.00447, 8.0923, 12.584114], [3.356531, 2.282442, 11.908659], [2.007398, 4.516471, 11.311976], [3.347655, 6.740077, 10.682325], [2.014084, 0.903119, 10.049262], [3.360356, 3.166983, 9.429421], [2.015618, 5.399105, 8.791568], [3.359405, 7.619411, 8.154108], [2.016219, 1.800779, 7.565913], [3.357096, 4.054656, 6.908543], [2.016217, 6.237327, 6.238645], [3.357878, 0.514045, 5.648609], [6.070862, 7.567491, 16.133119], [7.394913, 1.859691, 16.680449], [6.049026, 4.041603, 17.328683], [7.384642, 6.292927, 17.976001], [6.047803, 0.482204, 18.604085], [7.391769, 2.706451, 19.218578], [6.054582, 4.9222, 19.864549], [7.393083, 7.195973, 20.47344], [3.356553, 1.362571, 0.343968], [4.702471, 3.579381, 0.970651], [3.358088, 5.823778, 1.560006], [4.702471, 0.013974, 2.219521], [3.357986, 2.198244, 2.893643], [4.702471, 4.541885, 3.473413], [3.358304, 6.694829, 4.019724], [4.702471, 2.67299, 5.103021], [4.702471, 5.361206, 15.517588], [6.111983, 1.488914, 14.44594], [4.702471, 3.593263, 13.78953], [6.064589, 5.842186, 13.219694], [4.702471, 8.039161, 12.512128], [6.048411, 2.282442, 11.908659], [4.702471, 4.523744, 11.302426], [6.057287, 6.740077, 10.682325], [4.702471, 0.899705, 10.055091], [6.044586, 3.166983, 9.429421], [4.702471, 5.398358, 8.78223], [6.045537, 7.619411, 8.154108], [4.702471, 1.807112, 7.552538], [6.047845, 4.054656, 6.908543], [4.702471, 6.238134, 6.234964], [6.047064, 0.514045, 5.648609], [0.67228, 7.578512, 16.054672], [2.010029, 1.859691, 16.680449], [0.67228, 4.042072, 17.334933], [2.0203, 6.292927, 17.976001], [0.67228, 0.48103, 18.581579], [2.013172, 2.706451, 19.218578], [0.67228, 4.92396, 19.864059], [2.011859, 7.195973, 20.47344], [6.048389, 1.362571, 0.343968], [7.38934, 3.575046, 0.981055], [6.046854, 5.823778, 1.560006], [7.389284, 0.013486, 2.214457], [6.046956, 2.198244, 2.893643], [7.389725, 4.542248, 3.477344], [6.046637, 6.694829, 4.019724], [7.389414, 2.669921, 5.107748], [7.384868, 5.415551, 15.500273], [0.67228, 1.431705, 14.414646], [7.397413, 3.587793, 13.810512], [0.67228, 5.94556, 13.285327], [7.400472, 8.0923, 12.584114], [0.67228, 2.274728, 11.916885], [7.397544, 4.516471, 11.311976], [0.67228, 6.743038, 10.699707], [7.390858, 0.903119, 10.049262], [0.67228, 3.173368, 9.428479], [7.389324, 5.399105, 8.791568], [0.67228, 7.617189, 8.154272], [7.388723, 1.800779, 7.565913], [0.67228, 4.054648, 6.905119], [7.388725, 6.237327, 6.238645], [0.67228, 0.515995, 5.650691], [4.702471, 8.046265, 14.551367]]}}, {"cell": "Σ9(221) tilt boundary with one O", "site": "interstitial, with like sites only 2.69 Å apart, 4 neighbours at 2.02–2.13 Å and the next at 2.53", "energy_from_the_grain_eV": -0.881, "k_mesh": [4, 4, 2], "energy_eV": -616422.2590003265, "stress_GPa": [[-0.7712, -0.0, -0.0], [-0.0, -1.8741, -0.0765], [-0.0, -0.0765, -2.6666]], "total_site_moment_bohr_magnetons": 0.0, "start_made_by": "relaxation in the learned potential PET-OMat", "start_angstrom": {"symbols": ["Rh", "Rh", "Rh", "Rh", "Rh", "Rh", "Rh", "Rh", "Rh", "Rh", "Rh", "Rh", "Rh", "Rh", "Rh", "Rh", "Rh", "Rh", "Rh", "Rh", "Rh", "Rh", "Rh", "Rh", "Rh", "Rh", "Rh", "Rh", "Rh", "Rh", "Rh", "Rh", "Rh", "Rh", "Rh", "Rh", "Rh", "Rh", "Rh", "Rh", "Rh", "Rh", "Rh", "Rh", "Rh", "Rh", "Rh", "Rh", "Rh", "Rh", "Rh", "Rh", "Rh", "Rh", "Rh", "Rh", "Rh", "Rh", "Rh", "Rh", "Rh", "Rh", "Rh", "Rh", "Rh", "Rh", "Rh", "Rh", "Rh", "Rh", "Rh", "Rh", "Rh", "Rh", "Rh", "Rh", "Rh", "Rh", "Rh", "Rh", "Rh", "Rh", "Rh", "Rh", "Rh", "Rh", "Rh", "Rh", "Rh", "Rh", "Rh", "Rh", "Rh", "Rh", "Rh", "Rh", "O"], "cell": [[8.060381, 0.0, 0.0], [0.0, 8.060381, 0.0], [0.0, 0.0, 20.782022]], "positions": [[3.359074, 7.586475, 16.047807], [4.702253, 1.871594, 16.623262], [3.359074, 4.053696, 17.299466], [4.703267, 6.300656, 17.957493], [3.359074, 0.490285, 18.545005], [4.703651, 2.706007, 19.177789], [3.359074, 4.927023, 19.819474], [4.706846, 7.207649, 20.431571], [0.670257, 1.367225, 0.297817], [2.015206, 3.582686, 0.927499], [0.67032, 5.829671, 1.523634], [2.005111, 0.019469, 2.175348], [0.669851, 2.204462, 2.851732], [2.003919, 4.513847, 3.392649], [0.666522, 6.70278, 4.004291], [1.985701, 2.622593, 5.086381], [2.015049, 5.434622, 15.494884], [3.359074, 1.389426, 14.410226], [2.015423, 3.550184, 13.870484], [3.359074, 5.88749, 13.277124], [2.014418, 8.072017, 12.605181], [3.359074, 2.25778, 11.962438], [2.017638, 4.506651, 11.359816], [3.359074, 6.728342, 10.730061], [2.009941, 0.895231, 10.085115], [3.359074, 3.16407, 9.467071], [2.011646, 5.382377, 8.839099], [3.359074, 7.617479, 8.215217], [2.009317, 1.79341, 7.601129], [3.359074, 3.962465, 6.95296], [1.96086, 6.294525, 6.315412], [3.359074, 0.532919, 5.695742], [6.046583, 7.586664, 16.046732], [7.389264, 1.874823, 16.621651], [6.045025, 4.053658, 17.299697], [7.389264, 6.300544, 17.960799], [6.046526, 0.491841, 18.543321], [7.389264, 2.710959, 19.173205], [6.046555, 4.92906, 19.825848], [7.389264, 7.204889, 20.437648], [3.359074, 1.368688, 0.297358], [4.702942, 3.582686, 0.927499], [3.359074, 5.840885, 1.491269], [4.713036, 0.019469, 2.175348], [3.359074, 2.205579, 2.866374], [4.714229, 4.513847, 3.392649], [3.359074, 6.822501, 3.946045], [4.732447, 2.622593, 5.086381], [4.703098, 5.434622, 15.494884], [6.045859, 1.392276, 14.410512], [4.702725, 3.550184, 13.870484], [6.045942, 5.888462, 13.276238], [4.703729, 8.072017, 12.605181], [6.042553, 2.267148, 11.956533], [4.70051, 4.506651, 11.359816], [6.048867, 6.729376, 10.721235], [4.708207, 0.895231, 10.085115], [6.047254, 3.164043, 9.470132], [4.706502, 5.382377, 8.839099], [6.046406, 7.605486, 8.193543], [4.708831, 1.79341, 7.601129], [6.059197, 4.023781, 6.930789], [4.757288, 6.294525, 6.315412], [6.052172, 0.488421, 5.692365], [0.671565, 7.586664, 16.046732], [2.015894, 1.871594, 16.623262], [0.673123, 4.053658, 17.299697], [2.014881, 6.300656, 17.957493], [0.671621, 0.491841, 18.543321], [2.014496, 2.706007, 19.177789], [0.671593, 4.92906, 19.825848], [2.011302, 7.207649, 20.431571], [6.047891, 1.367225, 0.297817], [7.389264, 3.58325, 0.934605], [6.047828, 5.829671, 1.523634], [7.389264, 0.023943, 2.185695], [6.048297, 2.204462, 2.851732], [7.389264, 4.539991, 3.454079], [6.051626, 6.70278, 4.004291], [7.389264, 2.648292, 5.098661], [7.389264, 5.435121, 15.49553], [0.672289, 1.392276, 14.410512], [7.389264, 3.550022, 13.874327], [0.672206, 5.888462, 13.276238], [7.389264, 8.070709, 12.604692], [0.675594, 2.267148, 11.956533], [7.389264, 4.510974, 11.362252], [0.669281, 6.729376, 10.721235], [7.389264, 0.909523, 10.10339], [0.670894, 3.164043, 9.470132], [7.389264, 5.376127, 8.815515], [0.671742, 7.605486, 8.193543], [7.389264, 1.79251, 7.600107], [0.65895, 4.023781, 6.930789], [7.389264, 6.224581, 6.254946], [0.665976, 0.488421, 5.692365], [3.359074, 5.17277, 5.278234]]}, "relaxed_by_dft_angstrom": {"symbols": ["Rh", "Rh", "Rh", "Rh", "Rh", "Rh", "Rh", "Rh", "Rh", "Rh", "Rh", "Rh", "Rh", "Rh", "Rh", "Rh", "Rh", "Rh", "Rh", "Rh", "Rh", "Rh", "Rh", "Rh", "Rh", "Rh", "Rh", "Rh", "Rh", "Rh", "Rh", "Rh", "Rh", "Rh", "Rh", "Rh", "Rh", "Rh", "Rh", "Rh", "Rh", "Rh", "Rh", "Rh", "Rh", "Rh", "Rh", "Rh", "Rh", "Rh", "Rh", "Rh", "Rh", "Rh", "Rh", "Rh", "Rh", "Rh", "Rh", "Rh", "Rh", "Rh", "Rh", "Rh", "Rh", "Rh", "Rh", "Rh", "Rh", "Rh", "Rh", "Rh", "Rh", "Rh", "Rh", "Rh", "Rh", "Rh", "Rh", "Rh", "Rh", "Rh", "Rh", "Rh", "Rh", "Rh", "Rh", "Rh", "Rh", "Rh", "Rh", "Rh", "Rh", "Rh", "Rh", "Rh", "O"], "cell": [[8.060381, 0.0, 0.0], [0.0, 8.060381, 0.0], [0.0, 0.0, 20.782022]], "positions": [[3.359074, 7.583441, 16.044457], [4.702056, 1.870054, 16.618842], [3.359074, 4.048143, 17.293676], [4.703007, 6.299686, 17.955184], [3.359074, 0.488146, 18.543291], [4.703796, 2.702368, 19.178102], [3.359074, 4.925391, 19.812823], [4.706053, 7.205737, 20.428601], [0.670728, 1.360865, 0.299796], [2.014953, 3.578705, 0.917629], [0.671406, 5.828092, 1.513684], [2.00735, 0.014853, 2.179648], [0.671578, 2.202125, 2.852535], [1.999947, 4.502007, 3.373328], [0.667334, 6.689997, 3.998265], [1.985863, 2.629429, 5.085714], [2.013974, 5.434072, 15.494962], [3.359074, 1.387788, 14.410861], [2.016969, 3.551002, 13.871128], [3.359074, 5.888237, 13.278675], [2.014979, 8.073722, 12.606279], [3.359074, 2.260893, 11.965172], [2.018854, 4.508629, 11.360659], [3.359074, 6.730404, 10.733296], [2.009549, 0.900685, 10.087163], [3.359074, 3.163117, 9.467496], [2.01255, 5.387817, 8.841019], [3.359074, 7.622097, 8.221419], [2.007929, 1.787665, 7.595376], [3.359074, 3.948187, 6.957109], [1.93444, 6.314397, 6.320852], [3.359074, 0.531775, 5.673565], [6.047354, 7.586028, 16.043976], [7.389264, 1.87262, 16.623586], [6.04335, 4.049775, 17.29842], [7.389264, 6.300359, 17.95719], [6.047039, 0.490552, 18.540333], [7.389264, 2.709023, 19.171202], [6.046961, 4.926474, 19.818818], [7.389264, 7.201363, 20.435221], [3.359074, 1.362817, 0.297927], [4.703195, 3.578705, 0.917629], [3.359074, 5.834513, 1.489621], [4.710798, 0.014853, 2.179648], [3.359074, 2.202324, 2.866003], [4.718201, 4.502007, 3.373328], [3.359074, 6.784414, 3.936056], [4.732285, 2.629429, 5.085714], [4.704173, 5.434072, 15.494962], [6.047089, 1.395811, 14.410985], [4.701179, 3.551002, 13.871128], [6.045042, 5.889613, 13.277057], [4.703169, 8.073722, 12.606279], [6.040516, 2.273286, 11.959976], [4.699293, 4.508629, 11.360659], [6.049676, 6.732955, 10.724429], [4.708599, 0.900685, 10.087163], [6.044876, 3.164982, 9.466398], [4.705598, 5.387817, 8.841019], [6.053611, 7.614044, 8.210987], [4.710219, 1.787665, 7.595376], [6.064953, 4.026165, 6.929321], [4.783707, 6.314397, 6.320852], [6.056917, 0.487186, 5.690132], [0.670794, 7.586028, 16.043976], [2.016091, 1.870054, 16.618842], [0.674798, 4.049775, 17.29842], [2.01514, 6.299686, 17.955184], [0.671109, 0.490552, 18.540333], [2.014352, 2.702368, 19.178102], [0.671187, 4.926474, 19.818818], [2.012095, 7.205737, 20.428601], [6.04742, 1.360865, 0.299796], [7.389264, 3.581317, 0.930777], [6.046742, 5.828092, 1.513684], [7.389264, 0.024345, 2.181741], [6.04657, 2.202125, 2.852535], [7.389264, 4.534102, 3.443211], [6.050813, 6.689997, 3.998265], [7.389264, 2.651317, 5.095969], [7.389264, 5.432352, 15.497112], [0.671059, 1.395811, 14.410985], [7.389264, 3.552614, 13.871623], [0.673106, 5.889613, 13.277057], [7.389264, 8.069528, 12.612401], [0.677631, 2.273286, 11.959976], [7.389264, 4.511009, 11.360448], [0.668472, 6.732955, 10.724429], [7.389264, 0.921466, 10.117945], [0.673272, 3.164982, 9.466398], [7.389264, 5.379607, 8.816108], [0.664537, 7.614044, 8.210987], [7.389264, 1.790519, 7.60428], [0.653195, 4.026165, 6.929321], [7.389264, 6.240615, 6.260817], [0.661231, 0.487186, 5.690132], [3.359074, 5.228476, 5.38377]]}}, {"cell": "Σ9(221) tilt boundary with one O", "site": "in place of one Rh, 1.1 Å from site 1, with like sites only 2.69 Å apart, 3 neighbours at 1.98–2.00 Å and the next at 2.84", "energy_from_the_grain_eV": -0.533, "k_mesh": [4, 4, 2], "energy_eV": -610006.6559570895, "stress_GPa": [[0.5869, -0.0, 0.0], [-0.0, -0.0474, 0.8269], [0.0, 0.8269, 0.8167]], "total_site_moment_bohr_magnetons": 0.0, "start_made_by": "relaxation in the learned potential PET-OMat", "start_angstrom": {"symbols": ["Rh", "Rh", "Rh", "Rh", "Rh", "Rh", "Rh", "Rh", "Rh", "Rh", "Rh", "Rh", "Rh", "Rh", "Rh", "Rh", "O", "Rh", "Rh", "Rh", "Rh", "Rh", "Rh", "Rh", "Rh", "Rh", "Rh", "Rh", "Rh", "Rh", "Rh", "Rh", "Rh", "Rh", "Rh", "Rh", "Rh", "Rh", "Rh", "Rh", "Rh", "Rh", "Rh", "Rh", "Rh", "Rh", "Rh", "Rh", "Rh", "Rh", "Rh", "Rh", "Rh", "Rh", "Rh", "Rh", "Rh", "Rh", "Rh", "Rh", "Rh", "Rh", "Rh", "Rh", "Rh", "Rh", "Rh", "Rh", "Rh", "Rh", "Rh", "Rh", "Rh", "Rh", "Rh", "Rh", "Rh", "Rh", "Rh", "Rh", "Rh", "Rh", "Rh", "Rh", "Rh", "Rh", "Rh", "Rh", "Rh", "Rh", "Rh", "Rh", "Rh", "Rh", "Rh", "Rh"], "cell": [[8.060381, 0.0, 0.0], [0.0, 8.060381, 0.0], [0.0, 0.0, 20.782022]], "positions": [[3.323473, 7.474094, 15.938025], [4.698474, 1.784513, 16.651036], [3.356695, 4.028138, 17.233071], [4.69701, 6.271008, 17.933908], [3.364836, 0.425402, 18.553533], [4.690349, 2.679922, 19.167749], [3.358533, 4.891769, 19.811], [4.704501, 7.165058, 20.444303], [0.6681, 1.339509, 0.314577], [2.016148, 3.559503, 0.940368], [0.671879, 5.80735, 1.533963], [2.016148, -0.011572, 2.176961], [0.67375, 2.178548, 2.885215], [2.016148, 4.53635, 3.44293], [0.672456, 6.693601, 4.018698], [2.016148, 2.704933, 5.113268], [2.016148, 4.295132, 15.762087], [3.345237, 1.457936, 14.434562], [2.016148, 3.691229, 13.907659], [3.334914, 6.003724, 13.384474], [2.016148, 8.145887, 12.614249], [3.342392, 2.337226, 11.958437], [2.016148, 4.602943, 11.415647], [3.359221, 6.795849, 10.731484], [2.016148, 0.957917, 10.079562], [3.35481, 3.233128, 9.470622], [2.016148, 5.449658, 8.819192], [3.358303, 7.665707, 8.184857], [2.016148, 1.850046, 7.585912], [3.358495, 4.094515, 6.928576], [2.016148, 6.281562, 6.259821], [3.358981, 0.54308, 5.656557], [6.046338, 7.582254, 15.996014], [7.394203, 1.784513, 16.651036], [6.046338, 3.972885, 17.287802], [7.395667, 6.271008, 17.933908], [6.046338, 0.437266, 18.553138], [7.402327, 2.679922, 19.167749], [6.046338, 4.90083, 19.820932], [7.388175, 7.165058, 20.444303], [3.364195, 1.339509, 0.314577], [4.70362, 3.55598, 0.93856], [3.360417, 5.80735, 1.533963], [4.704232, -0.000681, 2.193983], [3.358546, 2.178548, 2.885215], [4.702022, 4.534595, 3.439861], [3.359839, 6.693601, 4.018698], [4.701344, 2.706767, 5.113583], [4.748648, 5.411721, 15.495086], [6.046338, 1.474297, 14.419473], [4.705954, 3.612758, 13.818806], [6.046338, 5.978451, 13.279171], [4.7044, 8.14945, 12.607716], [6.046338, 2.324432, 11.932701], [4.702096, 4.589713, 11.361485], [6.046338, 6.800311, 10.722503], [4.699891, 0.957426, 10.075466], [6.046338, 3.229954, 9.459728], [4.70148, 5.448454, 8.815876], [6.046338, 7.668455, 8.178567], [4.702428, 1.852227, 7.586339], [6.046338, 4.095833, 6.925109], [4.702395, 6.285291, 6.26133], [6.046338, 0.546456, 5.652662], [0.708822, 7.474094, 15.938025], [2.016148, 1.706182, 16.695153], [0.675601, 4.028138, 17.233071], [2.016148, 6.2904, 17.938614], [0.66746, 0.425402, 18.553533], [2.016148, 2.650511, 19.200793], [0.673762, 4.891769, 19.811], [2.016148, 7.161442, 20.43457], [6.046338, 1.336585, 0.30937], [7.389057, 3.55598, 0.93856], [6.046338, 5.80638, 1.538267], [7.388444, -0.000681, 2.193983], [6.046338, 2.180185, 2.888725], [7.390655, 4.534595, 3.439861], [6.046338, 6.688812, 4.022848], [7.391333, 2.706767, 5.113583], [7.344029, 5.411721, 15.495086], [0.687058, 1.457936, 14.434562], [7.386722, 3.612758, 13.818806], [0.697382, 6.003724, 13.384474], [7.388277, 8.14945, 12.607716], [0.689903, 2.337226, 11.958437], [7.39058, 4.589713, 11.361485], [0.673075, 6.795849, 10.731484], [7.392785, 0.957426, 10.075466], [0.677486, 3.233128, 9.470622], [7.391196, 5.448454, 8.815876], [0.673993, 7.665707, 8.184857], [7.390248, 1.852227, 7.586339], [0.673801, 4.094515, 6.928576], [7.390282, 6.285291, 6.26133], [0.673315, 0.54308, 5.656557]]}, "relaxed_by_dft_angstrom": {"symbols": ["Rh", "Rh", "Rh", "Rh", "Rh", "Rh", "Rh", "Rh", "Rh", "Rh", "Rh", "Rh", "Rh", "Rh", "Rh", "Rh", "O", "Rh", "Rh", "Rh", "Rh", "Rh", "Rh", "Rh", "Rh", "Rh", "Rh", "Rh", "Rh", "Rh", "Rh", "Rh", "Rh", "Rh", "Rh", "Rh", "Rh", "Rh", "Rh", "Rh", "Rh", "Rh", "Rh", "Rh", "Rh", "Rh", "Rh", "Rh", "Rh", "Rh", "Rh", "Rh", "Rh", "Rh", "Rh", "Rh", "Rh", "Rh", "Rh", "Rh", "Rh", "Rh", "Rh", "Rh", "Rh", "Rh", "Rh", "Rh", "Rh", "Rh", "Rh", "Rh", "Rh", "Rh", "Rh", "Rh", "Rh", "Rh", "Rh", "Rh", "Rh", "Rh", "Rh", "Rh", "Rh", "Rh", "Rh", "Rh", "Rh", "Rh", "Rh", "Rh", "Rh", "Rh", "Rh", "Rh"], "cell": [[8.060381, 0.0, 0.0], [0.0, 8.060381, 0.0], [0.0, 0.0, 20.782022]], "positions": [[3.332465, 7.483405, 15.948526], [4.70341, 1.785661, 16.642896], [3.358817, 4.008004, 17.22314], [4.693702, 6.265421, 17.926118], [3.360871, 0.430003, 18.545421], [4.692354, 2.67762, 19.163806], [3.359626, 4.891884, 19.810712], [4.703353, 7.165832, 20.44063], [0.667351, 1.340507, 0.310061], [2.016148, 3.560845, 0.935173], [0.670937, 5.80567, 1.532602], [2.016148, -0.010708, 2.176338], [0.674645, 2.179783, 2.880422], [2.016148, 4.53455, 3.444164], [0.67318, 6.693513, 4.01699], [2.016148, 2.702098, 5.113614], [2.016148, 4.416454, 15.795733], [3.343784, 1.457894, 14.429875], [2.016148, 3.710239, 13.950916], [3.328834, 5.995477, 13.372234], [2.016148, 8.14166, 12.616938], [3.344392, 2.332956, 11.95933], [2.016148, 4.595414, 11.41549], [3.361622, 6.792592, 10.729601], [2.016148, 0.954096, 10.085314], [3.35409, 3.23283, 9.473198], [2.016148, 5.447196, 8.819676], [3.357923, 7.663405, 8.183787], [2.016148, 1.847686, 7.589708], [3.359247, 4.093551, 6.928786], [2.016148, 6.279315, 6.258855], [3.358716, 0.540672, 5.662006], [6.046338, 7.586054, 16.008611], [7.389267, 1.785661, 16.642896], [6.046338, 3.973414, 17.28727], [7.398975, 6.265421, 17.926118], [6.046338, 0.437802, 18.556912], [7.400323, 2.67762, 19.163806], [6.046338, 4.903476, 19.815618], [7.389324, 7.165832, 20.44063], [3.364944, 1.340507, 0.310061], [4.704742, 3.557007, 0.936617], [3.361358, 5.80567, 1.532602], [4.704454, -0.00069, 2.194201], [3.357651, 2.179783, 2.880422], [4.702305, 4.534134, 3.440832], [3.359115, 6.693513, 4.01699], [4.699986, 2.703725, 5.1127], [4.743404, 5.419893, 15.488644], [6.046338, 1.468601, 14.415174], [4.704623, 3.603847, 13.83127], [6.046338, 5.969953, 13.278561], [4.705361, 8.143186, 12.609899], [6.046338, 2.323755, 11.934142], [4.697657, 4.583168, 11.367698], [6.046338, 6.795025, 10.726463], [4.699175, 0.956094, 10.07765], [6.046338, 3.226736, 9.46433], [4.702189, 5.445779, 8.816837], [6.046338, 7.667217, 8.18096], [4.702838, 1.853441, 7.588174], [6.046338, 4.098283, 6.923996], [4.702339, 6.28368, 6.25771], [6.046338, 0.544006, 5.658163], [0.699831, 7.483405, 15.948526], [2.016148, 1.719489, 16.687872], [0.673479, 4.008004, 17.22314], [2.016148, 6.287257, 17.929411], [0.671425, 0.430003, 18.545421], [2.016148, 2.652654, 19.193206], [0.67267, 4.891884, 19.810712], [2.016148, 7.160956, 20.433926], [6.046338, 1.332152, 0.313589], [7.387935, 3.557007, 0.936617], [6.046338, 5.804332, 1.535372], [7.388222, -0.00069, 2.194201], [6.046338, 2.182296, 2.887694], [7.390371, 4.534134, 3.440832], [6.046338, 6.690875, 4.021339], [7.39269, 2.703725, 5.1127], [7.349273, 5.419893, 15.488644], [0.688512, 1.457894, 14.429875], [7.388053, 3.603847, 13.83127], [0.703462, 5.995477, 13.372234], [7.387315, 8.143186, 12.609899], [0.687903, 2.332956, 11.95933], [7.39502, 4.583168, 11.367698], [0.670674, 6.792592, 10.729601], [7.393502, 0.956094, 10.07765], [0.678206, 3.23283, 9.473198], [7.390488, 5.445779, 8.816837], [0.674372, 7.663405, 8.183787], [7.389839, 1.853441, 7.588174], [0.673048, 4.093551, 6.928786], [7.390337, 6.28368, 6.25771], [0.67358, 0.540672, 5.662006]]}}, {"cell": "clean Σ5(100) twist boundary", "k_mesh": [4, 4, 2], "energy_eV": -641516.1895458375, "stress_GPa": [[0.8023, 0.0, -0.0], [0.0, 0.8023, -0.0], [-0.0, -0.0, -0.1472]], "total_site_moment_bohr_magnetons": 0.0, "start_made_by": "relaxation in the learned potential PET-OMat", "start_angstrom": {"symbols": ["Rh", "Rh", "Rh", "Rh", "Rh", "Rh", "Rh", "Rh", "Rh", "Rh", "Rh", "Rh", "Rh", "Rh", "Rh", "Rh", "Rh", "Rh", "Rh", "Rh", "Rh", "Rh", "Rh", "Rh", "Rh", "Rh", "Rh", "Rh", "Rh", "Rh", "Rh", "Rh", "Rh", "Rh", "Rh", "Rh", "Rh", "Rh", "Rh", "Rh", "Rh", "Rh", "Rh", "Rh", "Rh", "Rh", "Rh", "Rh", "Rh", "Rh", "Rh", "Rh", "Rh", "Rh", "Rh", "Rh", "Rh", "Rh", "Rh", "Rh", "Rh", "Rh", "Rh", "Rh", "Rh", "Rh", "Rh", "Rh", "Rh", "Rh", "Rh", "Rh", "Rh", "Rh", "Rh", "Rh", "Rh", "Rh", "Rh", "Rh", "Rh", "Rh", "Rh", "Rh", "Rh", "Rh", "Rh", "Rh", "Rh", "Rh", "Rh", "Rh", "Rh", "Rh", "Rh", "Rh", "Rh", "Rh", "Rh", "Rh"], "cell": [[8.060381, -2.686794, 0.0], [2.686794, 8.060381, 0.0], [0.0, 0.0, 19.503282]], "positions": [[8.083359, 2.701958, 15.791338], [2.668111, 2.695696, 15.791338], [2.692072, 5.36479, 15.791338], [8.062528, -2.67476, 15.519738], [8.059397, 0.032864, 15.791338], [9.422802, 4.045449, 17.599945], [4.035563, 4.025347, 17.599945], [6.715907, 1.372307, 17.599945], [1.328668, 1.352205, 17.599945], [1.345544, 4.042224, 17.627482], [0.002148, 0.012033, 0.010569], [8.048191, 0.004111, 0.010569], [8.054606, 2.713164, 0.010569], [2.696864, 2.68449, 0.010569], [2.703279, 5.393543, 0.010569], [1.328668, 1.352205, 1.924476], [1.345544, 4.042224, 1.896938], [9.422802, 4.045449, 1.924476], [4.035563, 4.025347, 1.924476], [6.715907, 1.372307, 1.924476], [2.668111, 2.695696, 3.733082], [2.692072, 5.36479, 3.733082], [5.375735, 2.698827, 4.004682], [8.059397, 0.032864, 3.733082], [8.083359, 2.701958, 3.733082], [2.972624, 6.206444, 13.484723], [7.778846, -0.80879, 13.484723], [7.241705, 2.98251, 13.484723], [9.405925, 1.35543, 13.756323], [3.509765, 2.415144, 13.484723], [7.537876, 1.098317, 11.676117], [1.602657, 2.174174, 11.676117], [9.148812, 3.22348, 11.676117], [3.213594, 4.299337, 11.676117], [5.375735, 2.698827, 11.64858], [9.405925, 1.35543, 9.76221], [3.480039, 2.423431, 9.76221], [2.964337, 6.176718, 9.76221], [7.787133, -0.779064, 9.76221], [7.271431, 2.974223, 9.76221], [3.213594, 4.299337, 7.848304], [8.062528, -2.67476, 7.875841], [7.537876, 1.098317, 7.848304], [1.602657, 2.174174, 7.848304], [9.148812, 3.22348, 7.848304], [7.778846, -0.80879, 6.039697], [7.241705, 2.98251, 6.039697], [9.405925, 1.35543, 5.768097], [3.509765, 2.415144, 6.039697], [2.972624, 6.206444, 6.039697], [2.709772, 0.015165, 15.791338], [8.041698, 5.382489, 15.791338], [5.378866, -0.008797, 15.791338], [5.375735, 2.698827, 15.519738], [5.372603, 5.406451, 15.791338], [4.049214, 1.358655, 17.599945], [6.722357, -1.34824, 17.599945], [4.029113, 6.745894, 17.599945], [6.702255, 4.038999, 17.599945], [4.032338, -1.331364, 17.627482], [5.375735, 2.698827, 0.010569], [5.361397, 5.377698, 0.010569], [2.681018, 0.026371, 0.010569], [8.070451, 5.371283, 0.010569], [5.390072, 0.019956, 0.010569], [6.702255, 4.038999, 1.924476], [4.032338, -1.331364, 1.896938], [4.049214, 1.358655, 1.924476], [6.722357, -1.34824, 1.924476], [4.029113, 6.745894, 1.924476], [8.041698, 5.382489, 3.733082], [5.378866, -0.008797, 3.733082], [8.062528, -2.67476, 4.004682], [5.372603, 5.406451, 3.733082], [2.709772, 0.015165, 3.733082], [5.659418, 0.832857, 13.484723], [5.092052, 4.564797, 13.484723], [1.868117, 0.295716, 13.484723], [4.032338, -1.331364, 13.756323], [8.883352, 5.101938, 13.484723], [4.851082, 6.471904, 11.676117], [6.976245, 4.860968, 11.676117], [3.775225, 0.536686, 11.676117], [5.900388, -1.07425, 11.676117], [8.062528, -2.67476, 11.64858], [4.032338, -1.331364, 9.76221], [8.853626, 5.110225, 9.76221], [5.65113, 0.803131, 9.76221], [5.100339, 4.594523, 9.76221], [1.897844, 0.287429, 9.76221], [5.900388, -1.07425, 7.848304], [5.375735, 2.698827, 7.875841], [4.851082, 6.471904, 7.848304], [6.976245, 4.860968, 7.848304], [3.775225, 0.536686, 7.848304], [5.092052, 4.564797, 6.039697], [1.868117, 0.295716, 6.039697], [4.032338, -1.331364, 5.768097], [8.883352, 5.101938, 6.039697], [5.659418, 0.832857, 6.039697]]}, "relaxed_by_dft_angstrom": {"symbols": ["Rh", "Rh", "Rh", "Rh", "Rh", "Rh", "Rh", "Rh", "Rh", "Rh", "Rh", "Rh", "Rh", "Rh", "Rh", "Rh", "Rh", "Rh", "Rh", "Rh", "Rh", "Rh", "Rh", "Rh", "Rh", "Rh", "Rh", "Rh", "Rh", "Rh", "Rh", "Rh", "Rh", "Rh", "Rh", "Rh", "Rh", "Rh", "Rh", "Rh", "Rh", "Rh", "Rh", "Rh", "Rh", "Rh", "Rh", "Rh", "Rh", "Rh", "Rh", "Rh", "Rh", "Rh", "Rh", "Rh", "Rh", "Rh", "Rh", "Rh", "Rh", "Rh", "Rh", "Rh", "Rh", "Rh", "Rh", "Rh", "Rh", "Rh", "Rh", "Rh", "Rh", "Rh", "Rh", "Rh", "Rh", "Rh", "Rh", "Rh", "Rh", "Rh", "Rh", "Rh", "Rh", "Rh", "Rh", "Rh", "Rh", "Rh", "Rh", "Rh", "Rh", "Rh", "Rh", "Rh", "Rh", "Rh", "Rh", "Rh"], "cell": [[8.060381, -2.686794, 0.0], [2.686794, 8.060381, 0.0], [0.0, 0.0, 19.503282]], "positions": [[8.09272, 2.694908, 15.78222], [2.65875, 2.702746, 15.78222], [2.685023, 5.35543, 15.78222], [8.062528, -2.674761, 15.528626], [8.066447, 0.042224, 15.78222], [9.417969, 4.045945, 17.601695], [4.03606, 4.030181, 17.601695], [6.71541, 1.367473, 17.601695], [1.333501, 1.351709, 17.601695], [1.345544, 4.042224, 17.639641], [0.002147, 0.012033, 0.010569], [8.04953, 7.3e-05, 0.010569], [8.050569, 2.711825, 0.010569], [2.700901, 2.685829, 0.010569], [2.701939, 5.397581, 0.010569], [1.333501, 1.351709, 1.922726], [1.345544, 4.042224, 1.884779], [9.417969, 4.045945, 1.922726], [4.03606, 4.030181, 1.922726], [6.71541, 1.367473, 1.922726], [2.65875, 2.702746, 3.7422], [2.685023, 5.35543, 3.7422], [5.375735, 2.698827, 3.995795], [8.066447, 0.042224, 3.7422], [8.09272, 2.694908, 3.7422], [2.9726, 6.218163, 13.493841], [7.778869, -0.820509, 13.493841], [7.229986, 2.982486, 13.493841], [9.405925, 1.35543, 13.747436], [3.521483, 2.415168, 13.493841], [7.535373, 1.094152, 11.674367], [1.606822, 2.171672, 11.674367], [9.144648, 3.225982, 11.674367], [3.216097, 4.303502, 11.674367], [5.375735, 2.698827, 11.63642], [9.405925, 1.35543, 9.76221], [3.477612, 2.426925, 9.76221], [2.960843, 6.174292, 9.76221], [7.790626, -0.776638, 9.76221], [7.273857, 2.970729, 9.76221], [3.216097, 4.303502, 7.850054], [8.062528, -2.674761, 7.888], [7.535373, 1.094152, 7.850054], [1.606822, 2.171672, 7.850054], [9.144648, 3.225982, 7.850054], [7.778869, -0.820509, 6.030579], [7.229986, 2.982486, 6.030579], [9.405925, 1.35543, 5.776985], [3.521483, 2.415168, 6.030579], [2.9726, 6.218163, 6.030579], [2.719132, 0.008115, 15.78222], [8.032337, 5.389539, 15.78222], [5.371816, -0.018158, 15.78222], [5.375735, 2.698827, 15.528626], [5.379654, 5.415812, 15.78222], [4.044381, 1.359152, 17.601695], [6.722853, -1.343407, 17.601695], [4.028616, 6.741061, 17.601695], [6.707088, 4.038502, 17.601695], [4.032338, -1.331364, 17.639641], [5.375735, 2.698827, 0.010569], [5.362737, 5.373661, 0.010569], [2.676981, 0.025032, 0.010569], [8.074489, 5.372622, 0.010569], [5.388733, 0.023993, 0.010569], [6.707088, 4.038502, 1.922726], [4.032338, -1.331364, 1.884779], [4.044381, 1.359152, 1.922726], [6.722853, -1.343407, 1.922726], [4.028616, 6.741061, 1.922726], [8.032337, 5.389539, 3.7422], [5.371816, -0.018158, 3.7422], [8.062528, -2.674761, 3.995795], [5.379654, 5.415812, 3.7422], [2.719132, 0.008115, 3.7422], [5.659394, 0.844576, 13.493841], [5.092076, 4.553078, 13.493841], [1.856399, 0.295693, 13.493841], [4.032338, -1.331364, 13.747436], [8.895071, 5.101961, 13.493841], [4.84858, 6.46774, 11.674367], [6.98041, 4.858465, 11.674367], [3.77106, 0.539189, 11.674367], [5.90289, -1.070086, 11.674367], [8.062528, -2.674761, 11.63642], [4.032338, -1.331364, 9.76221], [8.8512, 5.113719, 9.76221], [5.647637, 0.800705, 9.76221], [5.103833, 4.596949, 9.76221], [1.90027, 0.283935, 9.76221], [5.90289, -1.070086, 7.850054], [5.375735, 2.698827, 7.888], [4.84858, 6.46774, 7.850054], [6.98041, 4.858465, 7.850054], [3.77106, 0.539189, 7.850054], [5.092076, 4.553078, 6.030579], [1.856399, 0.295693, 6.030579], [4.032338, -1.331364, 5.776985], [8.895071, 5.101961, 6.030579], [5.659394, 0.844576, 6.030579]]}}, {"cell": "Σ5(100) twist boundary with one O", "site": "interstitial, 4 neighbours at 1.94 Å and the next at 3.18", "energy_from_the_grain_eV": -1.301, "k_mesh": [4, 4, 2], "energy_eV": -642082.4908013039, "stress_GPa": [[-0.603, -0.246, 0.0], [-0.246, -1.259, -0.0], [0.0, -0.0, -1.7531]], "total_site_moment_bohr_magnetons": 0.0, "start_made_by": "relaxation in the learned potential PET-OMat", "start_angstrom": {"symbols": ["Rh", "Rh", "Rh", "Rh", "Rh", "Rh", "Rh", "Rh", "Rh", "Rh", "Rh", "Rh", "Rh", "Rh", "Rh", "Rh", "Rh", "Rh", "Rh", "Rh", "Rh", "Rh", "Rh", "Rh", "Rh", "Rh", "Rh", "Rh", "Rh", "Rh", "Rh", "Rh", "Rh", "Rh", "Rh", "Rh", "Rh", "Rh", "Rh", "Rh", "Rh", "Rh", "Rh", "Rh", "Rh", "Rh", "Rh", "Rh", "Rh", "Rh", "Rh", "Rh", "Rh", "Rh", "Rh", "Rh", "Rh", "Rh", "Rh", "Rh", "Rh", "Rh", "Rh", "Rh", "Rh", "Rh", "Rh", "Rh", "Rh", "Rh", "Rh", "Rh", "Rh", "Rh", "Rh", "Rh", "Rh", "Rh", "Rh", "Rh", "Rh", "Rh", "Rh", "Rh", "Rh", "Rh", "Rh", "Rh", "Rh", "Rh", "Rh", "Rh", "Rh", "Rh", "Rh", "Rh", "Rh", "Rh", "Rh", "Rh", "O"], "cell": [[8.060381, -2.686794, 0.0], [2.686794, 8.060381, 0.0], [0.0, 0.0, 19.503282]], "positions": [[8.095973, 2.695922, 15.781459], [2.658512, 2.703232, 15.78251], [2.686932, 5.355645, 15.781739], [8.064424, -2.67153, 15.531911], [8.06707, 0.043714, 15.783831], [9.423474, 4.049827, 17.590615], [4.037617, 4.030621, 17.594467], [6.71686, 1.367817, 17.600069], [1.334243, 1.352977, 17.597677], [1.345701, 4.040019, 17.631564], [0.007426, 0.014306, 0.003008], [8.052177, 0.004545, 0.008245], [8.045871, 2.720305, -0.011201], [2.700669, 2.684285, 0.007142], [2.69767, 5.395096, -0.014399], [1.331701, 1.354298, 1.918603], [1.330948, 4.06759, 1.846906], [9.417129, 4.056148, 1.900367], [4.039119, 4.045592, 1.888921], [6.709956, 1.37455, 1.911907], [2.62667, 2.883396, 3.70365], [2.681435, 5.40389, 3.730031], [5.419588, 2.699512, 3.980538], [8.051195, 0.061618, 3.741428], [8.088677, 2.705101, 3.735668], [2.976015, 6.222896, 13.503055], [7.780491, -0.816025, 13.500963], [7.229031, 2.984903, 13.503335], [9.40752, 1.357758, 13.752884], [3.523004, 2.415067, 13.502284], [7.53546, 1.094951, 11.684726], [1.608672, 2.176263, 11.687118], [9.148739, 3.225623, 11.69418], [3.216156, 4.304441, 11.690329], [5.375326, 2.696811, 11.65323], [9.410802, 1.356495, 9.778504], [3.477911, 2.425204, 9.77437], [2.960935, 6.184892, 9.795911], [7.792076, -0.775753, 9.773267], [7.283744, 2.974348, 9.792713], [3.223937, 4.317319, 7.892592], [8.037649, -2.680245, 7.934607], [7.545023, 1.096195, 7.869606], [1.605845, 2.176731, 7.86291], [9.13987, 3.224374, 7.881146], [7.757048, -0.820823, 6.040084], [7.240375, 2.987868, 6.045844], [9.372293, 1.381944, 5.800975], [3.656576, 2.540092, 6.077863], [2.94267, 6.187598, 6.051482], [2.722426, 0.013333, 15.78251], [8.03214, 5.394229, 15.781459], [5.374249, -0.013944, 15.783831], [5.376895, 2.7013, 15.531911], [5.380801, 5.4213, 15.781739], [4.046696, 1.363588, 17.597677], [6.72446, -1.338047, 17.600069], [4.030116, 6.746324, 17.594467], [6.704639, 4.040323, 17.590615], [4.035237, -1.323455, 17.631564], [5.373512, 2.702258, 0.003008], [5.370063, 5.38185, -0.014399], [2.680269, 0.032279, 0.007142], [8.082244, 5.369846, -0.011201], [5.389143, 0.025224, 0.008245], [6.710985, 4.034002, 1.900367], [4.049991, -1.351025, 1.846906], [4.049237, 1.362267, 1.918603], [6.731364, -1.34478, 1.911907], [4.028614, 6.731353, 1.888921], [8.039436, 5.38505, 3.735668], [5.390124, -0.031848, 3.741428], [8.021731, -2.669742, 3.980538], [5.386299, 5.373055, 3.730031], [2.754269, -0.166831, 3.70365], [5.660829, 0.845795, 13.500963], [5.091717, 4.554049, 13.503055], [1.857934, 0.301497, 13.502284], [4.033799, -1.327988, 13.752884], [8.899082, 5.105248, 13.503335], [4.851578, 6.472504, 11.690329], [6.979375, 4.864527, 11.69418], [3.772267, 0.540302, 11.687118], [5.90586, -1.06518, 11.684726], [8.065993, -2.667041, 11.65323], [4.030518, -1.326724, 9.778504], [8.84437, 5.115804, 9.792713], [5.649243, 0.805525, 9.773267], [5.106798, 4.592052, 9.795911], [1.903028, 0.291359, 9.77437], [5.896296, -1.066425, 7.869606], [5.403671, 2.710015, 7.934607], [4.843797, 6.459626, 7.892592], [6.988244, 4.865776, 7.881146], [3.775093, 0.539834, 7.86291], [5.125063, 4.589347, 6.051482], [1.724362, 0.176472, 6.077863], [4.069026, -1.352173, 5.800975], [8.887738, 5.102283, 6.045844], [5.684271, 0.850594, 6.040084], [2.690469, 1.358282, 4.890756]]}, "relaxed_by_dft_angstrom": {"symbols": ["Rh", "Rh", "Rh", "Rh", "Rh", "Rh", "Rh", "Rh", "Rh", "Rh", "Rh", "Rh", "Rh", "Rh", "Rh", "Rh", "Rh", "Rh", "Rh", "Rh", "Rh", "Rh", "Rh", "Rh", "Rh", "Rh", "Rh", "Rh", "Rh", "Rh", "Rh", "Rh", "Rh", "Rh", "Rh", "Rh", "Rh", "Rh", "Rh", "Rh", "Rh", "Rh", "Rh", "Rh", "Rh", "Rh", "Rh", "Rh", "Rh", "Rh", "Rh", "Rh", "Rh", "Rh", "Rh", "Rh", "Rh", "Rh", "Rh", "Rh", "Rh", "Rh", "Rh", "Rh", "Rh", "Rh", "Rh", "Rh", "Rh", "Rh", "Rh", "Rh", "Rh", "Rh", "Rh", "Rh", "Rh", "Rh", "Rh", "Rh", "Rh", "Rh", "Rh", "Rh", "Rh", "Rh", "Rh", "Rh", "Rh", "Rh", "Rh", "Rh", "Rh", "Rh", "Rh", "Rh", "Rh", "Rh", "Rh", "Rh", "O"], "cell": [[8.060381, -2.686794, 0.0], [2.686794, 8.060381, 0.0], [0.0, 0.0, 19.503282]], "positions": [[8.095277, 2.69486, 15.781621], [2.66002, 2.702182, 15.782686], [2.686861, 5.355617, 15.78083], [8.063704, -2.670081, 15.534357], [8.065592, 0.0403, 15.785942], [9.424748, 4.050026, 17.588213], [4.037296, 4.031201, 17.594453], [6.716621, 1.367464, 17.602289], [1.335251, 1.352465, 17.597115], [1.347256, 4.037637, 17.63054], [0.006485, 0.013943, 0.002731], [8.052261, 0.006006, 0.008543], [8.045104, 2.721151, -0.015431], [2.702264, 2.683631, 0.011278], [2.696873, 5.394785, -0.01733], [1.330703, 1.354457, 1.920563], [1.334302, 4.072688, 1.844582], [9.416165, 4.054452, 1.896769], [4.039081, 4.044157, 1.891889], [6.7116, 1.377612, 1.909246], [2.617121, 2.886137, 3.700873], [2.683436, 5.414148, 3.7275], [5.424687, 2.695254, 3.973421], [8.049771, 0.065005, 3.741798], [8.095118, 2.70553, 3.736526], [2.975976, 6.22296, 13.503964], [7.781357, -0.812407, 13.498852], [7.228951, 2.983635, 13.503174], [9.406075, 1.357031, 13.750437], [3.521168, 2.415133, 13.502109], [7.535438, 1.094525, 11.682506], [1.609785, 2.176067, 11.68768], [9.149639, 3.2247, 11.696581], [3.216759, 4.304713, 11.690341], [5.372653, 2.695838, 11.654255], [9.410266, 1.35735, 9.778781], [3.476243, 2.425638, 9.770235], [2.960485, 6.185619, 9.798842], [7.791269, -0.776973, 9.77297], [7.284864, 2.974564, 9.796943], [3.223105, 4.316149, 7.889623], [8.037272, -2.686336, 7.936931], [7.545544, 1.09963, 7.872266], [1.604951, 2.177202, 7.86095], [9.140117, 3.226309, 7.884743], [7.753877, -0.822678, 6.039714], [7.23548, 2.992076, 6.044987], [9.36566, 1.381597, 5.808092], [3.665861, 2.536557, 6.08064], [2.938116, 6.17819, 6.054013], [2.720918, 0.014382, 15.782686], [8.032836, 5.395291, 15.781621], [5.375727, -0.01053, 15.785942], [5.377616, 2.699851, 15.534357], [5.380871, 5.421328, 15.78083], [4.045688, 1.364099, 17.597115], [6.724698, -1.337694, 17.602289], [4.030437, 6.745744, 17.594453], [6.703366, 4.040125, 17.588213], [4.033683, -1.321073, 17.63054], [5.374454, 2.702621, 0.002731], [5.370859, 5.382161, -0.01733], [2.678674, 0.032933, 0.011278], [8.08301, 5.369, -0.015431], [5.389058, 0.023764, 0.008543], [6.711949, 4.035699, 1.896769], [4.046637, -1.356124, 1.844582], [4.050236, 1.362107, 1.920563], [6.72972, -1.347841, 1.909246], [4.028652, 6.732789, 1.891889], [8.032996, 5.384621, 3.736526], [5.391548, -0.035234, 3.741798], [8.016632, -2.665484, 3.973421], [5.384297, 5.362797, 3.7275], [2.763818, -0.169573, 3.700873], [5.659963, 0.842177, 13.498852], [5.091757, 4.553985, 13.503964], [1.85977, 0.301432, 13.502109], [4.035245, -1.327261, 13.750437], [8.899163, 5.106516, 13.503174], [4.850973, 6.472232, 11.690341], [6.978474, 4.865451, 11.696581], [3.771154, 0.540497, 11.68768], [5.905882, -1.064755, 11.682506], [8.068666, -2.666068, 11.654255], [4.031053, -1.32758, 9.778781], [8.843249, 5.115587, 9.796943], [5.650051, 0.806743, 9.77297], [5.107248, 4.591326, 9.798842], [1.904696, 0.290926, 9.770235], [5.895776, -1.06986, 7.872266], [5.404047, 2.716106, 7.936931], [4.844628, 6.460796, 7.889623], [6.987996, 4.863842, 7.884743], [3.775987, 0.539362, 7.86095], [5.129616, 4.598755, 6.054013], [1.715077, 0.180008, 6.08064], [4.07566, -1.351827, 5.808092], [8.892633, 5.098076, 6.044987], [5.687442, 0.852448, 6.039714], [2.690469, 1.358282, 4.890756]]}}, {"cell": "Σ5(100) twist boundary with one O", "site": "interstitial, with like sites only 2.14 Å apart, 4 neighbours at 1.97–1.98 Å and the next at 2.91", "energy_from_the_grain_eV": -1.02, "k_mesh": [4, 4, 2], "energy_eV": -642082.1988622898, "stress_GPa": [[-1.1042, 0.3162, 0.4097], [0.3162, -0.7357, -0.9257], [0.4097, -0.9257, -2.0324]], "total_site_moment_bohr_magnetons": 0.0, "start_made_by": "relaxation in the learned potential PET-OMat", "start_angstrom": {"symbols": ["Rh", "Rh", "Rh", "Rh", "Rh", "Rh", "Rh", "Rh", "Rh", "Rh", "Rh", "Rh", "Rh", "Rh", "Rh", "Rh", "Rh", "Rh", "Rh", "Rh", "Rh", "Rh", "Rh", "Rh", "Rh", "Rh", "Rh", "Rh", "Rh", "Rh", "Rh", "Rh", "Rh", "Rh", "Rh", "Rh", "Rh", "Rh", "Rh", "Rh", "Rh", "Rh", "Rh", "Rh", "Rh", "Rh", "Rh", "Rh", "Rh", "Rh", "Rh", "Rh", "Rh", "Rh", "Rh", "Rh", "Rh", "Rh", "Rh", "Rh", "Rh", "Rh", "Rh", "Rh", "Rh", "Rh", "Rh", "Rh", "Rh", "Rh", "Rh", "Rh", "Rh", "Rh", "Rh", "Rh", "Rh", "Rh", "Rh", "Rh", "Rh", "Rh", "Rh", "Rh", "Rh", "Rh", "Rh", "Rh", "Rh", "Rh", "Rh", "Rh", "Rh", "Rh", "Rh", "Rh", "Rh", "Rh", "Rh", "Rh", "O"], "cell": [[8.060381, -2.686794, 0.0], [2.686794, 8.060381, 0.0], [0.0, 0.0, 19.503282]], "positions": [[8.127037, 2.61116, 15.790593], [2.688537, 2.615836, 15.792299], [2.730561, 5.275723, 15.768032], [8.090124, -2.722051, 15.555916], [8.10853, -0.029836, 15.808449], [9.457688, 3.95785, 17.598066], [4.076679, 3.946347, 17.604447], [6.750194, 1.282198, 17.603536], [1.368691, 1.265611, 17.609379], [1.393116, 3.955503, 17.640866], [0.045046, -0.089019, 0.003978], [8.088989, -0.087584, 0.008411], [8.095977, 2.608786, 0.001703], [2.744216, 2.591785, 0.010198], [2.743389, 5.295575, 0.001984], [1.37266, 1.247511, 1.911476], [1.396502, 3.929879, 1.892754], [9.462006, 3.917381, 1.89343], [4.077089, 3.926027, 1.924825], [6.771841, 1.274168, 1.919114], [2.695434, 2.570472, 3.75956], [2.733429, 5.244552, 3.763082], [5.410989, 2.646423, 3.980158], [8.124364, -0.072898, 3.743896], [8.12866, 2.595176, 3.746715], [2.936565, 6.298675, 13.521818], [7.739101, -0.744286, 13.506129], [7.200235, 3.066192, 13.543128], [9.396071, 1.402668, 13.757183], [3.50247, 2.494565, 13.494382], [7.501824, 1.178499, 11.706939], [1.573675, 2.255595, 11.702986], [9.109812, 3.306748, 11.706261], [3.1768, 4.390622, 11.704658], [5.350398, 2.786939, 11.667986], [9.361059, 1.457405, 9.79997], [3.435106, 2.530718, 9.8109], [2.912845, 6.27366, 9.800278], [7.762093, -0.683788, 9.781713], [7.247007, 3.062035, 9.799721], [3.166196, 4.392489, 7.889844], [8.047251, -2.554644, 7.884417], [7.478543, 1.211175, 7.896716], [1.556519, 2.282751, 7.877654], [9.118061, 3.318643, 7.872729], [7.606872, -0.628816, 6.087567], [7.204252, 3.070993, 6.017558], [9.385725, 1.437227, 5.812872], [3.513975, 2.566928, 6.073202], [2.932774, 6.303258, 6.017948], [2.751268, -0.07513, 15.791544], [8.062258, 5.303157, 15.793634], [5.412673, -0.096893, 15.769023], [5.4029, 2.649641, 15.551701], [5.424776, 5.343843, 15.812158], [4.079198, 1.274699, 17.601374], [6.762291, -1.425615, 17.601565], [4.068184, 6.657194, 17.607669], [6.744154, 3.947607, 17.607541], [4.08063, -1.415746, 17.645315], [5.415793, 2.600781, 0.011758], [5.407538, 5.282467, 0.00535], [2.724618, -0.066726, 0.008836], [8.129476, 5.270986, -0.002425], [5.429973, -0.061981, 0.008342], [6.752728, 3.934829, 1.904608], [4.099975, -1.437124, 1.851908], [4.091401, 1.263159, 1.915917], [6.769482, -1.439928, 1.905023], [4.072625, 6.626663, 1.898557], [8.080264, 5.273814, 3.716092], [5.447839, -0.090087, 3.746457], [8.050281, -2.810051, 3.862667], [5.430634, 5.319943, 3.705053], [2.790349, -0.128695, 3.694799], [5.622153, 0.913826, 13.516688], [5.053608, 4.631572, 13.509881], [1.826988, 0.382236, 13.540732], [4.018135, -1.282706, 13.753249], [8.875179, 5.184862, 13.494905], [4.809511, 6.553623, 11.707404], [6.953684, 4.941906, 11.7046], [3.736559, 0.618489, 11.698771], [5.870526, -0.988212, 11.692725], [8.032649, -2.5861, 11.661952], [3.992344, -1.24669, 9.804088], [8.820008, 5.202192, 9.778516], [5.619592, 0.899454, 9.807185], [5.072917, 4.685671, 9.812181], [1.852159, 0.377811, 9.795533], [5.839404, -0.981401, 7.893616], [5.359775, 2.829873, 7.928777], [4.725614, 6.467577, 7.938662], [6.957165, 4.945157, 7.873483], [3.795922, 0.747465, 7.958173], [5.059257, 4.633785, 6.039538], [1.584529, 0.742281, 5.685426], [4.186843, -1.430848, 5.610333], [8.921772, 5.164508, 6.050947], [5.590838, 0.971678, 6.033777], [2.888811, -0.387666, 6.628917]]}, "relaxed_by_dft_angstrom": {"symbols": ["Rh", "Rh", "Rh", "Rh", "Rh", "Rh", "Rh", "Rh", "Rh", "Rh", "Rh", "Rh", "Rh", "Rh", "Rh", "Rh", "Rh", "Rh", "Rh", "Rh", "Rh", "Rh", "Rh", "Rh", "Rh", "Rh", "Rh", "Rh", "Rh", "Rh", "Rh", "Rh", "Rh", "Rh", "Rh", "Rh", "Rh", "Rh", "Rh", "Rh", "Rh", "Rh", "Rh", "Rh", "Rh", "Rh", "Rh", "Rh", "Rh", "Rh", "Rh", "Rh", "Rh", "Rh", "Rh", "Rh", "Rh", "Rh", "Rh", "Rh", "Rh", "Rh", "Rh", "Rh", "Rh", "Rh", "Rh", "Rh", "Rh", "Rh", "Rh", "Rh", "Rh", "Rh", "Rh", "Rh", "Rh", "Rh", "Rh", "Rh", "Rh", "Rh", "Rh", "Rh", "Rh", "Rh", "Rh", "Rh", "Rh", "Rh", "Rh", "Rh", "Rh", "Rh", "Rh", "Rh", "Rh", "Rh", "Rh", "Rh", "O"], "cell": [[8.060381, -2.686794, 0.0], [2.686794, 8.060381, 0.0], [0.0, 0.0, 19.503282]], "positions": [[8.126458, 2.596119, 15.793918], [2.692011, 2.596749, 15.79209], [2.740074, 5.263525, 15.760436], [8.094739, -2.735139, 15.566144], [8.114951, -0.043686, 15.812784], [9.464055, 3.945335, 17.597198], [4.080805, 3.933137, 17.60321], [6.752982, 1.270249, 17.607013], [1.372872, 1.254197, 17.610914], [1.398412, 3.943565, 17.638042], [0.052, -0.101566, 0.003745], [8.092536, -0.098939, 0.008089], [8.101808, 2.5987, 0.001355], [2.749085, 2.578537, 0.010086], [2.746241, 5.282483, 0.002895], [1.376527, 1.235876, 1.90982], [1.398727, 3.922592, 1.891432], [9.466302, 3.907604, 1.894205], [4.081651, 3.917495, 1.922136], [6.779222, 1.259603, 1.919341], [2.709954, 2.559687, 3.741801], [2.744, 5.237643, 3.769286], [5.411172, 2.632138, 3.965111], [8.144016, -0.098686, 3.744655], [8.128373, 2.58054, 3.752812], [2.928175, 6.309545, 13.523906], [7.730952, -0.729221, 13.504813], [7.201539, 3.080564, 13.549293], [9.39029, 1.415149, 13.75045], [3.497508, 2.510929, 13.4914], [7.501014, 1.189245, 11.710408], [1.568454, 2.265103, 11.706399], [9.10376, 3.319128, 11.705821], [3.172918, 4.404375, 11.705436], [5.346209, 2.793195, 11.673364], [9.357029, 1.470486, 9.80249], [3.432752, 2.536543, 9.812076], [2.909743, 6.283863, 9.800199], [7.759449, -0.672094, 9.782324], [7.243024, 3.070267, 9.803842], [3.164156, 4.397086, 7.905107], [8.043887, -2.54645, 7.875538], [7.466169, 1.222316, 7.895942], [1.549428, 2.293511, 7.88072], [9.117983, 3.326571, 7.873912], [7.57888, -0.606641, 6.092446], [7.203718, 3.092648, 6.01176], [9.380981, 1.439749, 5.815375], [3.510021, 2.594226, 6.072625], [2.923303, 6.294672, 6.022429], [2.752299, -0.091313, 15.792393], [8.06678, 5.285019, 15.794005], [5.421085, -0.106618, 15.76372], [5.409957, 2.636946, 15.559448], [5.435192, 5.330056, 15.815065], [4.083062, 1.262002, 17.600453], [6.765463, -1.437149, 17.599571], [4.072753, 6.644138, 17.607929], [6.749061, 3.936745, 17.610993], [4.0865, -1.427444, 17.643682], [5.419106, 2.587839, 0.015114], [5.410203, 5.271666, 0.004451], [2.731635, -0.081237, 0.008739], [8.133751, 5.26044, -0.00533], [5.434943, -0.074661, 0.009166], [6.757784, 3.921625, 1.903912], [4.103081, -1.446473, 1.862598], [4.100559, 1.248459, 1.915552], [6.777486, -1.453919, 1.905115], [4.077072, 6.615972, 1.895462], [8.079705, 5.258062, 3.706693], [5.465981, -0.103176, 3.751801], [8.039284, -2.829474, 3.867627], [5.430959, 5.311307, 3.705245], [2.790446, -0.136412, 3.699155], [5.613568, 0.920926, 13.51844], [5.044573, 4.644961, 13.509062], [1.825038, 0.39849, 13.551628], [4.014928, -1.273076, 13.749952], [8.870665, 5.2032, 13.492215], [4.803713, 6.56493, 11.710322], [6.948906, 4.95327, 11.707863], [3.731369, 0.628187, 11.699981], [5.869943, -0.974646, 11.686047], [8.028411, -2.574918, 11.663684], [3.984418, -1.234476, 9.803097], [8.812758, 5.209926, 9.779842], [5.61405, 0.913807, 9.806806], [5.069, 4.695052, 9.816996], [1.846527, 0.387085, 9.796183], [5.830298, -0.971817, 7.892926], [5.35324, 2.842694, 7.934302], [4.72634, 6.489482, 7.933325], [6.950623, 4.955918, 7.877641], [3.786404, 0.749862, 7.953806], [5.059211, 4.647712, 6.044423], [1.588484, 0.793138, 5.657084], [4.199065, -1.425558, 5.614273], [8.929763, 5.176333, 6.051565], [5.582271, 0.994756, 6.031499], [2.866197, -0.366185, 6.599831]]}}, {"cell": "Σ5(100) twist boundary with one O", "site": "interstitial, with like sites only 1.98 Å apart, 4 neighbours at 1.92–2.01 Å and the next at 2.77", "energy_from_the_grain_eV": -1.011, "k_mesh": [4, 4, 2], "energy_eV": -642082.1920822702, "stress_GPa": [[-0.9617, -0.2273, -0.5885], [-0.2273, -0.6885, -0.4817], [-0.5885, -0.4817, -1.9768]], "total_site_moment_bohr_magnetons": 0.0, "start_made_by": "relaxation in the learned potential PET-OMat", "start_angstrom": {"symbols": ["Rh", "Rh", "Rh", "Rh", "Rh", "Rh", "Rh", "Rh", "Rh", "Rh", "Rh", "Rh", "Rh", "Rh", "Rh", "Rh", "Rh", "Rh", "Rh", "Rh", "Rh", "Rh", "Rh", "Rh", "Rh", "Rh", "Rh", "Rh", "Rh", "Rh", "Rh", "Rh", "Rh", "Rh", "Rh", "Rh", "Rh", "Rh", "Rh", "Rh", "Rh", "Rh", "Rh", "Rh", "Rh", "Rh", "Rh", "Rh", "Rh", "Rh", "Rh", "Rh", "Rh", "Rh", "Rh", "Rh", "Rh", "Rh", "Rh", "Rh", "Rh", "Rh", "Rh", "Rh", "Rh", "Rh", "Rh", "Rh", "Rh", "Rh", "Rh", "Rh", "Rh", "Rh", "Rh", "Rh", "Rh", "Rh", "Rh", "Rh", "Rh", "Rh", "Rh", "Rh", "Rh", "Rh", "Rh", "Rh", "Rh", "Rh", "Rh", "Rh", "Rh", "Rh", "Rh", "Rh", "Rh", "Rh", "Rh", "Rh", "O"], "cell": [[8.060381, -2.686794, 0.0], [2.686794, 8.060381, 0.0], [0.0, 0.0, 19.503282]], "positions": [[8.066173, 2.642916, 15.789368], [2.622551, 2.654516, 15.763162], [2.651532, 5.31645, 15.772711], [8.043209, -2.704593, 15.534324], [8.029286, 0.00278, 15.784283], [9.382757, 3.998912, 17.59067], [3.997095, 3.987228, 17.590249], [6.676029, 1.319324, 17.59096], [1.293853, 1.304539, 17.590896], [1.312661, 3.988027, 17.631856], [-0.044631, -0.040513, -0.004347], [8.000978, -0.053649, -0.004894], [8.009231, 2.657923, -0.008534], [2.666887, 2.631365, -0.002137], [2.655668, 5.339736, -0.0041], [1.290729, 1.306164, 1.901155], [1.300364, 3.972422, 1.860529], [9.349025, 3.982049, 1.882891], [3.989383, 3.957743, 1.904133], [6.666062, 1.313504, 1.897865], [2.622581, 2.623603, 3.765772], [2.610988, 5.247101, 3.717159], [5.358421, 2.656883, 3.996792], [8.021818, 0.006732, 3.724133], [8.040809, 2.632559, 3.717164], [3.018242, 6.256567, 13.514678], [7.820728, -0.789281, 13.485109], [7.27144, 3.030592, 13.506712], [9.436185, 1.375662, 13.747281], [3.565226, 2.457623, 13.49525], [7.583891, 1.134496, 11.695035], [1.65319, 2.215311, 11.685749], [9.189677, 3.276822, 11.694039], [3.258641, 4.348711, 11.688557], [5.424924, 2.740004, 11.654157], [9.451998, 1.421922, 9.798206], [3.53298, 2.475417, 9.790605], [3.011936, 6.229725, 9.776132], [7.840343, -0.730117, 9.774831], [7.320946, 3.010803, 9.790994], [3.280383, 4.35123, 7.906639], [8.120767, -2.632659, 7.895737], [7.579434, 1.142239, 7.867998], [1.652855, 2.265254, 7.910156], [9.179229, 3.265408, 7.873098], [7.82632, -0.781844, 6.056098], [7.275409, 3.031191, 6.026546], [9.409947, 1.356313, 5.765654], [3.605494, 2.519521, 6.056742], [2.941807, 6.114453, 6.056122], [2.686033, -0.041341, 15.788243], [7.993697, 5.338957, 15.764284], [5.335325, -0.058895, 15.770913], [5.358631, 2.669424, 15.530344], [5.340528, 5.378453, 15.785944], [4.00276, 1.318768, 17.584376], [6.682203, -1.388986, 17.587009], [3.989712, 6.698204, 17.597203], [6.670976, 3.990824, 17.588592], [3.994908, -1.382061, 17.629242], [5.335206, 2.647303, -0.016185], [5.318909, 5.318542, -0.003191], [2.634985, -0.022103, -0.001647], [8.032489, 5.325394, -0.011953], [5.332467, -0.015789, -0.017448], [6.662424, 3.971816, 1.890568], [3.99136, -1.393387, 1.846877], [4.00101, 1.294274, 1.916147], [6.659834, -1.383878, 1.89104], [3.97554, 6.670554, 1.886136], [7.941586, 5.32431, 3.753877], [5.342275, -0.063049, 3.747727], [7.82962, -2.669755, 3.816742], [5.340199, 5.308693, 3.692663], [2.759647, -0.079303, 3.719629], [5.702703, 0.875993, 13.512822], [5.133823, 4.587699, 13.48539], [1.896589, 0.341035, 13.502203], [4.059345, -1.313027, 13.746953], [8.940464, 5.148376, 13.497331], [4.892735, 6.50966, 11.685861], [7.027336, 4.904511, 11.681564], [3.817032, 0.576582, 11.69222], [5.946481, -1.031344, 11.679196], [8.112831, -2.632392, 11.645786], [4.086294, -1.280282, 9.775786], [8.907164, 5.152679, 9.770219], [5.7041, 0.850595, 9.789041], [5.156796, 4.645481, 9.781655], [1.953837, 0.32816, 9.775265], [5.95843, -1.026108, 7.866987], [5.447852, 2.753584, 7.917639], [4.914125, 6.515042, 7.864432], [7.033808, 4.903435, 7.867807], [3.861058, 0.607675, 7.90458], [5.163587, 4.603112, 6.045733], [2.03021, 0.519231, 6.134329], [4.123626, -1.300975, 5.817028], [8.936581, 5.14899, 6.045399], [5.713016, 0.893658, 6.025069], [3.923566, 7.380347, 4.893539]]}, "relaxed_by_dft_angstrom": {"symbols": ["Rh", "Rh", "Rh", "Rh", "Rh", "Rh", "Rh", "Rh", "Rh", "Rh", "Rh", "Rh", "Rh", "Rh", "Rh", "Rh", "Rh", "Rh", "Rh", "Rh", "Rh", "Rh", "Rh", "Rh", "Rh", "Rh", "Rh", "Rh", "Rh", "Rh", "Rh", "Rh", "Rh", "Rh", "Rh", "Rh", "Rh", "Rh", "Rh", "Rh", "Rh", "Rh", "Rh", "Rh", "Rh", "Rh", "Rh", "Rh", "Rh", "Rh", "Rh", "Rh", "Rh", "Rh", "Rh", "Rh", "Rh", "Rh", "Rh", "Rh", "Rh", "Rh", "Rh", "Rh", "Rh", "Rh", "Rh", "Rh", "Rh", "Rh", "Rh", "Rh", "Rh", "Rh", "Rh", "Rh", "Rh", "Rh", "Rh", "Rh", "Rh", "Rh", "Rh", "Rh", "Rh", "Rh", "Rh", "Rh", "Rh", "Rh", "Rh", "Rh", "Rh", "Rh", "Rh", "Rh", "Rh", "Rh", "Rh", "Rh", "O"], "cell": [[8.060381, -2.686794, 0.0], [2.686794, 8.060381, 0.0], [0.0, 0.0, 19.503282]], "positions": [[8.058823, 2.631109, 15.792335], [2.614171, 2.644753, 15.759666], [2.644048, 5.312219, 15.770611], [8.035792, -2.708614, 15.541506], [8.018964, -0.005506, 15.788216], [9.376819, 3.992818, 17.587146], [3.988403, 3.980513, 17.587881], [6.668287, 1.314253, 17.593376], [1.28565, 1.299878, 17.590974], [1.306527, 3.980462, 17.633135], [-0.053169, -0.046962, -0.003601], [7.992735, -0.059138, -0.003518], [8.002991, 2.655832, -0.008708], [2.660926, 2.626188, 0.001696], [2.645421, 5.331556, -0.007032], [1.282743, 1.297405, 1.903524], [1.290068, 3.971141, 1.866738], [9.342555, 3.979079, 1.879216], [3.979938, 3.951615, 1.902821], [6.656875, 1.309786, 1.894818], [2.617304, 2.611498, 3.768793], [2.598708, 5.249082, 3.716098], [5.349153, 2.649219, 3.990739], [8.013807, 0.001053, 3.725104], [8.026551, 2.630488, 3.712925], [3.027453, 6.262009, 13.521025], [7.830657, -0.779241, 13.481939], [7.280525, 3.041327, 13.509352], [9.443992, 1.384132, 13.739008], [3.571164, 2.467847, 13.495611], [7.590722, 1.139933, 11.695489], [1.662049, 2.221623, 11.683526], [9.198191, 3.285149, 11.696678], [3.265842, 4.355967, 11.688307], [5.42954, 2.744177, 11.656669], [9.459245, 1.426826, 9.801325], [3.544022, 2.479423, 9.791962], [3.019172, 6.237098, 9.777153], [7.847741, -0.725435, 9.771513], [7.327626, 3.015449, 9.793057], [3.289079, 4.358363, 7.915296], [8.127677, -2.629636, 7.894808], [7.592664, 1.149513, 7.868069], [1.668719, 2.266664, 7.916554], [9.193333, 3.269524, 7.879013], [7.824114, -0.780864, 6.06082], [7.293826, 3.040235, 6.028304], [9.406281, 1.337324, 5.771692], [3.616164, 2.536759, 6.058785], [2.94367, 6.086356, 6.048419], [2.675854, -0.049943, 15.791083], [7.984952, 5.329444, 15.757383], [5.326287, -0.061598, 15.771795], [5.354593, 2.664573, 15.536708], [5.331202, 5.37257, 15.787362], [3.994233, 1.313293, 17.584608], [6.672989, -1.39573, 17.585614], [3.982964, 6.6917, 17.598232], [6.664658, 3.987371, 17.586842], [3.987413, -1.388481, 17.62775], [5.326719, 2.640927, -0.015187], [5.310567, 5.311679, -0.005425], [2.625983, -0.027981, -0.000384], [8.025668, 5.321173, -0.017344], [5.323769, -0.020554, -0.018144], [6.652011, 3.970386, 1.889734], [3.988142, -1.40083, 1.847905], [3.991226, 1.28553, 1.917573], [6.649519, -1.393459, 1.885459], [3.967823, 6.665198, 1.880534], [7.931651, 5.31791, 3.757927], [5.345873, -0.065494, 3.747409], [7.822553, -2.66295, 3.819104], [5.32168, 5.294165, 3.684973], [2.758638, -0.101324, 3.716578], [5.710868, 0.879013, 13.516714], [5.143062, 4.59574, 13.482739], [1.906866, 0.35308, 13.504519], [4.065448, -1.304791, 13.74298], [8.949142, 5.161459, 13.497071], [4.90019, 6.516515, 11.688458], [7.034134, 4.911218, 11.681314], [3.823897, 0.581296, 11.694798], [5.954312, -1.024383, 11.675285], [8.122591, -2.624437, 11.648599], [4.094451, -1.273219, 9.773058], [8.911133, 5.157617, 9.773566], [5.712416, 0.857755, 9.787171], [5.165382, 4.649266, 9.783979], [1.961639, 0.331777, 9.771997], [5.964158, -1.020857, 7.869843], [5.456316, 2.758886, 7.913949], [4.920313, 6.524532, 7.859885], [7.040831, 4.906493, 7.869525], [3.865041, 0.616738, 7.899797], [5.17965, 4.616928, 6.048748], [2.03906, 0.539644, 6.129741], [4.138413, -1.286682, 5.822646], [8.946894, 5.148706, 6.045436], [5.724667, 0.901796, 6.019761], [3.915761, 7.385856, 4.88665]]}}, {"cell": "Σ5(100) twist boundary with one O", "site": "in place of one Rh, 1.3 Å from site 1, with like sites only 2.46 Å apart, 4 neighbours at 1.98–2.22 Å and the next at 2.84", "energy_from_the_grain_eV": -0.987, "k_mesh": [4, 4, 2], "energy_eV": -635666.9279602584, "stress_GPa": [[1.4352, -0.2177, -0.6139], [-0.2177, 1.3418, 0.6647], [-0.6139, 0.6647, 0.552]], "total_site_moment_bohr_magnetons": 0.0, "start_made_by": "relaxation in the learned potential PET-OMat", "start_angstrom": {"symbols": ["Rh", "Rh", "Rh", "Rh", "Rh", "Rh", "Rh", "Rh", "Rh", "Rh", "Rh", "Rh", "Rh", "Rh", "Rh", "Rh", "Rh", "Rh", "Rh", "Rh", "Rh", "Rh", "Rh", "Rh", "Rh", "Rh", "Rh", "Rh", "Rh", "Rh", "Rh", "Rh", "Rh", "Rh", "Rh", "Rh", "Rh", "Rh", "Rh", "Rh", "Rh", "Rh", "Rh", "Rh", "Rh", "Rh", "Rh", "Rh", "Rh", "Rh", "Rh", "Rh", "Rh", "Rh", "Rh", "Rh", "Rh", "Rh", "Rh", "Rh", "Rh", "Rh", "Rh", "Rh", "Rh", "Rh", "Rh", "Rh", "Rh", "Rh", "Rh", "Rh", "Rh", "Rh", "O", "Rh", "Rh", "Rh", "Rh", "Rh", "Rh", "Rh", "Rh", "Rh", "Rh", "Rh", "Rh", "Rh", "Rh", "Rh", "Rh", "Rh", "Rh", "Rh", "Rh", "Rh", "Rh", "Rh", "Rh", "Rh"], "cell": [[8.060381, -2.686794, 0.0], [2.686794, 8.060381, 0.0], [0.0, 0.0, 19.503282]], "positions": [[8.042585, 2.738766, 15.791687], [2.61715, 2.747251, 15.777685], [2.622568, 5.398323, 15.796417], [8.027699, -2.654923, 15.53387], [8.014602, 0.083493, 15.765016], [9.353973, 4.100513, 17.616549], [3.981585, 4.080131, 17.599704], [6.670474, 1.400081, 17.608374], [1.285024, 1.400254, 17.601335], [1.292003, 4.095839, 17.64718], [-0.0621, 0.06766, 0.015134], [7.9902, 0.043488, 0.013693], [7.982818, 2.769492, 0.010886], [2.638804, 2.737635, 0.00678], [2.642143, 5.446522, 0.014958], [1.26549, 1.386821, 1.915353], [1.280896, 4.083812, 1.874935], [9.362786, 4.107427, 1.920863], [3.989527, 4.098174, 1.912904], [6.649385, 1.417672, 1.916741], [2.575288, 2.761857, 3.692842], [2.618864, 5.376075, 3.711866], [5.382788, 2.789349, 3.943191], [7.966482, 0.089219, 3.760669], [8.045207, 2.748273, 3.725283], [3.021412, 6.164072, 13.495849], [7.827385, -0.874402, 13.487651], [7.26729, 2.927501, 13.474859], [9.425339, 1.317771, 13.741847], [3.55771, 2.364689, 13.508783], [7.58022, 1.035058, 11.663204], [1.654369, 2.117713, 11.669046], [9.19244, 3.16337, 11.672482], [3.26538, 4.249213, 11.67402], [5.418246, 2.638666, 11.632034], [9.472226, 1.288919, 9.750558], [3.529067, 2.365015, 9.751761], [3.012496, 6.123244, 9.764355], [7.850699, -0.849419, 9.750945], [7.330027, 2.911384, 9.760116], [3.269847, 4.229069, 7.829754], [8.147002, -2.7517, 7.858717], [7.606163, 1.025547, 7.854029], [1.668005, 2.093548, 7.832394], [9.207833, 3.159364, 7.846229], [7.848938, -0.903586, 6.020997], [7.279057, 2.919341, 6.049033], [9.421079, 1.313306, 5.79754], [3.656913, 2.360024, 5.977597], [3.029124, 6.13691, 6.002313], [2.6738, 0.053194, 15.79024], [7.988561, 5.430517, 15.774253], [5.316658, 0.019529, 15.793589], [5.340231, 2.718271, 15.532302], [5.322188, 5.457422, 15.763636], [3.995963, 1.404788, 17.604695], [6.669863, -1.299568, 17.59715], [3.970627, 6.788087, 17.604729], [6.645386, 4.079182, 17.601936], [3.971368, -1.290276, 17.640726], [5.318155, 2.760737, 0.008386], [5.304329, 5.429918, 0.016977], [2.611349, 0.073353, 0.025581], [8.007138, 5.433884, 0.024137], [5.328779, 0.069812, 0.013818], [6.639791, 4.110684, 1.933074], [3.932202, -1.247889, 1.911331], [3.978867, 1.407611, 1.877658], [6.641992, -1.282348, 1.935623], [3.981819, 6.818012, 1.9595], [7.973614, 5.459956, 3.756464], [5.215331, 0.069302, 3.742856], [7.990538, -2.651438, 3.934301], [5.319298, 5.535348, 3.785667], [3.054518, 1.038432, 4.618558], [5.707712, 0.791873, 13.493705], [5.145101, 4.50171, 13.486284], [1.894018, 0.244434, 13.477613], [4.054788, -1.366921, 13.739728], [8.930214, 5.048874, 13.50619], [4.898625, 6.413401, 11.668733], [7.029268, 4.805105, 11.664584], [3.816447, 0.486312, 11.673191], [5.955322, -1.124481, 11.669747], [8.108555, -2.736953, 11.634531], [4.085931, -1.392527, 9.756966], [8.907216, 5.052366, 9.759433], [5.699375, 0.735916, 9.756366], [5.147236, 4.531, 9.755687], [1.954998, 0.225149, 9.750241], [5.97937, -1.142631, 7.85172], [5.42426, 2.62276, 7.893431], [4.903336, 6.413731, 7.833953], [7.039354, 4.790978, 7.869083], [3.829784, 0.460136, 7.841673], [5.163935, 4.491332, 6.038666], [1.872523, 0.122623, 5.871438], [4.111987, -1.434404, 5.850018], [8.945807, 5.026641, 6.015933], [5.759958, 0.763332, 6.032641]]}, "relaxed_by_dft_angstrom": {"symbols": ["Rh", "Rh", "Rh", "Rh", "Rh", "Rh", "Rh", "Rh", "Rh", "Rh", "Rh", "Rh", "Rh", "Rh", "Rh", "Rh", "Rh", "Rh", "Rh", "Rh", "Rh", "Rh", "Rh", "Rh", "Rh", "Rh", "Rh", "Rh", "Rh", "Rh", "Rh", "Rh", "Rh", "Rh", "Rh", "Rh", "Rh", "Rh", "Rh", "Rh", "Rh", "Rh", "Rh", "Rh", "Rh", "Rh", "Rh", "Rh", "Rh", "Rh", "Rh", "Rh", "Rh", "Rh", "Rh", "Rh", "Rh", "Rh", "Rh", "Rh", "Rh", "Rh", "Rh", "Rh", "Rh", "Rh", "Rh", "Rh", "Rh", "Rh", "Rh", "Rh", "Rh", "Rh", "O", "Rh", "Rh", "Rh", "Rh", "Rh", "Rh", "Rh", "Rh", "Rh", "Rh", "Rh", "Rh", "Rh", "Rh", "Rh", "Rh", "Rh", "Rh", "Rh", "Rh", "Rh", "Rh", "Rh", "Rh", "Rh"], "cell": [[8.060381, -2.686794, 0.0], [2.686794, 8.060381, 0.0], [0.0, 0.0, 19.503282]], "positions": [[7.930897, 2.838935, 15.819704], [2.533533, 2.820174, 15.767681], [2.488821, 5.469342, 15.794297], [7.939782, -2.58948, 15.58822], [7.891648, 0.189145, 15.700924], [9.248427, 4.181781, 17.629566], [3.876567, 4.165509, 17.593971], [6.564099, 1.478134, 17.608633], [1.173928, 1.495273, 17.595974], [1.177284, 4.177715, 17.644322], [-0.172383, 0.156551, 0.015023], [7.878256, 0.125138, 0.016028], [7.877735, 2.845122, 0.017559], [2.519946, 2.833684, 0.009718], [2.538193, 5.522227, 0.020853], [1.156377, 1.471055, 1.922978], [1.173867, 4.148281, 1.903617], [9.267289, 4.19248, 1.91762], [3.884735, 4.185413, 1.919491], [6.538051, 1.502364, 1.922339], [2.504833, 2.779899, 3.716225], [2.501589, 5.448488, 3.721236], [5.277623, 2.894345, 3.881632], [7.828459, 0.197577, 3.830394], [7.93303, 2.851618, 3.700381], [3.154476, 6.085082, 13.520794], [7.942133, -0.960497, 13.487053], [7.371245, 2.841014, 13.448208], [9.506124, 1.248418, 13.686955], [3.645819, 2.281196, 13.547646], [7.684063, 0.948639, 11.649633], [1.759614, 2.038302, 11.665165], [9.299024, 3.085681, 11.680907], [3.373041, 4.169223, 11.678224], [5.518262, 2.547656, 11.637919], [9.584728, 1.204594, 9.748268], [3.634973, 2.284193, 9.749666], [3.110533, 6.040343, 9.766482], [7.954534, -0.942085, 9.742919], [7.434369, 2.832451, 9.764039], [3.379715, 4.147168, 7.83775], [8.254584, -2.847033, 7.839413], [7.709002, 0.941188, 7.865191], [1.769294, 1.99942, 7.822193], [9.309856, 3.083886, 7.844267], [7.961675, -0.990602, 6.015477], [7.377941, 2.830642, 6.072792], [9.499178, 1.241922, 5.842699], [3.741077, 2.300636, 5.972218], [3.139148, 6.022519, 6.008311], [2.56213, 0.152396, 15.822429], [7.908136, 5.506041, 15.76257], [5.18604, 0.09604, 15.797976], [5.253175, 2.788346, 15.589682], [5.203176, 5.558856, 15.704677], [3.890982, 1.487426, 17.619479], [6.566145, -1.214291, 17.591875], [3.860625, 6.8642, 17.602674], [6.540375, 4.168121, 17.598873], [3.857186, -1.214145, 17.637486], [5.209033, 2.855757, 0.009952], [5.198184, 5.507096, 0.015803], [2.497595, 0.150881, 0.016134], [7.902187, 5.523052, 0.024999], [5.229072, 0.147321, 0.015726], [6.540781, 4.211378, 1.932089], [3.817466, -1.171933, 1.910725], [3.867216, 1.496159, 1.847254], [6.533162, -1.184576, 1.955253], [3.880876, 6.901266, 1.955592], [7.893764, 5.534858, 3.760257], [5.025002, 0.181677, 3.750389], [7.950226, -2.581044, 3.900863], [5.200453, 5.701304, 3.871543], [3.133424, 1.012834, 4.5514], [5.840747, 0.70995, 13.51982], [5.262217, 4.415026, 13.487624], [2.000084, 0.160827, 13.456367], [4.135619, -1.436487, 13.689863], [9.016675, 4.960636, 13.546164], [5.005191, 6.328658, 11.659589], [7.13569, 4.725385, 11.658855], [3.921382, 0.407952, 11.683037], [6.061962, -1.206149, 11.673763], [8.211052, -2.825538, 11.64235], [4.200315, -1.474715, 9.753172], [9.02129, 4.978233, 9.755585], [5.796971, 0.647361, 9.756506], [5.250801, 4.443973, 9.755785], [2.058438, 0.144364, 9.748838], [6.080253, -1.227878, 7.839965], [5.532643, 2.535447, 7.900011], [5.009978, 6.336213, 7.834952], [7.142476, 4.708926, 7.872769], [3.929045, 0.384443, 7.82684], [5.27975, 4.408141, 6.041786], [1.969767, 0.016641, 5.80698], [4.193388, -1.492385, 5.889472], [9.038609, 4.932856, 5.965006], [5.884243, 0.678472, 6.015396]]}}], "run_times": ["r²SCAN equation of state in the DFT code (1 atoms): 7 s on 16 vCPUs (AMD EPYC).", "vibrations with the learned potential PET-OMat (108 atoms): 112 s on 16 vCPUs (AMD EPYC).", "search for sites, and vibrations, with the learned potential PET-OMat, 4 runs (88 to 108 atoms): 153 to 294 s each on 16 vCPUs (AMD EPYC, Intel Xeon).", "r²SCAN relaxation, 18 runs (88 to 109 atoms): 40 to 1,798 s each on 16 vCPUs (AMD EPYC, Intel Xeon).", "r²SCAN relaxation (108 atoms): 636 s on 60 vCPUs (AMD EPYC).", "search for the boundary's structure with the learned potential PET-OMat, 3 runs (88 to 100 atoms): 59 to 96 s each on 16 vCPUs (AMD EPYC)."]}